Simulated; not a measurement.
{"material": "Mn in Ag at 450 K", "family": "solutes at the grain boundaries of a chip's metals", "design": {"metal": "Ag", "solute": "Mn", "kelvin": 450}, "subject": "A solute's segregation to high-angle grain boundaries of a metal", "method": "The DFT code: r²SCAN with PAW at 420 eV and Gaussian smearing of 0.2 eV, extrapolated to none, with spin where the host is Ni, and a starting spin on solutes that may keep one. One solute lies in a cube of 108 atoms, or at one of three high-angle boundaries in a periodic bicrystal of 88 to 100. The learned potential PET-OMat (or PET-MAD, for O and F in Ni) picks up to four sites at each, and DFT relaxes them. The boundaries' widths, the harmonic vibrations and the thermal expansion come from such a potential. White and Coghlan's isotherm combines the sites. Each energy is corrected, from DFT's stress, for the strain that the cell would release if the grain could swell or the boundary widen. The boundary's stiffness is the potential's.", "check_against_measurements": {"summary": "Fourteen pairs, eleven in Cu or Ni and one each in Al, Pt and Nb, were compared with tracer diffusion, Auger spectra, microanalysis and boundary energies (among them Divinski and co-workers' on Ag, Bi, Ge and Ni in Cu), whose methods can differ by 0.3 eV, and by 0.9 for Fe in Cu. The change between two solutes, which was tested only in Cu and Ni, was 0.28 eV off, against 0.46 for predicting no change (in Cu alone, 0.27 against 0.34), with 17 of 18 large changes in the right direction, and our values were on average 0.2 eV too strong, and up to 0.5, or 0.7 for Co in Nb, a metal that isn't offered because one of our boundaries in it is unsound. The measured values were about 0.6 of ours, so the error grows with the strength, and none stronger than −1.1 eV was checked outside Fe. In Fe, which isn't offered, ten pairs did worse than predicting no change (0.55 against 0.35). Six more pairs, whose measurements are probably only bounds, came out 0.2 to 0.7 eV stronger than those, and nothing checks a solute in Ag, the deepest site or the added volume. The clean boundaries' energies, which the reports print, failed a check against hot metals (0.92 J/m² in Cu, against 0.63).", "properties": {"free energy of segregation to the boundaries": {"bar": "missed, with an error in a change of 0.28 eV on the fourteen pairs that we picked after seeing the measurements and before calculating, which is just at the bar and beats the 0.46 of predicting no change, and of 0.47 eV, with 12 of 18 large changes in the right direction, under the rules as first written, where predicting no change gives 0.39", "least_change_taken_as_resolved": "0.55 eV"}}, "failed": {"a clean boundary's energy": "an error in a change of 0.60 in the logarithm, against a bar of 0.30 and 0.50 for predicting no change"}}, "limits": "Three ordered boundaries stand for a polycrystal's. The sites fill independently, so solutes neither attract nor repel one another, beyond their own images 7 to 10 Å away. Whether the solute would dissolve or precipitate isn't tested. A site is set aside if the boundary rebuilds around it and stays so without the solute. In the small cell one grain can slide about 1 Å towards a solute. Such sites are kept, and their number is rough. A solute with no preference comes out near −0.05 eV, since the sites that are counted can make several monolayers. A solute with spin starts from one state in each cell, and no lower one is sought. In test cells of non-magnetic metals, of which only Cu's had a grain boundary, other starts lowered none by more than 0.13 eV, except Co in Au (0.7 eV).", "values": [{"property": "volume that one dissolved atom adds", "value": -1.142, "unit": "Å³"}, {"property": "free energy of segregation to the boundaries", "value": -0.013, "unit": "eV"}, {"property": "segregation energy at the deepest site that was calculated", "value": -0.025, "unit": "eV"}], "free_energy_of_segregation_eV_by_kelvin": {"400": -0.012, "500": -0.014, "600": -0.016, "700": -0.019, "800": -0.024, "900": -0.03}, "report": "Ag is fcc here, with a = 4.105 Å and a bulk modulus of 102 GPa.\nIn the grain, Mn (in place of one Ag, 12 neighbours at 2.88 Å and the next at 4.11, +4.4 µB) changes the volume by -1.14 Å³, or -7% of one Ag atom's. The learned potential PET-OMat relaxed that cell, and r²SCAN's forces on it were too small to ask for a further step.\nThe energy to move one Mn from the grain to each site, without vibrations, so that a negative one attracts it. The learned potential PET-OMat picked and first relaxed these sites, and r²SCAN in the DFT code relaxed them further wherever its forces asked for that. A site's number names a place in that clean boundary, and is the same for every solute in this metal. Its count can take in other sites that are nearly alike.\n  Σ5(210) tilt, clean 0.58 J/m² at 0 K:\n    -0.02 eV, counted as 10.6 sites/nm² (in place of one Ag, 0.0 Å from site 4, 12 neighbours at 2.77–3.04 Å and the next at 3.96, +4.4 µB)\n    -0.01 eV, counted as 10.6 sites/nm² (in place of one Ag, 0.0 Å from site 6, 12 neighbours at 2.74–3.00 Å and the next at 4.05, +4.3 µB)\n    +0.02 eV, counted as 10.6 sites/nm² (in place of one Ag, 0.0 Å from site 2, 11 neighbours at 2.79–2.98 Å and the next at 3.85, +4.4 µB)\n    +0.17 eV, counted as 5.3 sites/nm² (interstitial, 11 neighbours at 2.58–3.32 Å and the next at 4.10, +4.2 µB)\n  Σ9(221) tilt, clean 0.45 J/m² at 0 K:\n    +0.04 eV, counted as 15.8 sites/nm² (in place of one Ag, 0.0 Å from site 10, with like sites only 2.90 Å apart, 12 neighbours at 2.82–2.94 Å and the next at 4.07, +4.4 µB)\n    +0.09 eV, counted as 7.9 sites/nm² (in place of one Ag, 0.0 Å from site 3, with like sites only 2.90 Å apart, 10 neighbours at 2.71–2.92 Å and the next at 3.49, +4.4 µB)\n    +0.09 eV, counted as 7.9 sites/nm² (in place of one Ag, 0.0 Å from site 7, with like sites only 2.90 Å apart, 11 neighbours at 2.82–2.92 Å and the next at 4.07, +4.4 µB)\n    +0.73 eV, counted as 7.9 sites/nm² (interstitial, with like sites only 2.89 Å apart, 8 neighbours at 2.51–2.70 Å and the next at 3.55, +4.1 µB)\n  Σ5(100) twist, clean 0.47 J/m² at 0 K:\n    -0.03 eV, counted as 23.7 sites/nm² (in place of one Ag, 0.0 Å from site 3, with like sites only 2.85 Å apart, 12 neighbours at 2.83–3.03 Å and the next at 4.05, +4.4 µB)\n    +0.05 eV, counted as 19.0 sites/nm² (in place of one Ag, 0.1 Å from site 1, with like sites only 2.71 Å apart, 10 neighbours at 2.66–2.99 Å and the next at 3.71, +4.3 µB)\n    +0.09 eV, counted as 4.7 sites/nm² (in place of one Ag, 0.0 Å from site 2, 12 neighbours at 2.97–3.01 Å and the next at 4.04, +4.5 µB)\n    +0.52 eV, counted as 4.7 sites/nm² (interstitial, 11 neighbours at 2.59–3.40 Å and the next at 3.91, +4.2 µB)\nTo the three boundaries together, at 450 K and a quarter of a monolayer, the free energy of segregation is -0.01 eV. It would be -0.04 without the vibrations and thermal expansion, which are the learned potential's, on the structures that it relaxed.", "cells": [{"cell": "clean grain", "dft_version": "0.2.0", "k_mesh": [6, 6, 6], "energy_eV": -821225.5032094361, "stress_GPa": [[0.0319, -0.0, 0.0], [-0.0, 0.0319, -0.0], [0.0, -0.0, 0.0319]], "total_site_moment_bohr_magnetons": 0.0, "start_made_by": "the ideal lattice", "start_angstrom": {"symbols": ["Ag", "Ag", "Ag", "Ag", "Ag", "Ag", "Ag", "Ag", "Ag", "Ag", "Ag", "Ag", "Ag", "Ag", "Ag", "Ag", "Ag", "Ag", "Ag", "Ag", "Ag", "Ag", "Ag", "Ag", "Ag", "Ag", "Ag", "Ag", "Ag", "Ag", "Ag", "Ag", "Ag", "Ag", "Ag", "Ag", "Ag", "Ag", "Ag", "Ag", "Ag", "Ag", "Ag", "Ag", "Ag", "Ag", "Ag", "Ag", "Ag", "Ag", "Ag", "Ag", "Ag", "Ag", "Ag", "Ag", "Ag", "Ag", "Ag", "Ag", "Ag", "Ag", "Ag", "Ag", "Ag", "Ag", "Ag", "Ag", "Ag", "Ag", "Ag", "Ag", "Ag", "Ag", "Ag", "Ag", "Ag", "Ag", "Ag", "Ag", "Ag", "Ag", "Ag", "Ag", "Ag", "Ag", "Ag", "Ag", "Ag", "Ag", "Ag", "Ag", "Ag", "Ag", "Ag", "Ag", "Ag", "Ag", "Ag", "Ag", "Ag", "Ag", "Ag", "Ag", "Ag", "Ag", "Ag", "Ag"], "cell": [[12.3144, 0.0, 0.0], [0.0, 12.3144, 0.0], [0.0, 0.0, 12.3144]], "positions": [[0.0, 0.0, 0.0], [0.0, 2.0524, 2.0524], [2.0524, 0.0, 2.0524], [2.0524, 2.0524, 0.0], [0.0, 0.0, 4.1048], [0.0, 2.0524, 6.1572], [2.0524, 0.0, 6.1572], [2.0524, 2.0524, 4.1048], [0.0, 0.0, 8.2096], [0.0, 2.0524, 10.262], [2.0524, 0.0, 10.262], [2.0524, 2.0524, 8.2096], [0.0, 4.1048, 0.0], [0.0, 6.1572, 2.0524], [2.0524, 4.1048, 2.0524], [2.0524, 6.1572, 0.0], [0.0, 4.1048, 4.1048], [0.0, 6.1572, 6.1572], [2.0524, 4.1048, 6.1572], [2.0524, 6.1572, 4.1048], [0.0, 4.1048, 8.2096], [0.0, 6.1572, 10.262], [2.0524, 4.1048, 10.262], [2.0524, 6.1572, 8.2096], [0.0, 8.2096, 0.0], [0.0, 10.262, 2.0524], [2.0524, 8.2096, 2.0524], [2.0524, 10.262, 0.0], [0.0, 8.2096, 4.1048], [0.0, 10.262, 6.1572], [2.0524, 8.2096, 6.1572], [2.0524, 10.262, 4.1048], [0.0, 8.2096, 8.2096], [0.0, 10.262, 10.262], [2.0524, 8.2096, 10.262], [2.0524, 10.262, 8.2096], [4.1048, 0.0, 0.0], [4.1048, 2.0524, 2.0524], [6.1572, 0.0, 2.0524], [6.1572, 2.0524, 0.0], [4.1048, 0.0, 4.1048], [4.1048, 2.0524, 6.1572], [6.1572, 0.0, 6.1572], [6.1572, 2.0524, 4.1048], [4.1048, 0.0, 8.2096], [4.1048, 2.0524, 10.262], [6.1572, 0.0, 10.262], [6.1572, 2.0524, 8.2096], [4.1048, 4.1048, 0.0], [4.1048, 6.1572, 2.0524], [6.1572, 4.1048, 2.0524], [6.1572, 6.1572, 0.0], [4.1048, 4.1048, 4.1048], [4.1048, 6.1572, 6.1572], [6.1572, 4.1048, 6.1572], [6.1572, 6.1572, 4.1048], [4.1048, 4.1048, 8.2096], [4.1048, 6.1572, 10.262], [6.1572, 4.1048, 10.262], [6.1572, 6.1572, 8.2096], [4.1048, 8.2096, 0.0], [4.1048, 10.262, 2.0524], [6.1572, 8.2096, 2.0524], [6.1572, 10.262, 0.0], [4.1048, 8.2096, 4.1048], [4.1048, 10.262, 6.1572], [6.1572, 8.2096, 6.1572], [6.1572, 10.262, 4.1048], [4.1048, 8.2096, 8.2096], [4.1048, 10.262, 10.262], [6.1572, 8.2096, 10.262], [6.1572, 10.262, 8.2096], [8.2096, 0.0, 0.0], [8.2096, 2.0524, 2.0524], [10.262, 0.0, 2.0524], [10.262, 2.0524, 0.0], [8.2096, 0.0, 4.1048], [8.2096, 2.0524, 6.1572], [10.262, 0.0, 6.1572], [10.262, 2.0524, 4.1048], [8.2096, 0.0, 8.2096], [8.2096, 2.0524, 10.262], [10.262, 0.0, 10.262], [10.262, 2.0524, 8.2096], [8.2096, 4.1048, 0.0], [8.2096, 6.1572, 2.0524], [10.262, 4.1048, 2.0524], [10.262, 6.1572, 0.0], [8.2096, 4.1048, 4.1048], [8.2096, 6.1572, 6.1572], [10.262, 4.1048, 6.1572], [10.262, 6.1572, 4.1048], [8.2096, 4.1048, 8.2096], [8.2096, 6.1572, 10.262], [10.262, 4.1048, 10.262], [10.262, 6.1572, 8.2096], [8.2096, 8.2096, 0.0], [8.2096, 10.262, 2.0524], [10.262, 8.2096, 2.0524], [10.262, 10.262, 0.0], [8.2096, 8.2096, 4.1048], [8.2096, 10.262, 6.1572], [10.262, 8.2096, 6.1572], [10.262, 10.262, 4.1048], [8.2096, 8.2096, 8.2096], [8.2096, 10.262, 10.262], [10.262, 8.2096, 10.262], [10.262, 10.262, 8.2096]]}, "relaxed_by_dft_angstrom": {"symbols": ["Ag", "Ag", "Ag", "Ag", "Ag", "Ag", "Ag", "Ag", "Ag", "Ag", "Ag", "Ag", "Ag", "Ag", "Ag", "Ag", "Ag", "Ag", "Ag", "Ag", "Ag", "Ag", "Ag", "Ag", "Ag", "Ag", "Ag", "Ag", "Ag", "Ag", "Ag", "Ag", "Ag", "Ag", "Ag", "Ag", "Ag", "Ag", "Ag", "Ag", "Ag", "Ag", "Ag", "Ag", "Ag", "Ag", "Ag", "Ag", "Ag", "Ag", "Ag", "Ag", "Ag", "Ag", "Ag", "Ag", "Ag", "Ag", "Ag", "Ag", "Ag", "Ag", "Ag", "Ag", "Ag", "Ag", "Ag", "Ag", "Ag", "Ag", "Ag", "Ag", "Ag", "Ag", "Ag", "Ag", "Ag", "Ag", "Ag", "Ag", "Ag", "Ag", "Ag", "Ag", "Ag", "Ag", "Ag", "Ag", "Ag", "Ag", "Ag", "Ag", "Ag", "Ag", "Ag", "Ag", "Ag", "Ag", "Ag", "Ag", "Ag", "Ag", "Ag", "Ag", "Ag", "Ag", "Ag", "Ag"], "cell": [[12.3144, 0.0, 0.0], [0.0, 12.3144, 0.0], [0.0, 0.0, 12.3144]], "positions": [[0.0, 0.0, 0.0], [0.0, 2.0524, 2.0524], [2.0524, 0.0, 2.0524], [2.0524, 2.0524, 0.0], [0.0, 0.0, 4.1048], [0.0, 2.0524, 6.1572], [2.0524, 0.0, 6.1572], [2.0524, 2.0524, 4.1048], [0.0, 0.0, 8.2096], [0.0, 2.0524, 10.262], [2.0524, 0.0, 10.262], [2.0524, 2.0524, 8.2096], [0.0, 4.1048, 0.0], [0.0, 6.1572, 2.0524], [2.0524, 4.1048, 2.0524], [2.0524, 6.1572, 0.0], [0.0, 4.1048, 4.1048], [0.0, 6.1572, 6.1572], [2.0524, 4.1048, 6.1572], [2.0524, 6.1572, 4.1048], [0.0, 4.1048, 8.2096], [0.0, 6.1572, 10.262], [2.0524, 4.1048, 10.262], [2.0524, 6.1572, 8.2096], [0.0, 8.2096, 0.0], [0.0, 10.262, 2.0524], [2.0524, 8.2096, 2.0524], [2.0524, 10.262, 0.0], [0.0, 8.2096, 4.1048], [0.0, 10.262, 6.1572], [2.0524, 8.2096, 6.1572], [2.0524, 10.262, 4.1048], [0.0, 8.2096, 8.2096], [0.0, 10.262, 10.262], [2.0524, 8.2096, 10.262], [2.0524, 10.262, 8.2096], [4.1048, 0.0, 0.0], [4.1048, 2.0524, 2.0524], [6.1572, 0.0, 2.0524], [6.1572, 2.0524, 0.0], [4.1048, 0.0, 4.1048], [4.1048, 2.0524, 6.1572], [6.1572, 0.0, 6.1572], [6.1572, 2.0524, 4.1048], [4.1048, 0.0, 8.2096], [4.1048, 2.0524, 10.262], [6.1572, 0.0, 10.262], [6.1572, 2.0524, 8.2096], [4.1048, 4.1048, 0.0], [4.1048, 6.1572, 2.0524], [6.1572, 4.1048, 2.0524], [6.1572, 6.1572, 0.0], [4.1048, 4.1048, 4.1048], [4.1048, 6.1572, 6.1572], [6.1572, 4.1048, 6.1572], [6.1572, 6.1572, 4.1048], [4.1048, 4.1048, 8.2096], [4.1048, 6.1572, 10.262], [6.1572, 4.1048, 10.262], [6.1572, 6.1572, 8.2096], [4.1048, 8.2096, 0.0], [4.1048, 10.262, 2.0524], [6.1572, 8.2096, 2.0524], [6.1572, 10.262, 0.0], [4.1048, 8.2096, 4.1048], [4.1048, 10.262, 6.1572], [6.1572, 8.2096, 6.1572], [6.1572, 10.262, 4.1048], [4.1048, 8.2096, 8.2096], [4.1048, 10.262, 10.262], [6.1572, 8.2096, 10.262], [6.1572, 10.262, 8.2096], [8.2096, 0.0, 0.0], [8.2096, 2.0524, 2.0524], [10.262, 0.0, 2.0524], [10.262, 2.0524, 0.0], [8.2096, 0.0, 4.1048], [8.2096, 2.0524, 6.1572], [10.262, 0.0, 6.1572], [10.262, 2.0524, 4.1048], [8.2096, 0.0, 8.2096], [8.2096, 2.0524, 10.262], [10.262, 0.0, 10.262], [10.262, 2.0524, 8.2096], [8.2096, 4.1048, 0.0], [8.2096, 6.1572, 2.0524], [10.262, 4.1048, 2.0524], [10.262, 6.1572, 0.0], [8.2096, 4.1048, 4.1048], [8.2096, 6.1572, 6.1572], [10.262, 4.1048, 6.1572], [10.262, 6.1572, 4.1048], [8.2096, 4.1048, 8.2096], [8.2096, 6.1572, 10.262], [10.262, 4.1048, 10.262], [10.262, 6.1572, 8.2096], [8.2096, 8.2096, 0.0], [8.2096, 10.262, 2.0524], [10.262, 8.2096, 2.0524], [10.262, 10.262, 0.0], [8.2096, 8.2096, 4.1048], [8.2096, 10.262, 6.1572], [10.262, 8.2096, 6.1572], [10.262, 10.262, 4.1048], [8.2096, 8.2096, 8.2096], [8.2096, 10.262, 10.262], [10.262, 8.2096, 10.262], [10.262, 10.262, 8.2096]]}}, {"cell": "grain with one Mn", "site": "in place of one Ag, 12 neighbours at 2.88 Å and the next at 4.11, +4.4 µB", "energy_from_the_grain_eV": 0.0, "dft_version": "0.2.0", "k_mesh": [6, 6, 6], "energy_eV": -817525.3343039006, "stress_GPa": [[0.0944, -0.0, 0.0], [-0.0, 0.0944, -0.0], [0.0, -0.0, 0.0944]], "total_site_moment_bohr_magnetons": 4.46, "start_made_by": "relaxation in the learned potential PET-OMat", "start_angstrom": {"symbols": ["Mn", "Ag", "Ag", "Ag", "Ag", "Ag", "Ag", "Ag", "Ag", "Ag", "Ag", "Ag", "Ag", "Ag", "Ag", "Ag", "Ag", "Ag", "Ag", "Ag", "Ag", "Ag", "Ag", "Ag", "Ag", "Ag", "Ag", "Ag", "Ag", "Ag", "Ag", "Ag", "Ag", "Ag", "Ag", "Ag", "Ag", "Ag", "Ag", "Ag", "Ag", "Ag", "Ag", "Ag", "Ag", "Ag", "Ag", "Ag", "Ag", "Ag", "Ag", "Ag", "Ag", "Ag", "Ag", "Ag", "Ag", "Ag", "Ag", "Ag", "Ag", "Ag", "Ag", "Ag", "Ag", "Ag", "Ag", "Ag", "Ag", "Ag", "Ag", "Ag", "Ag", "Ag", "Ag", "Ag", "Ag", "Ag", "Ag", "Ag", "Ag", "Ag", "Ag", "Ag", "Ag", "Ag", "Ag", "Ag", "Ag", "Ag", "Ag", "Ag", "Ag", "Ag", "Ag", "Ag", "Ag", "Ag", "Ag", "Ag", "Ag", "Ag", "Ag", "Ag", "Ag", "Ag", "Ag", "Ag"], "cell": [[12.3144, 0.0, 0.0], [0.0, 12.3144, 0.0], [0.0, 0.0, 12.3144]], "positions": [[0.001141, 0.002503, 0.005775], [0.001141, 2.040574, 2.043846], [2.039213, 0.002503, 2.043846], [2.039213, 2.040574, 0.005775], [0.001141, 0.002503, 4.11199], [0.001141, 2.054222, 6.162975], [2.05286, 0.002503, 6.162975], [2.051565, 2.052927, 4.107566], [0.001141, 0.002503, 8.21396], [0.001141, 2.040574, 10.282104], [2.039213, 0.002503, 10.282104], [2.051565, 2.052927, 8.218385], [0.001141, 4.108718, 0.005775], [0.001141, 6.159703, 2.057494], [2.051565, 4.104294, 2.056199], [2.05286, 6.159703, 0.005775], [0.001141, 4.105279, 4.108551], [0.001141, 6.159703, 6.162975], [2.052495, 4.105947, 6.162975], [2.052495, 6.159703, 4.109219], [0.001141, 4.105279, 8.217399], [0.001141, 6.159703, 10.268457], [2.051565, 4.104294, 10.269752], [2.052495, 6.159703, 8.216731], [0.001141, 8.210688, 0.005775], [0.001141, 10.278832, 2.043846], [2.051565, 8.215113, 2.056199], [2.039213, 10.278832, 0.005775], [0.001141, 8.214127, 4.108551], [0.001141, 10.265184, 6.162975], [2.052495, 8.213459, 6.162975], [2.051565, 10.26648, 4.107566], [0.001141, 8.214127, 8.217399], [0.001141, 10.278832, 10.282104], [2.051565, 8.215113, 10.269752], [2.051565, 10.26648, 8.218385], [4.107357, 0.002503, 0.005775], [4.102932, 2.052927, 2.056199], [6.158341, 0.002503, 2.057494], [6.158341, 2.054222, 0.005775], [4.103918, 0.002503, 4.108551], [4.104585, 2.053856, 6.162975], [6.158341, 0.002503, 6.162975], [6.158341, 2.053856, 4.109219], [4.103918, 0.002503, 8.217399], [4.102932, 2.052927, 10.269752], [6.158341, 0.002503, 10.268457], [6.158341, 2.053856, 8.216731], [4.103918, 4.105279, 0.005775], [4.104585, 6.159703, 2.057128], [6.158341, 4.105947, 2.057128], [6.158341, 6.159703, 0.005775], [4.104546, 4.105907, 4.109179], [4.104867, 6.159703, 6.162975], [6.158341, 4.106229, 6.162975], [6.158341, 6.159703, 4.109501], [4.104546, 4.105907, 8.216771], [4.104585, 6.159703, 10.268822], [6.158341, 4.105947, 10.268822], [6.158341, 6.159703, 8.21645], [4.103918, 8.214127, 0.005775], [4.102932, 10.26648, 2.056199], [6.158341, 8.213459, 2.057128], [6.158341, 10.265184, 0.005775], [4.104546, 8.213499, 4.109179], [4.104585, 10.26555, 6.162975], [6.158341, 8.213178, 6.162975], [6.158341, 10.26555, 4.109219], [4.104546, 8.213499, 8.216771], [4.102932, 10.26648, 10.269752], [6.158341, 8.213459, 10.268822], [6.158341, 10.26555, 8.216731], [8.209326, 0.002503, 0.005775], [8.213751, 2.052927, 2.056199], [10.27747, 0.002503, 2.043846], [10.27747, 2.040574, 0.005775], [8.212765, 0.002503, 4.108551], [8.212098, 2.053856, 6.162975], [10.263823, 0.002503, 6.162975], [10.265118, 2.052927, 4.107566], [8.212765, 0.002503, 8.217399], [8.213751, 2.052927, 10.269752], [10.27747, 0.002503, 10.282104], [10.265118, 2.052927, 8.218385], [8.212765, 4.105279, 0.005775], [8.212098, 6.159703, 2.057128], [10.265118, 4.104294, 2.056199], [10.263823, 6.159703, 0.005775], [8.212137, 4.105907, 4.109179], [8.211816, 6.159703, 6.162975], [10.264188, 4.105947, 6.162975], [10.264188, 6.159703, 4.109219], [8.212137, 4.105907, 8.216771], [8.212098, 6.159703, 10.268822], [10.265118, 4.104294, 10.269752], [10.264188, 6.159703, 8.216731], [8.212765, 8.214127, 0.005775], [8.213751, 10.26648, 2.056199], [10.265118, 8.215113, 2.056199], [10.27747, 10.278832, 0.005775], [8.212137, 8.213499, 4.109179], [8.212098, 10.26555, 6.162975], [10.264188, 8.213459, 6.162975], [10.265118, 10.26648, 4.107566], [8.212137, 8.213499, 8.216771], [8.213751, 10.26648, 10.269752], [10.265118, 8.215113, 10.269752], [10.265118, 10.26648, 8.218385]]}, "relaxed_by_dft_angstrom": {"symbols": ["Mn", "Ag", "Ag", "Ag", "Ag", "Ag", "Ag", "Ag", "Ag", "Ag", "Ag", "Ag", "Ag", "Ag", "Ag", "Ag", "Ag", "Ag", "Ag", "Ag", "Ag", "Ag", "Ag", "Ag", "Ag", "Ag", "Ag", "Ag", "Ag", "Ag", "Ag", "Ag", "Ag", "Ag", "Ag", "Ag", "Ag", "Ag", "Ag", "Ag", "Ag", "Ag", "Ag", "Ag", "Ag", "Ag", "Ag", "Ag", "Ag", "Ag", "Ag", "Ag", "Ag", "Ag", "Ag", "Ag", "Ag", "Ag", "Ag", "Ag", "Ag", "Ag", "Ag", "Ag", "Ag", "Ag", "Ag", "Ag", "Ag", "Ag", "Ag", "Ag", "Ag", "Ag", "Ag", "Ag", "Ag", "Ag", "Ag", "Ag", "Ag", "Ag", "Ag", "Ag", "Ag", "Ag", "Ag", "Ag", "Ag", "Ag", "Ag", "Ag", "Ag", "Ag", "Ag", "Ag", "Ag", "Ag", "Ag", "Ag", "Ag", "Ag", "Ag", "Ag", "Ag", "Ag", "Ag", "Ag"], "cell": [[12.3144, 0.0, 0.0], [0.0, 12.3144, 0.0], [0.0, 0.0, 12.3144]], "positions": [[0.001141, 0.002503, 0.005775], [0.001141, 2.040574, 2.043846], [2.039213, 0.002503, 2.043846], [2.039213, 2.040574, 0.005775], [0.001141, 0.002503, 4.11199], [0.001141, 2.054222, 6.162975], [2.05286, 0.002503, 6.162975], [2.051565, 2.052927, 4.107566], [0.001141, 0.002503, 8.21396], [0.001141, 2.040574, 10.282104], [2.039213, 0.002503, 10.282104], [2.051565, 2.052927, 8.218385], [0.001141, 4.108718, 0.005775], [0.001141, 6.159703, 2.057494], [2.051565, 4.104294, 2.056199], [2.05286, 6.159703, 0.005775], [0.001141, 4.105279, 4.108551], [0.001141, 6.159703, 6.162975], [2.052494, 4.105947, 6.162975], [2.052494, 6.159703, 4.109219], [0.001141, 4.105279, 8.217399], [0.001141, 6.159703, 10.268456], [2.051565, 4.104294, 10.269752], [2.052494, 6.159703, 8.216731], [0.001141, 8.210688, 0.005775], [0.001141, 10.278832, 2.043846], [2.051565, 8.215113, 2.056199], [2.039213, 10.278832, 0.005775], [0.001141, 8.214127, 4.108551], [0.001141, 10.265184, 6.162975], [2.052494, 8.213459, 6.162975], [2.051565, 10.26648, 4.107566], [0.001141, 8.214127, 8.217399], [0.001141, 10.278832, 10.282104], [2.051565, 8.215113, 10.269752], [2.051565, 10.26648, 8.218385], [4.107356, 0.002503, 0.005775], [4.102932, 2.052927, 2.056199], [6.158341, 0.002503, 2.057494], [6.158341, 2.054222, 0.005775], [4.103918, 0.002503, 4.108551], [4.104585, 2.053856, 6.162975], [6.158341, 0.002503, 6.162975], [6.158341, 2.053856, 4.109219], [4.103918, 0.002503, 8.217399], [4.102932, 2.052927, 10.269752], [6.158341, 0.002503, 10.268456], [6.158341, 2.053856, 8.216731], [4.103918, 4.105279, 0.005775], [4.104585, 6.159703, 2.057128], [6.158341, 4.105947, 2.057128], [6.158341, 6.159703, 0.005775], [4.104545, 4.105907, 4.109179], [4.104867, 6.159703, 6.162975], [6.158341, 4.106229, 6.162975], [6.158341, 6.159703, 4.109501], [4.104545, 4.105907, 8.216771], [4.104585, 6.159703, 10.268822], [6.158341, 4.105947, 10.268822], [6.158341, 6.159703, 8.21645], [4.103918, 8.214127, 0.005775], [4.102932, 10.26648, 2.056199], [6.158341, 8.213459, 2.057128], [6.158341, 10.265184, 0.005775], [4.104545, 8.213499, 4.109179], [4.104585, 10.26555, 6.162975], [6.158341, 8.213178, 6.162975], [6.158341, 10.26555, 4.109219], [4.104545, 8.213499, 8.216771], [4.102932, 10.26648, 10.269752], [6.158341, 8.213459, 10.268822], [6.158341, 10.26555, 8.216731], [8.209326, 0.002503, 0.005775], [8.213751, 2.052927, 2.056199], [10.27747, 0.002503, 2.043846], [10.27747, 2.040574, 0.005775], [8.212765, 0.002503, 4.108551], [8.212098, 2.053856, 6.162975], [10.263823, 0.002503, 6.162975], [10.265118, 2.052927, 4.107566], [8.212765, 0.002503, 8.217399], [8.213751, 2.052927, 10.269752], [10.27747, 0.002503, 10.282104], [10.265118, 2.052927, 8.218385], [8.212765, 4.105279, 0.005775], [8.212098, 6.159703, 2.057128], [10.265118, 4.104294, 2.056199], [10.263823, 6.159703, 0.005775], [8.212137, 4.105907, 4.109179], [8.211816, 6.159703, 6.162975], [10.264188, 4.105947, 6.162975], [10.264188, 6.159703, 4.109219], [8.212137, 4.105907, 8.216771], [8.212098, 6.159703, 10.268822], [10.265118, 4.104294, 10.269752], [10.264188, 6.159703, 8.216731], [8.212765, 8.214127, 0.005775], [8.213751, 10.26648, 2.056199], [10.265118, 8.215113, 2.056199], [10.27747, 10.278832, 0.005775], [8.212137, 8.213499, 4.109179], [8.212098, 10.26555, 6.162975], [10.264188, 8.213459, 6.162975], [10.265118, 10.26648, 4.107566], [8.212137, 8.213499, 8.216771], [8.213751, 10.26648, 10.269752], [10.265118, 8.215113, 10.269752], [10.265118, 10.26648, 8.218385]]}}, {"cell": "clean Σ5(210) tilt boundary", "dft_version": "0.2.0", "k_mesh": [4, 4, 2], "energy_eV": -669141.2362920506, "stress_GPa": [[1.3057, 0.0132, -0.051], [0.0132, 1.2014, -0.0034], [-0.051, -0.0034, -0.1308]], "total_site_moment_bohr_magnetons": 0.0, "start_made_by": "relaxation in the learned potential PET-OMat", "start_angstrom": {"symbols": ["Ag", "Ag", "Ag", "Ag", "Ag", "Ag", "Ag", "Ag", "Ag", "Ag", "Ag", "Ag", "Ag", "Ag", "Ag", "Ag", "Ag", "Ag", "Ag", "Ag", "Ag", "Ag", "Ag", "Ag", "Ag", "Ag", "Ag", "Ag", "Ag", "Ag", "Ag", "Ag", "Ag", "Ag", "Ag", "Ag", "Ag", "Ag", "Ag", "Ag", "Ag", "Ag", "Ag", "Ag", "Ag", "Ag", "Ag", "Ag", "Ag", "Ag", "Ag", "Ag", "Ag", "Ag", "Ag", "Ag", "Ag", "Ag", "Ag", "Ag", "Ag", "Ag", "Ag", "Ag", "Ag", "Ag", "Ag", "Ag", "Ag", "Ag", "Ag", "Ag", "Ag", "Ag", "Ag", "Ag", "Ag", "Ag", "Ag", "Ag", "Ag", "Ag", "Ag", "Ag", "Ag", "Ag", "Ag", "Ag"], "cell": [[8.2096, 0.0, 0.0], [0.0, 9.178612, 0.0], [-2.086607, -0.99435, 21.018016]], "positions": [[4.089024, 8.256293, 16.627989], [6.142003, 0.903099, 17.234686], [4.088238, 2.681106, 18.264628], [4.086568, -0.025591, 19.234458], [6.138613, 1.785437, 20.091038], [6.138216, -0.969937, 21.029287], [2.067226, 1.858345, 0.949521], [4.119271, 3.669373, 1.806101], [4.117601, 0.962676, 2.775931], [2.063837, 2.740683, 3.805873], [2.064415, -0.023205, 4.41257], [4.09485, 1.889257, 15.314004], [6.152598, 3.696164, 14.006377], [2.047159, 0.931087, 13.394127], [4.10083, 2.707846, 12.372194], [4.102263, 0.012988, 11.399989], [2.05052, 1.821891, 10.520279], [4.103576, 3.630794, 9.64057], [4.10501, 0.935936, 8.668365], [6.158681, 2.712695, 7.646432], [2.053241, -0.052382, 7.034182], [4.11099, 1.754525, 5.726555], [6.141424, 3.666987, 16.627989], [-0.015197, 5.492405, 17.234686], [6.140638, 7.270412, 18.264628], [6.138968, 4.563715, 19.234458], [-0.018587, 6.374743, 20.091038], [-0.018984, 3.619369, 21.029287], [4.119626, 6.447651, 0.949521], [6.171671, 8.258678, 1.806101], [6.170001, 5.551982, 2.775931], [4.116237, 7.329989, 3.805873], [4.116815, 4.566101, 4.41257], [6.14725, 6.478562, 15.314004], [-0.004602, 8.28547, 14.006377], [4.099559, 5.520393, 13.394127], [6.15323, 7.297152, 12.372194], [6.154663, 4.602294, 11.399989], [4.10292, 6.411197, 10.520279], [6.155976, 8.2201, 9.64057], [6.15741, 5.525242, 8.668365], [0.001481, 7.302001, 7.646432], [4.105641, 4.536924, 7.034182], [6.16339, 6.343831, 5.726555], [-0.015776, 8.256293, 16.627989], [2.037203, 0.903099, 17.234686], [-0.016562, 2.681106, 18.264628], [-0.018232, -0.025591, 19.234458], [2.033813, 1.785437, 20.091038], [2.033416, -0.969937, 21.029287], [6.172026, 1.858345, 0.949521], [0.014471, 3.669373, 1.806101], [0.012801, 0.962676, 2.775931], [6.168637, 2.740683, 3.805873], [6.169215, -0.023205, 4.41257], [-0.00995, 1.889257, 15.314004], [2.047798, 3.696164, 14.006377], [6.151959, 0.931087, 13.394127], [-0.00397, 2.707846, 12.372194], [-0.002537, 0.012988, 11.399989], [6.15532, 1.821891, 10.520279], [-0.001224, 3.630794, 9.64057], [0.00021, 0.935936, 8.668365], [2.053881, 2.712695, 7.646432], [6.158041, -0.052382, 7.034182], [0.00619, 1.754525, 5.726555], [2.036624, 3.666987, 16.627989], [4.089603, 5.492405, 17.234686], [2.035838, 7.270412, 18.264628], [2.034168, 4.563715, 19.234458], [4.086213, 6.374743, 20.091038], [4.085816, 3.619369, 21.029287], [0.014826, 6.447651, 0.949521], [2.066871, 8.258678, 1.806101], [2.065201, 5.551982, 2.775931], [0.011437, 7.329989, 3.805873], [0.012015, 4.566101, 4.41257], [2.04245, 6.478562, 15.314004], [4.100198, 8.28547, 14.006377], [-0.005241, 5.520393, 13.394127], [2.04843, 7.297152, 12.372194], [2.049863, 4.602294, 11.399989], [-0.00188, 6.411197, 10.520279], [2.051176, 8.2201, 9.64057], [2.05261, 5.525242, 8.668365], [4.106281, 7.302001, 7.646432], [0.000841, 4.536924, 7.034182], [2.05859, 6.343831, 5.726555]]}, "relaxed_by_dft_angstrom": {"symbols": ["Ag", "Ag", "Ag", "Ag", "Ag", "Ag", "Ag", "Ag", "Ag", "Ag", "Ag", "Ag", "Ag", "Ag", "Ag", "Ag", "Ag", "Ag", "Ag", "Ag", "Ag", "Ag", "Ag", "Ag", "Ag", "Ag", "Ag", "Ag", "Ag", "Ag", "Ag", "Ag", "Ag", "Ag", "Ag", "Ag", "Ag", "Ag", "Ag", "Ag", "Ag", "Ag", "Ag", "Ag", "Ag", "Ag", "Ag", "Ag", "Ag", "Ag", "Ag", "Ag", "Ag", "Ag", "Ag", "Ag", "Ag", "Ag", "Ag", "Ag", "Ag", "Ag", "Ag", "Ag", "Ag", "Ag", "Ag", "Ag", "Ag", "Ag", "Ag", "Ag", "Ag", "Ag", "Ag", "Ag", "Ag", "Ag", "Ag", "Ag", "Ag", "Ag", "Ag", "Ag", "Ag", "Ag", "Ag", "Ag"], "cell": [[8.2096, 0.0, 0.0], [0.0, 9.178612, 0.0], [-2.086607, -0.99435, 21.018016]], "positions": [[4.089024, 8.256293, 16.627989], [6.142003, 0.903099, 17.234686], [4.088238, 2.681106, 18.264628], [4.086568, -0.025591, 19.234458], [6.138613, 1.785437, 20.091038], [6.138216, -0.969937, 21.029287], [2.067226, 1.858345, 0.949521], [4.119271, 3.669373, 1.806101], [4.117601, 0.962676, 2.775931], [2.063837, 2.740683, 3.805873], [2.064415, -0.023205, 4.41257], [4.09485, 1.889257, 15.314004], [6.152598, 3.696164, 14.006377], [2.047159, 0.931087, 13.394127], [4.10083, 2.707846, 12.372194], [4.102263, 0.012988, 11.399989], [2.05052, 1.821891, 10.520279], [4.103576, 3.630794, 9.64057], [4.10501, 0.935936, 8.668365], [6.158681, 2.712695, 7.646432], [2.053241, -0.052382, 7.034182], [4.11099, 1.754525, 5.726555], [6.141424, 3.666987, 16.627989], [-0.015197, 5.492405, 17.234686], [6.140638, 7.270412, 18.264628], [6.138968, 4.563715, 19.234458], [-0.018587, 6.374743, 20.091038], [-0.018984, 3.619369, 21.029287], [4.119626, 6.447651, 0.949521], [6.171671, 8.258679, 1.806101], [6.170001, 5.551982, 2.775931], [4.116237, 7.329989, 3.805873], [4.116815, 4.566101, 4.41257], [6.14725, 6.478563, 15.314004], [-0.004602, 8.28547, 14.006377], [4.099559, 5.520393, 13.394127], [6.15323, 7.297152, 12.372194], [6.154663, 4.602294, 11.399989], [4.10292, 6.411197, 10.520279], [6.155976, 8.2201, 9.64057], [6.15741, 5.525242, 8.668365], [0.001481, 7.302001, 7.646432], [4.105641, 4.536924, 7.034182], [6.16339, 6.343831, 5.726555], [-0.015776, 8.256293, 16.627989], [2.037203, 0.903099, 17.234686], [-0.016562, 2.681106, 18.264628], [-0.018232, -0.025591, 19.234458], [2.033813, 1.785437, 20.091038], [2.033416, -0.969937, 21.029287], [6.172026, 1.858345, 0.949521], [0.014471, 3.669373, 1.806101], [0.012801, 0.962676, 2.775931], [6.168637, 2.740683, 3.805873], [6.169215, -0.023205, 4.41257], [-0.00995, 1.889257, 15.314004], [2.047798, 3.696164, 14.006377], [6.151959, 0.931087, 13.394127], [-0.00397, 2.707846, 12.372194], [-0.002537, 0.012988, 11.399989], [6.15532, 1.821891, 10.520279], [-0.001224, 3.630794, 9.64057], [0.00021, 0.935936, 8.668365], [2.053881, 2.712695, 7.646432], [6.158041, -0.052382, 7.034182], [0.00619, 1.754525, 5.726555], [2.036624, 3.666987, 16.627989], [4.089603, 5.492405, 17.234686], [2.035838, 7.270412, 18.264628], [2.034168, 4.563715, 19.234458], [4.086213, 6.374743, 20.091038], [4.085816, 3.619369, 21.029287], [0.014826, 6.447651, 0.949521], [2.066871, 8.258679, 1.806101], [2.065201, 5.551982, 2.775931], [0.011437, 7.329989, 3.805873], [0.012015, 4.566101, 4.41257], [2.04245, 6.478563, 15.314004], [4.100198, 8.28547, 14.006377], [-0.005241, 5.520393, 13.394127], [2.04843, 7.297152, 12.372194], [2.049863, 4.602294, 11.399989], [-0.00188, 6.411197, 10.520279], [2.051176, 8.2201, 9.64057], [2.05261, 5.525242, 8.668365], [4.106281, 7.302001, 7.646432], [0.000841, 4.536924, 7.034182], [2.05859, 6.343831, 5.726555]]}}, {"cell": "Σ5(210) tilt boundary with one Mn", "site": "in place of one Ag, 0.0 Å from site 4, 12 neighbours at 2.77–3.04 Å and the next at 3.96, +4.4 µB", "energy_from_the_grain_eV": -0.022, "dft_version": "0.2.0", "k_mesh": [4, 4, 2], "energy_eV": -665441.0890593621, "stress_GPa": [[1.4431, 0.0128, -0.0423], [0.0128, 1.2375, -0.0126], [-0.0423, -0.0126, -0.0201]], "total_site_moment_bohr_magnetons": 4.46, "start_made_by": "relaxation in the learned potential PET-OMat", "start_angstrom": {"symbols": ["Ag", "Ag", "Ag", "Ag", "Ag", "Ag", "Ag", "Ag", "Mn", "Ag", "Ag", "Ag", "Ag", "Ag", "Ag", "Ag", "Ag", "Ag", "Ag", "Ag", "Ag", "Ag", "Ag", "Ag", "Ag", "Ag", "Ag", "Ag", "Ag", "Ag", "Ag", "Ag", "Ag", "Ag", "Ag", "Ag", "Ag", "Ag", "Ag", "Ag", "Ag", "Ag", "Ag", "Ag", "Ag", "Ag", "Ag", "Ag", "Ag", "Ag", "Ag", "Ag", "Ag", "Ag", "Ag", "Ag", "Ag", "Ag", "Ag", "Ag", "Ag", "Ag", "Ag", "Ag", "Ag", "Ag", "Ag", "Ag", "Ag", "Ag", "Ag", "Ag", "Ag", "Ag", "Ag", "Ag", "Ag", "Ag", "Ag", "Ag", "Ag", "Ag", "Ag", "Ag", "Ag", "Ag", "Ag", "Ag"], "cell": [[8.2096, 0.0, 0.0], [0.0, 9.178612, 0.0], [-2.086607, -0.99435, 21.018016]], "positions": [[4.085994, 8.250112, 16.639871], [6.13974, 0.89606, 17.245153], [4.08674, 2.672399, 18.272366], [4.086572, -0.03628, 19.249348], [6.137477, 1.772995, 20.102364], [6.136926, -0.980009, 21.045628], [2.077787, 1.839898, 0.974701], [4.118727, 3.641085, 1.825266], [4.116714, 0.947075, 2.781142], [2.086773, 2.737216, 3.792142], [2.098682, -0.001578, 4.403101], [4.095327, 1.889083, 15.320794], [6.154215, 3.70575, 14.011956], [2.048112, 0.941292, 13.398102], [4.10315, 2.717549, 12.376236], [4.103792, 0.023564, 11.405604], [2.050487, 1.833719, 10.522678], [4.104801, 3.641492, 9.642708], [4.105295, 0.948901, 8.670937], [6.157087, 2.727421, 7.646498], [2.051533, -0.03522, 7.027026], [4.111732, 1.750599, 5.705371], [6.13915, 3.662353, 16.634836], [-0.017426, 5.486709, 17.247665], [6.139347, 7.263143, 18.279303], [6.138385, 4.552428, 19.246705], [-0.018734, 6.362798, 20.104978], [-0.018078, 3.602412, 21.04188], [4.118756, 6.431405, 0.953602], [6.159488, 8.256081, 1.818288], [6.174077, 5.550851, 2.781115], [4.116186, 7.34058, 3.79485], [4.116728, 4.580697, 4.420854], [6.146386, 6.480165, 15.322882], [-0.002067, 8.294433, 14.015495], [4.102276, 5.531751, 13.397114], [6.155235, 7.309806, 12.375893], [6.155026, 4.614329, 11.404563], [4.104884, 6.424034, 10.522294], [6.157551, 8.235469, 9.638914], [6.158848, 5.539799, 8.671665], [0.002025, 7.318909, 7.642732], [4.104965, 4.554712, 7.041269], [6.160161, 6.358541, 5.729296], [-0.01674, 8.250823, 16.639326], [2.035245, 0.897024, 17.2491], [-0.017962, 2.672524, 18.273221], [-0.019841, -0.036173, 19.249943], [2.033305, 1.775008, 20.100528], [2.032318, -0.972022, 21.056417], [6.158623, 1.838687, 0.975459], [0.013155, 3.659281, 1.812206], [0.012467, 0.957996, 2.792296], [6.145198, 2.7379, 3.792733], [6.133787, -0.000715, 4.403662], [-0.010155, 1.8887, 15.320814], [2.050907, 3.705679, 14.011415], [6.154283, 0.940737, 13.397218], [-0.002242, 2.718908, 12.376047], [-0.000886, 0.023517, 11.403785], [6.158126, 1.833523, 10.522337], [0.000362, 3.64477, 9.643549], [0.001083, 0.950413, 8.6669], [2.05581, 2.727129, 7.646084], [6.160223, -0.035725, 7.028109], [0.006597, 1.774657, 5.720415], [2.034011, 3.661182, 16.63344], [4.086952, 5.486792, 17.248913], [2.034158, 7.263843, 18.278661], [2.032988, 4.552136, 19.241942], [4.085127, 6.362266, 20.1051], [4.082446, 3.602263, 21.040671], [0.01376, 6.436922, 0.958976], [2.076648, 8.256265, 1.817399], [2.061184, 5.551655, 2.781613], [0.01093, 7.341416, 3.820784], [0.012124, 4.563747, 4.415517], [2.042518, 6.47628, 15.320652], [4.101126, 8.295057, 14.016212], [-0.004497, 5.530851, 13.397077], [2.050254, 7.309133, 12.374618], [2.052505, 4.614283, 11.404203], [-0.000385, 6.424524, 10.522197], [2.052059, 8.23526, 9.638342], [2.05166, 5.540357, 8.671626], [4.105857, 7.320049, 7.649634], [0.000626, 4.552545, 7.036468], [2.061685, 6.357295, 5.729057]]}, "relaxed_by_dft_angstrom": {"symbols": ["Ag", "Ag", "Ag", "Ag", "Ag", "Ag", "Ag", "Ag", "Mn", "Ag", "Ag", "Ag", "Ag", "Ag", "Ag", "Ag", "Ag", "Ag", "Ag", "Ag", "Ag", "Ag", "Ag", "Ag", "Ag", "Ag", "Ag", "Ag", "Ag", "Ag", "Ag", "Ag", "Ag", "Ag", "Ag", "Ag", "Ag", "Ag", "Ag", "Ag", "Ag", "Ag", "Ag", "Ag", "Ag", "Ag", "Ag", "Ag", "Ag", "Ag", "Ag", "Ag", "Ag", "Ag", "Ag", "Ag", "Ag", "Ag", "Ag", "Ag", "Ag", "Ag", "Ag", "Ag", "Ag", "Ag", "Ag", "Ag", "Ag", "Ag", "Ag", "Ag", "Ag", "Ag", "Ag", "Ag", "Ag", "Ag", "Ag", "Ag", "Ag", "Ag", "Ag", "Ag", "Ag", "Ag", "Ag", "Ag"], "cell": [[8.2096, 0.0, 0.0], [0.0, 9.178612, 0.0], [-2.086607, -0.99435, 21.018016]], "positions": [[4.08572, 8.238972, 16.63359], [6.140258, 0.883602, 17.231395], [4.086474, 2.668389, 18.267996], [4.086884, -0.036081, 19.243454], [6.13785, 1.777752, 20.093977], [6.137029, -0.974605, 21.039907], [2.075663, 1.847906, 0.971665], [4.117915, 3.648321, 1.821702], [4.117504, 0.961556, 2.785309], [2.075528, 2.743083, 3.807554], [2.09078, -0.005456, 4.414295], [4.093329, 1.871279, 15.320679], [6.155365, 3.700055, 14.015949], [2.049661, 0.93399, 13.405602], [4.102679, 2.717286, 12.379135], [4.102625, 0.023646, 11.406315], [2.052079, 1.834429, 10.525318], [4.104636, 3.642955, 9.644111], [4.105143, 0.950533, 8.671597], [6.155263, 2.734199, 7.642075], [2.048699, -0.029924, 7.032907], [4.111474, 1.765809, 5.717503], [6.139492, 3.650194, 16.632224], [-0.016314, 5.473773, 17.234585], [6.138938, 7.257892, 18.268792], [6.138272, 4.555443, 19.24312], [-0.018773, 6.368438, 20.098136], [-0.018543, 3.610377, 21.038084], [4.118259, 6.439455, 0.956584], [6.160478, 8.260925, 1.817449], [6.172842, 5.551215, 2.783746], [4.117013, 7.340533, 3.803993], [4.11643, 4.571111, 4.421368], [6.146765, 6.462595, 15.320675], [-0.00244, 8.288999, 14.017316], [4.101705, 5.523402, 13.403516], [6.154805, 7.307412, 12.377573], [6.15477, 4.612936, 11.403323], [4.103869, 6.423968, 10.524345], [6.156928, 8.235814, 9.645354], [6.158395, 5.542726, 8.671685], [0.001026, 7.324829, 7.636705], [4.105701, 4.56224, 7.036666], [6.158024, 6.370604, 5.728254], [-0.015676, 8.238854, 16.633515], [2.03502, 0.885092, 17.238002], [-0.018094, 2.668577, 18.268414], [-0.01987, -0.036095, 19.244057], [2.033312, 1.779705, 20.094722], [2.032866, -0.965543, 21.050209], [6.16134, 1.847976, 0.971661], [0.013205, 3.664316, 1.811282], [0.012592, 0.959473, 2.793652], [6.158348, 2.743496, 3.808842], [6.142162, -0.004703, 4.414456], [-0.009855, 1.872338, 15.320167], [2.049569, 3.699602, 14.015759], [6.15362, 0.934175, 13.40478], [-0.002215, 2.716709, 12.378807], [-0.001247, 0.023587, 11.405208], [6.155577, 1.834667, 10.525618], [5.9e-05, 3.645294, 9.646097], [0.000335, 0.952628, 8.673343], [2.056311, 2.734595, 7.64255], [6.162136, -0.029831, 7.033012], [0.00734, 1.78378, 5.728858], [2.035064, 3.649964, 16.631404], [4.08696, 5.473948, 17.234568], [2.034433, 7.258656, 18.270156], [2.033783, 4.555607, 19.241478], [4.085074, 6.368445, 20.09903], [4.083319, 3.610123, 21.038096], [0.013292, 6.444056, 0.959645], [2.07534, 8.261, 1.816769], [2.061998, 5.55167, 2.783587], [0.011373, 7.343826, 3.826265], [0.012738, 4.571714, 4.421086], [2.041132, 6.459838, 15.319697], [4.102392, 8.288218, 14.017593], [-0.003485, 5.523955, 13.401313], [2.050251, 7.30685, 12.377948], [2.051502, 4.61287, 11.403807], [-0.000942, 6.425181, 10.523247], [2.052499, 8.234884, 9.644828], [2.052178, 5.542381, 8.672313], [4.105838, 7.32809, 7.644508], [0.00053, 4.55748, 7.035734], [2.065927, 6.371269, 5.728242]]}}, {"cell": "Σ5(210) tilt boundary with one Mn", "site": "in place of one Ag, 0.0 Å from site 6, 12 neighbours at 2.74–3.00 Å and the next at 4.05, +4.3 µB", "energy_from_the_grain_eV": -0.011, "dft_version": "0.2.0", "k_mesh": [4, 4, 2], "energy_eV": -665441.0784434282, "stress_GPa": [[1.3967, 0.0123, -0.0399], [0.0123, 1.2749, 0.0308], [-0.0399, 0.0308, -0.0195]], "total_site_moment_bohr_magnetons": 4.39, "start_made_by": "relaxation in the learned potential PET-OMat", "start_angstrom": {"symbols": ["Ag", "Ag", "Ag", "Ag", "Ag", "Ag", "Ag", "Ag", "Ag", "Ag", "Ag", "Ag", "Ag", "Ag", "Ag", "Ag", "Ag", "Ag", "Ag", "Ag", "Ag", "Ag", "Ag", "Ag", "Ag", "Ag", "Ag", "Ag", "Ag", "Ag", "Ag", "Ag", "Ag", "Ag", "Ag", "Ag", "Ag", "Ag", "Ag", "Ag", "Ag", "Ag", "Ag", "Ag", "Ag", "Ag", "Ag", "Ag", "Ag", "Ag", "Ag", "Ag", "Ag", "Ag", "Ag", "Ag", "Ag", "Ag", "Ag", "Ag", "Ag", "Ag", "Ag", "Ag", "Ag", "Ag", "Ag", "Ag", "Ag", "Ag", "Ag", "Ag", "Ag", "Mn", "Ag", "Ag", "Ag", "Ag", "Ag", "Ag", "Ag", "Ag", "Ag", "Ag", "Ag", "Ag", "Ag", "Ag"], "cell": [[8.2096, 0.0, 0.0], [0.0, 9.178612, 0.0], [-2.086607, -0.99435, 21.018016]], "positions": [[4.086627, 8.250076, 16.640805], [6.140426, 0.899105, 17.244217], [4.086533, 2.676829, 18.278027], [4.085948, -0.032034, 19.246465], [6.13759, 1.778865, 20.101811], [6.15206, -0.978486, 21.051539], [2.065972, 1.842258, 0.964925], [4.116537, 3.670954, 1.813272], [4.108582, 0.956279, 2.773311], [2.063417, 2.747092, 3.812846], [2.064618, -0.02753, 4.390198], [4.095777, 1.888759, 15.324845], [6.153599, 3.701933, 14.016121], [2.047937, 0.93756, 13.400086], [4.103235, 2.712581, 12.378836], [4.102924, 0.016765, 11.405116], [2.052159, 1.826952, 10.524872], [4.104387, 3.634026, 9.64252], [4.102781, 0.937738, 8.669679], [6.158741, 2.715079, 7.652278], [2.053802, -0.048055, 7.025028], [4.11305, 1.760134, 5.724226], [6.13719, 3.665784, 16.639705], [-0.017343, 5.489419, 17.250057], [6.141468, 7.268108, 18.280421], [6.140592, 4.561633, 19.24892], [-0.01936, 6.378982, 20.124323], [-0.0199, 3.610975, 21.037113], [4.102004, 6.459692, 0.961395], [6.171128, 8.260355, 1.808184], [6.170352, 5.556847, 2.776522], [4.107335, 7.345908, 3.781489], [4.111599, 4.58482, 4.412663], [6.14616, 6.478768, 15.325168], [-0.002621, 8.291012, 14.011593], [4.101407, 5.527218, 13.401235], [6.153903, 7.302367, 12.379102], [6.155382, 4.606248, 11.406692], [4.104345, 6.414834, 10.524653], [6.157426, 8.224377, 9.644362], [6.157721, 5.527268, 8.671437], [0.002166, 7.304616, 7.65248], [4.104518, 4.539904, 7.034503], [6.16336, 6.355404, 5.724404], [-0.017443, 8.252064, 16.634849], [2.034683, 0.899723, 17.242446], [-0.017931, 2.679188, 18.274752], [-0.019221, -0.027241, 19.241002], [2.033087, 1.778218, 20.1006], [2.017158, -0.97836, 21.052602], [6.17045, 1.85758, 0.958441], [0.015189, 3.671573, 1.813953], [0.020967, 0.95654, 2.773096], [6.168679, 2.752855, 3.809388], [6.169046, -0.014279, 4.413088], [-0.010824, 1.891844, 15.321745], [2.051058, 3.701886, 14.015691], [6.154268, 0.937068, 13.397578], [-0.002598, 2.714098, 12.378092], [-3.2e-05, 0.017976, 11.402836], [6.156354, 1.82505, 10.523039], [0.000638, 3.634704, 9.643497], [0.003482, 0.938812, 8.66789], [2.054157, 2.713354, 7.644291], [6.157781, -0.049314, 7.036107], [0.005651, 1.761013, 5.723837], [2.035811, 3.666005, 16.639545], [4.086787, 5.490843, 17.254137], [2.031933, 7.268541, 18.281537], [2.030738, 4.561476, 19.248115], [4.085753, 6.371384, 20.103748], [4.084425, 3.617646, 21.039007], [0.030394, 6.459554, 0.961266], [2.064947, 8.263357, 1.813346], [2.065216, 5.579882, 2.77113], [0.020712, 7.345816, 3.781263], [0.017411, 4.58495, 4.412716], [2.042425, 6.477478, 15.324897], [4.101532, 8.293331, 14.017124], [-0.003931, 5.526037, 13.400816], [2.051412, 7.302225, 12.377927], [2.052, 4.606349, 11.405484], [9e-06, 6.415035, 10.526096], [2.052162, 8.224129, 9.641134], [2.052788, 5.527046, 8.669855], [4.105531, 7.304606, 7.652754], [0.001178, 4.539352, 7.034244], [2.058863, 6.360477, 5.727441]]}, "relaxed_by_dft_angstrom": {"symbols": ["Ag", "Ag", "Ag", "Ag", "Ag", "Ag", "Ag", "Ag", "Ag", "Ag", "Ag", "Ag", "Ag", "Ag", "Ag", "Ag", "Ag", "Ag", "Ag", "Ag", "Ag", "Ag", "Ag", "Ag", "Ag", "Ag", "Ag", "Ag", "Ag", "Ag", "Ag", "Ag", "Ag", "Ag", "Ag", "Ag", "Ag", "Ag", "Ag", "Ag", "Ag", "Ag", "Ag", "Ag", "Ag", "Ag", "Ag", "Ag", "Ag", "Ag", "Ag", "Ag", "Ag", "Ag", "Ag", "Ag", "Ag", "Ag", "Ag", "Ag", "Ag", "Ag", "Ag", "Ag", "Ag", "Ag", "Ag", "Ag", "Ag", "Ag", "Ag", "Ag", "Ag", "Mn", "Ag", "Ag", "Ag", "Ag", "Ag", "Ag", "Ag", "Ag", "Ag", "Ag", "Ag", "Ag", "Ag", "Ag"], "cell": [[8.2096, 0.0, 0.0], [0.0, 9.178612, 0.0], [-2.086607, -0.99435, 21.018016]], "positions": [[4.088109, 8.243296, 16.634612], [6.141131, 0.889223, 17.233325], [4.086437, 2.674875, 18.270066], [4.085446, -0.028237, 19.241449], [6.138112, 1.783312, 20.097331], [6.148685, -0.972264, 21.046892], [2.066131, 1.848426, 0.964441], [4.117583, 3.672776, 1.813835], [4.112271, 0.962696, 2.781053], [2.064883, 2.753802, 3.822486], [2.064066, -0.020696, 4.405662], [4.093519, 1.873515, 15.321394], [6.154989, 3.696644, 14.017678], [2.049164, 0.93076, 13.404054], [4.102927, 2.711969, 12.380559], [4.102199, 0.017489, 11.404937], [2.051451, 1.827112, 10.525395], [4.103685, 3.63535, 9.646736], [4.103458, 0.940324, 8.671495], [6.158061, 2.720993, 7.649073], [2.053307, -0.043588, 7.031539], [4.113365, 1.772268, 5.730276], [6.14084, 3.653511, 16.634122], [-0.017082, 5.478982, 17.230932], [6.140098, 7.262811, 18.271682], [6.139631, 4.562951, 19.241809], [-0.018946, 6.382499, 20.115116], [-0.01998, 3.618589, 21.037144], [4.106667, 6.461053, 0.961814], [6.170595, 8.262172, 1.810535], [6.170301, 5.555382, 2.782434], [4.112821, 7.349734, 3.800326], [4.110517, 4.585634, 4.418061], [6.147012, 6.464761, 15.321092], [-0.001144, 8.285547, 14.014487], [4.101684, 5.519725, 13.40671], [6.154282, 7.301118, 12.380622], [6.155228, 4.606091, 11.404875], [4.10402, 6.415044, 10.526813], [6.1569, 8.224824, 9.648861], [6.157518, 5.52954, 8.672255], [0.001081, 7.311795, 7.64796], [4.106074, 4.543759, 7.034409], [6.164104, 6.365166, 5.728774], [-0.018602, 8.243717, 16.631263], [2.03416, 0.888733, 17.231524], [-0.017832, 2.67673, 18.272068], [-0.018404, -0.026859, 19.238689], [2.032622, 1.783192, 20.096974], [2.020954, -0.972498, 21.046868], [6.17073, 1.862628, 0.958353], [0.013912, 3.673004, 1.81356], [0.018499, 0.963234, 2.78021], [6.169288, 2.759684, 3.825988], [6.170344, -0.009742, 4.42052], [-0.01074, 1.874464, 15.319947], [2.049449, 3.697242, 14.016741], [6.154123, 0.929546, 13.404682], [-0.002572, 2.712307, 12.379691], [-0.000918, 0.017825, 11.403311], [6.156266, 1.825828, 10.525652], [0.000814, 3.635148, 9.646375], [0.001859, 0.940237, 8.670638], [2.053394, 2.720551, 7.639836], [6.157229, -0.044958, 7.036797], [0.005484, 1.773285, 5.729684], [2.033858, 3.653897, 16.633308], [4.087843, 5.478666, 17.230391], [2.03316, 7.262893, 18.269663], [2.032007, 4.562982, 19.242096], [4.084845, 6.375079, 20.094867], [4.084542, 3.620545, 21.035264], [0.025296, 6.460931, 0.960261], [2.065565, 8.269822, 1.814044], [2.065319, 5.578195, 2.775039], [0.016837, 7.349176, 3.79952], [0.019082, 4.585186, 4.418372], [2.041101, 6.464048, 15.321067], [4.100993, 8.286037, 14.017753], [-0.003339, 5.51997, 13.404222], [2.05087, 7.300681, 12.378276], [2.05056, 4.606937, 11.403682], [-0.001434, 6.416007, 10.525929], [2.052489, 8.22374, 9.646226], [2.0526, 5.529509, 8.670136], [4.105478, 7.311018, 7.648214], [-0.000267, 4.544486, 7.034651], [2.059564, 6.367457, 5.73238]]}}, {"cell": "Σ5(210) tilt boundary with one Mn", "site": "in place of one Ag, 0.0 Å from site 2, 11 neighbours at 2.79–2.98 Å and the next at 3.85, +4.4 µB", "energy_from_the_grain_eV": 0.02, "dft_version": "0.2.0", "k_mesh": [4, 4, 2], "energy_eV": -665441.0470852699, "stress_GPa": [[1.392, 0.0143, -0.0406], [0.0143, 1.2524, -0.0211], [-0.0406, -0.0211, -0.0465]], "total_site_moment_bohr_magnetons": 4.47, "start_made_by": "relaxation in the learned potential PET-OMat", "start_angstrom": {"symbols": ["Ag", "Ag", "Ag", "Ag", "Ag", "Ag", "Ag", "Ag", "Ag", "Ag", "Ag", "Ag", "Ag", "Ag", "Ag", "Ag", "Ag", "Ag", "Ag", "Ag", "Ag", "Ag", "Ag", "Ag", "Ag", "Ag", "Ag", "Ag", "Ag", "Ag", "Ag", "Ag", "Ag", "Ag", "Ag", "Ag", "Ag", "Ag", "Ag", "Ag", "Ag", "Ag", "Ag", "Ag", "Ag", "Ag", "Ag", "Ag", "Ag", "Ag", "Ag", "Ag", "Ag", "Ag", "Ag", "Ag", "Ag", "Mn", "Ag", "Ag", "Ag", "Ag", "Ag", "Ag", "Ag", "Ag", "Ag", "Ag", "Ag", "Ag", "Ag", "Ag", "Ag", "Ag", "Ag", "Ag", "Ag", "Ag", "Ag", "Ag", "Ag", "Ag", "Ag", "Ag", "Ag", "Ag", "Ag", "Ag"], "cell": [[8.2096, 0.0, 0.0], [0.0, 9.178612, 0.0], [-2.086607, -0.99435, 21.018016]], "positions": [[4.07839, 8.256644, 16.630955], [6.140984, 0.901326, 17.228588], [4.088325, 2.681244, 18.261428], [4.087103, -0.022448, 19.237895], [6.137993, 1.787883, 20.091403], [6.137704, -0.96766, 21.035268], [2.065895, 1.861232, 0.954324], [4.118765, 3.670952, 1.810389], [4.116086, 0.96414, 2.783579], [2.063092, 2.740372, 3.812775], [2.064042, -0.024545, 4.42273], [4.138615, 1.865719, 15.285971], [6.153709, 3.64599, 14.004771], [2.048422, 0.926285, 13.418193], [4.1015, 2.698423, 12.382157], [4.105455, 0.01825, 11.405462], [2.051215, 1.829218, 10.531749], [4.102682, 3.638033, 9.653594], [4.103997, 0.942764, 8.677709], [6.15796, 2.719867, 7.660244], [2.052497, -0.048149, 7.045218], [4.111375, 1.756128, 5.735384], [6.140003, 3.678256, 16.627064], [-0.01564, 5.495914, 17.244288], [6.140167, 7.275908, 18.268425], [6.139301, 4.565366, 19.236122], [-0.018784, 6.378474, 20.096716], [-0.019415, 3.620476, 21.031359], [4.118702, 6.448164, 0.953185], [6.171139, 8.258946, 1.811031], [6.170326, 5.551196, 2.781194], [4.11613, 7.328688, 3.811085], [4.116606, 4.565147, 4.421418], [6.146655, 6.493232, 15.324932], [-0.050286, 8.320991, 14.011742], [4.110499, 5.525952, 13.41599], [6.154684, 7.308228, 12.37198], [6.155277, 4.607585, 11.416456], [4.101301, 6.418256, 10.534682], [6.156983, 8.225397, 9.641581], [6.157046, 5.527632, 8.685342], [-0.001697, 7.307236, 7.658001], [4.105299, 4.542917, 7.045468], [6.16279, 6.344711, 5.736353], [-0.00678, 8.257279, 16.63143], [2.036465, 0.910428, 17.22381], [-0.018155, 2.680901, 18.262408], [-0.01888, -0.02244, 19.238768], [2.034094, 1.786509, 20.090851], [2.032898, -0.966509, 21.038081], [6.171481, 1.85991, 0.955163], [0.013628, 3.671739, 1.811421], [0.013765, 0.963671, 2.78255], [6.168951, 2.740503, 3.811962], [6.169079, -0.023865, 4.416676], [-0.052032, 1.864863, 15.287489], [2.050568, 3.701289, 14.009409], [6.152956, 0.931319, 13.318447], [-0.001914, 2.699006, 12.383231], [-0.004022, 0.018793, 11.405793], [6.155729, 1.826495, 10.537121], [0.000895, 3.638113, 9.654802], [0.000819, 0.943589, 8.677201], [2.053664, 2.717767, 7.656024], [6.157699, -0.04343, 7.038973], [0.006034, 1.757283, 5.735144], [2.034254, 3.666383, 16.629139], [4.086628, 5.49578, 17.245032], [2.03521, 7.275294, 18.275132], [2.033506, 4.564456, 19.236087], [4.086557, 6.377443, 20.09558], [4.085042, 3.620499, 21.030375], [0.014559, 6.447999, 0.952349], [2.065725, 8.259865, 1.813934], [2.065247, 5.55156, 2.782249], [0.011208, 7.328779, 3.810463], [0.0121, 4.566063, 4.421967], [2.042636, 6.483079, 15.319212], [4.148395, 8.320858, 14.011705], [-0.013931, 5.525278, 13.418207], [2.049545, 7.307597, 12.40553], [2.050888, 4.617327, 11.412499], [0.00162, 6.418099, 10.53566], [2.051108, 8.223954, 9.651938], [2.052175, 5.531934, 8.679635], [4.108194, 7.308039, 7.658363], [-0.000693, 4.541662, 7.045682], [2.058429, 6.345794, 5.73815]]}, "relaxed_by_dft_angstrom": {"symbols": ["Ag", "Ag", "Ag", "Ag", "Ag", "Ag", "Ag", "Ag", "Ag", "Ag", "Ag", "Ag", "Ag", "Ag", "Ag", "Ag", "Ag", "Ag", "Ag", "Ag", "Ag", "Ag", "Ag", "Ag", "Ag", "Ag", "Ag", "Ag", "Ag", "Ag", "Ag", "Ag", "Ag", "Ag", "Ag", "Ag", "Ag", "Ag", "Ag", "Ag", "Ag", "Ag", "Ag", "Ag", "Ag", "Ag", "Ag", "Ag", "Ag", "Ag", "Ag", "Ag", "Ag", "Ag", "Ag", "Ag", "Ag", "Mn", "Ag", "Ag", "Ag", "Ag", "Ag", "Ag", "Ag", "Ag", "Ag", "Ag", "Ag", "Ag", "Ag", "Ag", "Ag", "Ag", "Ag", "Ag", "Ag", "Ag", "Ag", "Ag", "Ag", "Ag", "Ag", "Ag", "Ag", "Ag", "Ag", "Ag"], "cell": [[8.2096, 0.0, 0.0], [0.0, 9.178612, 0.0], [-2.086607, -0.99435, 21.018016]], "positions": [[4.080059, 8.251392, 16.630942], [6.140351, 0.895168, 17.218345], [4.088428, 2.677351, 18.264281], [4.087416, -0.026052, 19.239574], [6.138057, 1.78556, 20.090324], [6.137653, -0.96868, 21.034048], [2.06588, 1.859999, 0.958667], [4.118271, 3.671555, 1.809937], [4.117483, 0.967714, 2.786069], [2.064239, 2.750039, 3.81984], [2.064996, -0.015869, 4.423193], [4.111035, 1.868968, 15.303588], [6.154008, 3.655975, 14.010376], [2.048921, 0.9299, 13.417095], [4.099243, 2.703759, 12.382478], [4.102239, 0.017276, 11.407205], [2.050858, 1.826875, 10.522851], [4.104334, 3.634706, 9.649129], [4.104654, 0.943639, 8.672646], [6.157875, 2.725114, 7.646759], [2.051912, -0.042235, 7.039712], [4.113158, 1.775269, 5.731836], [6.140462, 3.668224, 16.626293], [-0.017263, 5.486101, 17.235496], [6.139262, 7.270522, 18.265961], [6.138582, 4.562258, 19.237769], [-0.019611, 6.374787, 20.095194], [-0.020257, 3.619272, 21.03431], [4.118768, 6.44893, 0.958137], [6.171541, 8.261657, 1.811611], [6.170368, 5.556992, 2.785357], [4.116816, 7.339342, 3.818977], [4.117236, 4.571543, 4.42084], [6.147225, 6.475028, 15.323184], [-0.022255, 8.305282, 14.016939], [4.110858, 5.519896, 13.4168], [6.154312, 7.307731, 12.382085], [6.154627, 4.605406, 11.41235], [4.104944, 6.414166, 10.530648], [6.156487, 8.224266, 9.646855], [6.156852, 5.528738, 8.679659], [-0.001737, 7.313992, 7.64787], [4.108243, 4.549304, 7.037243], [6.164306, 6.362828, 5.731912], [-0.009502, 8.251448, 16.631455], [2.035572, 0.900731, 17.226772], [-0.019137, 2.676696, 18.263983], [-0.019723, -0.02612, 19.2404], [2.033753, 1.783231, 20.09205], [2.033136, -0.968671, 21.036526], [6.171858, 1.859456, 0.958227], [0.013827, 3.671769, 1.811215], [0.013355, 0.967431, 2.785132], [6.16957, 2.749986, 3.8182], [6.169383, -0.015941, 4.420935], [-0.026663, 1.86829, 15.302578], [2.049253, 3.706915, 14.014507], [6.153549, 0.923615, 13.36641], [-7e-05, 2.703336, 12.382386], [-0.002326, 0.017176, 11.406626], [6.155714, 1.82189, 10.541079], [-0.000702, 3.635093, 9.649503], [-0.000246, 0.944267, 8.672432], [2.053067, 2.725822, 7.6409], [6.157772, -0.03986, 7.037132], [0.00599, 1.773983, 5.731076], [2.035607, 3.661185, 16.631122], [4.08873, 5.486043, 17.234071], [2.034753, 7.267329, 18.272383], [2.033937, 4.560618, 19.241926], [4.086609, 6.374953, 20.094873], [4.086122, 3.619672, 21.03508], [0.014184, 6.448679, 0.957186], [2.065567, 8.26213, 1.812537], [2.065239, 5.556846, 2.785237], [0.012212, 7.339489, 3.819404], [0.012356, 4.57273, 4.421578], [2.040995, 6.461356, 15.320676], [4.121831, 8.306112, 14.01685], [-0.013464, 5.520087, 13.415836], [2.049979, 7.297823, 12.392191], [2.050143, 4.611467, 11.404349], [-0.002982, 6.41424, 10.530956], [2.051678, 8.21994, 9.650103], [2.05254, 5.530434, 8.67251], [4.107682, 7.314244, 7.645942], [-0.003079, 4.549179, 7.037616], [2.059327, 6.362509, 5.733502]]}}, {"cell": "Σ5(210) tilt boundary with one Mn", "site": "interstitial, 11 neighbours at 2.58–3.32 Å and the next at 4.10, +4.2 µB", "energy_from_the_grain_eV": 0.166, "dft_version": "0.2.0", "k_mesh": [4, 4, 2], "energy_eV": -673044.7980767519, "stress_GPa": [[0.4822, 0.0163, -0.0363], [0.0163, 0.2785, 0.0025], [-0.0363, 0.0025, -1.0996]], "total_site_moment_bohr_magnetons": 4.34, "start_made_by": "relaxation in the learned potential PET-OMat", "start_angstrom": {"symbols": ["Ag", "Ag", "Ag", "Ag", "Ag", "Ag", "Ag", "Ag", "Ag", "Ag", "Ag", "Ag", "Ag", "Ag", "Ag", "Ag", "Ag", "Ag", "Ag", "Ag", "Ag", "Ag", "Ag", "Ag", "Ag", "Ag", "Ag", "Ag", "Ag", "Ag", "Ag", "Ag", "Ag", "Ag", "Ag", "Ag", "Ag", "Ag", "Ag", "Ag", "Ag", "Ag", "Ag", "Ag", "Ag", "Ag", "Ag", "Ag", "Ag", "Ag", "Ag", "Ag", "Ag", "Ag", "Ag", "Ag", "Ag", "Ag", "Ag", "Ag", "Ag", "Ag", "Ag", "Ag", "Ag", "Ag", "Ag", "Ag", "Ag", "Ag", "Ag", "Ag", "Ag", "Ag", "Ag", "Ag", "Ag", "Ag", "Ag", "Ag", "Ag", "Ag", "Ag", "Ag", "Ag", "Ag", "Ag", "Ag", "Mn"], "cell": [[8.2096, 0.0, 0.0], [0.0, 9.178612, 0.0], [-2.086607, -0.99435, 21.018016]], "positions": [[4.223835, 8.219157, 16.661567], [6.144359, 0.937002, 17.316895], [4.110162, 2.704223, 18.334197], [4.114686, -0.035053, 19.288474], [6.142531, 1.791344, 20.151429], [6.143245, -0.968692, 21.076918], [2.069067, 1.874305, 0.992064], [4.121932, 3.695959, 1.863151], [4.117563, 0.982785, 2.785656], [2.069507, 2.770074, 3.840544], [2.069533, 0.00211, 4.421586], [4.058121, 1.802879, 15.316942], [6.155856, 3.692837, 14.015932], [2.049995, 0.978078, 13.063153], [4.122907, 2.741859, 12.318722], [4.132502, 0.012903, 11.351228], [2.051513, 1.862054, 10.395672], [4.10658, 3.651608, 9.615982], [4.11237, 0.953517, 8.630493], [6.159695, 2.73048, 7.610741], [2.053021, -0.046865, 7.038814], [4.116993, 1.764318, 5.717308], [6.142694, 3.647135, 16.635525], [-0.015115, 5.458402, 17.277296], [6.145588, 7.22641, 18.363464], [6.143673, 4.55103, 19.269628], [0.011471, 6.370712, 20.115442], [-0.015848, 3.641298, 21.076434], [4.122339, 6.459834, 0.975984], [6.167153, 8.273394, 1.812223], [6.174046, 5.583818, 2.803246], [4.119078, 7.360429, 3.825984], [4.1207, 4.605066, 4.43557], [6.148678, 6.385058, 15.325107], [-0.164229, 8.25984, 13.975506], [4.097682, 5.497568, 13.374633], [6.151909, 7.249034, 12.272387], [6.156358, 4.590595, 11.382535], [4.07552, 6.410842, 10.509863], [6.156067, 8.21956, 9.5982], [6.159323, 5.537305, 8.667995], [0.002822, 7.318279, 7.648837], [4.110989, 4.561193, 7.038909], [6.167625, 6.36918, 5.734717], [-0.143065, 8.221822, 16.658533], [2.038271, 0.938055, 17.554303], [-0.032757, 2.705427, 18.332738], [-0.038497, -0.034596, 19.286803], [2.038063, 1.819157, 20.209183], [2.036161, -0.961144, 21.032228], [6.177141, 1.873247, 0.994044], [0.017986, 3.691016, 1.836507], [0.020969, 0.987016, 2.795528], [6.170219, 2.7719, 3.833309], [6.172119, 0.004429, 4.400344], [0.030503, 1.803408, 15.316287], [2.048411, 3.621496, 14.001235], [6.15368, 0.989912, 13.312306], [-0.021846, 2.741658, 12.316115], [-0.031136, 0.012255, 11.351093], [6.156781, 1.835701, 10.461507], [-0.002454, 3.652739, 9.610278], [-0.006794, 0.951981, 8.631349], [2.053082, 2.735205, 7.582175], [6.157142, -0.0438, 7.010778], [0.003218, 1.762674, 5.718006], [2.039893, 3.59236, 16.645626], [4.095107, 5.457517, 17.279661], [2.039138, 7.279389, 18.209711], [2.03806, 4.565724, 19.244746], [4.064867, 6.370313, 20.112193], [4.090493, 3.641708, 21.077579], [0.018811, 6.465481, 0.97378], [2.077755, 8.275386, 1.821613], [2.068612, 5.581814, 2.802399], [0.015944, 7.360744, 3.820183], [0.016029, 4.597278, 4.420494], [2.045228, 6.201031, 15.332882], [4.259423, 8.262927, 13.97869], [-0.000472, 5.497901, 13.372898], [2.050583, 7.320019, 12.449235], [2.050434, 4.612971, 11.406402], [0.026316, 6.411919, 10.511859], [2.052217, 8.23008, 9.651091], [2.050883, 5.53558, 8.657826], [4.104865, 7.317119, 7.647045], [-0.005327, 4.562729, 7.027921], [2.057772, 6.366861, 5.734551], [2.044224, -0.291607, 15.296698]]}, "relaxed_by_dft_angstrom": {"symbols": ["Ag", "Ag", "Ag", "Ag", "Ag", "Ag", "Ag", "Ag", "Ag", "Ag", "Ag", "Ag", "Ag", "Ag", "Ag", "Ag", "Ag", "Ag", "Ag", "Ag", "Ag", "Ag", "Ag", "Ag", "Ag", "Ag", "Ag", "Ag", "Ag", "Ag", "Ag", "Ag", "Ag", "Ag", "Ag", "Ag", "Ag", "Ag", "Ag", "Ag", "Ag", "Ag", "Ag", "Ag", "Ag", "Ag", "Ag", "Ag", "Ag", "Ag", "Ag", "Ag", "Ag", "Ag", "Ag", "Ag", "Ag", "Ag", "Ag", "Ag", "Ag", "Ag", "Ag", "Ag", "Ag", "Ag", "Ag", "Ag", "Ag", "Ag", "Ag", "Ag", "Ag", "Ag", "Ag", "Ag", "Ag", "Ag", "Ag", "Ag", "Ag", "Ag", "Ag", "Ag", "Ag", "Ag", "Ag", "Ag", "Mn"], "cell": [[8.2096, 0.0, 0.0], [0.0, 9.178612, 0.0], [-2.086607, -0.99435, 21.018016]], "positions": [[4.244176, 8.215004, 16.664657], [6.143733, 0.940562, 17.326522], [4.108923, 2.702441, 18.337881], [4.118771, -0.036767, 19.295513], [6.141494, 1.790819, 20.160304], [6.14275, -0.968772, 21.08562], [2.068441, 1.876994, 1.003518], [4.121937, 3.696682, 1.865197], [4.117619, 0.987688, 2.791081], [2.06996, 2.780528, 3.85591], [2.069753, 0.007843, 4.42469], [4.084711, 1.801315, 15.315329], [6.154168, 3.68827, 14.017413], [2.052604, 0.971418, 13.047466], [4.122704, 2.743492, 12.308237], [4.137052, 0.011739, 11.344669], [2.051051, 1.861693, 10.384496], [4.102778, 3.653322, 9.608667], [4.111608, 0.958079, 8.621246], [6.159248, 2.740484, 7.595719], [2.053543, -0.041855, 7.034602], [4.119552, 1.779613, 5.714364], [6.144572, 3.643417, 16.634518], [-0.011985, 5.448536, 17.269188], [6.145002, 7.21533, 18.37575], [6.142814, 4.545351, 19.275214], [0.016527, 6.368437, 20.113675], [-0.014824, 3.641036, 21.082968], [4.122095, 6.458629, 0.979167], [6.164163, 8.274549, 1.814073], [6.174984, 5.588282, 2.808185], [4.119085, 7.370999, 3.832583], [4.11996, 4.614146, 4.436144], [6.148458, 6.35754, 15.32784], [-0.191417, 8.252498, 13.978094], [4.09519, 5.486772, 13.378897], [6.153055, 7.236389, 12.259054], [6.155938, 4.584069, 11.374699], [4.071828, 6.408809, 10.509365], [6.156842, 8.219128, 9.594899], [6.15848, 5.540501, 8.664923], [0.003807, 7.326677, 7.640767], [4.111015, 4.571051, 7.031613], [6.168542, 6.388037, 5.733831], [-0.162191, 8.21859, 16.663534], [2.036568, 0.927341, 17.565435], [-0.033201, 2.703868, 18.339092], [-0.044122, -0.035787, 19.295355], [2.037408, 1.817326, 20.213027], [2.035812, -0.959627, 21.033102], [6.176613, 1.875218, 1.004552], [0.017443, 3.693275, 1.842255], [0.02103, 0.992161, 2.804335], [6.170426, 2.782417, 3.847682], [6.171784, 0.009637, 4.404882], [0.003844, 1.801145, 15.315592], [2.050367, 3.599686, 14.005146], [6.154495, 0.99505, 13.296892], [-0.021321, 2.742884, 12.309408], [-0.034591, 0.012033, 11.346029], [6.157339, 1.836493, 10.44624], [0.001343, 3.654215, 9.606461], [-0.006219, 0.957168, 8.620705], [2.053878, 2.744844, 7.56401], [6.156565, -0.037184, 7.007668], [0.003559, 1.777698, 5.714584], [2.039103, 3.571008, 16.643387], [4.090998, 5.446671, 17.270915], [2.038478, 7.277817, 18.201578], [2.037368, 4.561912, 19.242586], [4.059304, 6.367568, 20.111584], [4.088023, 3.641217, 21.082719], [0.018496, 6.46798, 0.97674], [2.080441, 8.276657, 1.82211], [2.068137, 5.587201, 2.807452], [0.017013, 7.371588, 3.826655], [0.016467, 4.60646, 4.425807], [2.044702, 6.166784, 15.333658], [4.287189, 8.255783, 13.979326], [0.003819, 5.485527, 13.37815], [2.049692, 7.322532, 12.461579], [2.050575, 4.611778, 11.407635], [0.029957, 6.40959, 10.50985], [2.051887, 8.231944, 9.654934], [2.05149, 5.537943, 8.654289], [4.103416, 7.325554, 7.639994], [-0.004973, 4.57194, 7.025038], [2.058769, 6.385923, 5.734907], [2.044661, -0.302934, 15.291259]]}}, {"cell": "clean Σ9(221) tilt boundary", "dft_version": "0.2.0", "k_mesh": [4, 4, 2], "energy_eV": -729973.9654584253, "stress_GPa": [[0.9094, 0.0, -0.0], [0.0, -0.1898, 0.0012], [-0.0, 0.0012, -0.1653]], "total_site_moment_bohr_magnetons": 0.0, "start_made_by": "relaxation in the learned potential PET-OMat", "start_angstrom": {"symbols": ["Ag", "Ag", "Ag", "Ag", "Ag", "Ag", "Ag", "Ag", "Ag", "Ag", "Ag", "Ag", "Ag", "Ag", "Ag", "Ag", "Ag", "Ag", "Ag", "Ag", "Ag", "Ag", "Ag", "Ag", "Ag", "Ag", "Ag", "Ag", "Ag", "Ag", "Ag", "Ag", "Ag", "Ag", "Ag", "Ag", "Ag", "Ag", "Ag", "Ag", "Ag", "Ag", "Ag", "Ag", "Ag", "Ag", "Ag", "Ag", "Ag", "Ag", "Ag", "Ag", "Ag", "Ag", "Ag", "Ag", "Ag", "Ag", "Ag", "Ag", "Ag", "Ag", "Ag", "Ag", "Ag", "Ag", "Ag", "Ag", "Ag", "Ag", "Ag", "Ag", "Ag", "Ag", "Ag", "Ag", "Ag", "Ag", "Ag", "Ag", "Ag", "Ag", "Ag", "Ag", "Ag", "Ag", "Ag", "Ag", "Ag", "Ag", "Ag", "Ag", "Ag", "Ag", "Ag", "Ag"], "cell": [[8.707596, 0.0, -0.0], [-0.0, 8.707596, -0.0], [0.0, -0.87076, 22.539511]], "positions": [[0.721107, 5.164327, 16.982692], [2.172373, 0.85327, 18.207372], [0.721107, 3.188183, 18.85959], [2.172373, 5.669962, 19.395938], [0.721107, -0.659623, 20.12996], [2.172373, 1.745143, 20.911504], [0.721107, 4.210205, 21.51801], [2.172373, 6.636723, 22.15543], [0.721107, 1.18628, 0.41057], [2.172373, 3.612797, 1.04799], [0.721107, 6.07786, 1.654497], [2.172373, 8.482626, 2.43604], [0.721107, 2.153041, 3.170062], [2.172373, 4.634819, 3.706411], [0.721107, 6.969732, 4.358628], [2.172373, 2.658675, 5.583309], [2.172373, 7.520952, 16.382705], [0.721107, 1.277627, 15.784224], [2.172373, 3.648886, 15.05628], [0.721107, 6.07953, 14.312937], [2.172373, -0.187838, 13.683051], [0.721107, 2.218915, 13.018023], [2.172373, 4.634779, 12.289835], [0.721107, 7.057175, 11.613167], [2.172373, 0.765828, 10.952833], [0.721107, 3.188224, 10.276165], [2.172373, 5.604088, 9.547977], [0.721107, 8.010841, 8.882949], [2.172373, 1.743473, 8.253064], [0.721107, 4.174116, 7.50972], [2.172373, 6.545376, 6.781776], [0.721107, 0.302051, 6.183296], [3.623639, 5.164327, 16.982692], [5.074905, 0.85327, 18.207372], [3.623639, 3.188183, 18.85959], [5.074905, 5.669962, 19.395938], [3.623639, -0.659623, 20.12996], [5.074905, 1.745143, 20.911504], [3.623639, 4.210205, 21.51801], [5.074905, 6.636723, 22.15543], [3.623639, 1.18628, 0.41057], [5.074905, 3.612797, 1.04799], [3.623639, 6.07786, 1.654497], [5.074905, 8.482626, 2.43604], [3.623639, 2.153041, 3.170062], [5.074905, 4.634819, 3.706411], [3.623639, 6.969732, 4.358628], [5.074905, 2.658675, 5.583309], [5.074905, 7.520952, 16.382705], [3.623639, 1.277627, 15.784224], [5.074905, 3.648886, 15.05628], [3.623639, 6.07953, 14.312937], [5.074905, -0.187838, 13.683051], [3.623639, 2.218915, 13.018023], [5.074905, 4.634779, 12.289835], [3.623639, 7.057175, 11.613167], [5.074905, 0.765828, 10.952833], [3.623639, 3.188224, 10.276165], [5.074905, 5.604088, 9.547977], [3.623639, 8.010841, 8.882949], [5.074905, 1.743473, 8.253064], [3.623639, 4.174116, 7.50972], [5.074905, 6.545376, 6.781776], [3.623639, 0.302051, 6.183296], [6.526171, 5.164327, 16.982692], [7.977437, 0.85327, 18.207372], [6.526171, 3.188183, 18.85959], [7.977437, 5.669962, 19.395938], [6.526171, -0.659623, 20.12996], [7.977437, 1.745143, 20.911504], [6.526171, 4.210205, 21.51801], [7.977437, 6.636723, 22.15543], [6.526171, 1.18628, 0.41057], [7.977437, 3.612797, 1.04799], [6.526171, 6.07786, 1.654497], [7.977437, 8.482626, 2.43604], [6.526171, 2.153041, 3.170062], [7.977437, 4.634819, 3.706411], [6.526171, 6.969732, 4.358628], [7.977437, 2.658675, 5.583309], [7.977437, 7.520952, 16.382705], [6.526171, 1.277627, 15.784224], [7.977437, 3.648886, 15.05628], [6.526171, 6.07953, 14.312937], [7.977437, -0.187838, 13.683051], [6.526171, 2.218915, 13.018023], [7.977437, 4.634779, 12.289835], [6.526171, 7.057175, 11.613167], [7.977437, 0.765828, 10.952833], [6.526171, 3.188224, 10.276165], [7.977437, 5.604088, 9.547977], [6.526171, 8.010841, 8.882949], [7.977437, 1.743473, 8.253064], [6.526171, 4.174116, 7.50972], [7.977437, 6.545376, 6.781776], [6.526171, 0.302051, 6.183296]]}, "relaxed_by_dft_angstrom": {"symbols": ["Ag", "Ag", "Ag", "Ag", "Ag", "Ag", "Ag", "Ag", "Ag", "Ag", "Ag", "Ag", "Ag", "Ag", "Ag", "Ag", "Ag", "Ag", "Ag", "Ag", "Ag", "Ag", "Ag", "Ag", "Ag", "Ag", "Ag", "Ag", "Ag", "Ag", "Ag", "Ag", "Ag", "Ag", "Ag", "Ag", "Ag", "Ag", "Ag", "Ag", "Ag", "Ag", "Ag", "Ag", "Ag", "Ag", "Ag", "Ag", "Ag", "Ag", "Ag", "Ag", "Ag", "Ag", "Ag", "Ag", "Ag", "Ag", "Ag", "Ag", "Ag", "Ag", "Ag", "Ag", "Ag", "Ag", "Ag", "Ag", "Ag", "Ag", "Ag", "Ag", "Ag", "Ag", "Ag", "Ag", "Ag", "Ag", "Ag", "Ag", "Ag", "Ag", "Ag", "Ag", "Ag", "Ag", "Ag", "Ag", "Ag", "Ag", "Ag", "Ag", "Ag", "Ag", "Ag", "Ag"], "cell": [[8.707596, 0.0, 0.0], [0.0, 8.707596, 0.0], [0.0, -0.87076, 22.539511]], "positions": [[0.721107, 5.164327, 16.982692], [2.172373, 0.85327, 18.207372], [0.721107, 3.188183, 18.85959], [2.172373, 5.669962, 19.395938], [0.721107, -0.659623, 20.12996], [2.172373, 1.745143, 20.911504], [0.721107, 4.210205, 21.51801], [2.172373, 6.636723, 22.15543], [0.721107, 1.18628, 0.41057], [2.172373, 3.612797, 1.04799], [0.721107, 6.07786, 1.654497], [2.172373, 8.482626, 2.43604], [0.721107, 2.153041, 3.170062], [2.172373, 4.634819, 3.706411], [0.721107, 6.969732, 4.358628], [2.172373, 2.658675, 5.583309], [2.172373, 7.520952, 16.382705], [0.721107, 1.277627, 15.784224], [2.172373, 3.648886, 15.05628], [0.721107, 6.07953, 14.312937], [2.172373, -0.187838, 13.683051], [0.721107, 2.218915, 13.018023], [2.172373, 4.634779, 12.289835], [0.721107, 7.057175, 11.613167], [2.172373, 0.765828, 10.952833], [0.721107, 3.188224, 10.276165], [2.172373, 5.604088, 9.547977], [0.721107, 8.010841, 8.882949], [2.172373, 1.743473, 8.253064], [0.721107, 4.174116, 7.50972], [2.172373, 6.545376, 6.781776], [0.721107, 0.302051, 6.183296], [3.623639, 5.164327, 16.982692], [5.074905, 0.85327, 18.207372], [3.623639, 3.188183, 18.85959], [5.074905, 5.669962, 19.395938], [3.623639, -0.659623, 20.12996], [5.074905, 1.745143, 20.911504], [3.623639, 4.210205, 21.51801], [5.074905, 6.636723, 22.15543], [3.623639, 1.18628, 0.41057], [5.074905, 3.612797, 1.04799], [3.623639, 6.07786, 1.654497], [5.074905, 8.482626, 2.43604], [3.623639, 2.153041, 3.170062], [5.074905, 4.634819, 3.706411], [3.623639, 6.969732, 4.358628], [5.074905, 2.658675, 5.583309], [5.074905, 7.520952, 16.382705], [3.623639, 1.277627, 15.784224], [5.074905, 3.648886, 15.05628], [3.623639, 6.07953, 14.312937], [5.074905, -0.187838, 13.683051], [3.623639, 2.218915, 13.018023], [5.074905, 4.634779, 12.289835], [3.623639, 7.057175, 11.613167], [5.074905, 0.765828, 10.952833], [3.623639, 3.188224, 10.276165], [5.074905, 5.604088, 9.547977], [3.623639, 8.010841, 8.882949], [5.074905, 1.743473, 8.253064], [3.623639, 4.174116, 7.50972], [5.074905, 6.545376, 6.781776], [3.623639, 0.302051, 6.183296], [6.526171, 5.164327, 16.982692], [7.977437, 0.85327, 18.207372], [6.526171, 3.188183, 18.85959], [7.977437, 5.669962, 19.395938], [6.526171, -0.659623, 20.12996], [7.977437, 1.745143, 20.911504], [6.526171, 4.210205, 21.51801], [7.977437, 6.636723, 22.15543], [6.526171, 1.18628, 0.41057], [7.977437, 3.612797, 1.04799], [6.526171, 6.07786, 1.654497], [7.977437, 8.482626, 2.43604], [6.526171, 2.153041, 3.170062], [7.977437, 4.634819, 3.706411], [6.526171, 6.969732, 4.358628], [7.977437, 2.658675, 5.583309], [7.977437, 7.520952, 16.382705], [6.526171, 1.277627, 15.784224], [7.977437, 3.648886, 15.05628], [6.526171, 6.07953, 14.312937], [7.977437, -0.187838, 13.683051], [6.526171, 2.218915, 13.018023], [7.977437, 4.634779, 12.289835], [6.526171, 7.057175, 11.613167], [7.977437, 0.765828, 10.952833], [6.526171, 3.188224, 10.276165], [7.977437, 5.604088, 9.547977], [6.526171, 8.010841, 8.882949], [7.977437, 1.743473, 8.253064], [6.526171, 4.174116, 7.50972], [7.977437, 6.545376, 6.781776], [6.526171, 0.302051, 6.183296]]}}, {"cell": "Σ9(221) tilt boundary with one Mn", "site": "in place of one Ag, 0.0 Å from site 10, with like sites only 2.90 Å apart, 12 neighbours at 2.82–2.94 Å and the next at 4.07, +4.4 µB", "energy_from_the_grain_eV": 0.041, "dft_version": "0.2.0", "k_mesh": [4, 4, 2], "energy_eV": -726273.7539841117, "stress_GPa": [[0.9988, -0.0, -0.0], [-0.0, -0.164, 0.0219], [-0.0, 0.0219, 0.0256]], "total_site_moment_bohr_magnetons": 4.41, "start_made_by": "relaxation in the learned potential PET-OMat", "start_angstrom": {"symbols": ["Ag", "Ag", "Ag", "Ag", "Ag", "Ag", "Ag", "Ag", "Ag", "Ag", "Ag", "Ag", "Ag", "Ag", "Ag", "Ag", "Ag", "Ag", "Ag", "Ag", "Ag", "Ag", "Ag", "Ag", "Ag", "Ag", "Ag", "Ag", "Ag", "Ag", "Ag", "Ag", "Ag", "Ag", "Ag", "Ag", "Ag", "Ag", "Ag", "Ag", "Ag", "Ag", "Ag", "Ag", "Ag", "Ag", "Ag", "Ag", "Ag", "Ag", "Ag", "Ag", "Ag", "Ag", "Ag", "Ag", "Ag", "Ag", "Ag", "Ag", "Ag", "Ag", "Ag", "Ag", "Ag", "Ag", "Ag", "Ag", "Ag", "Ag", "Ag", "Ag", "Ag", "Mn", "Ag", "Ag", "Ag", "Ag", "Ag", "Ag", "Ag", "Ag", "Ag", "Ag", "Ag", "Ag", "Ag", "Ag", "Ag", "Ag", "Ag", "Ag", "Ag", "Ag", "Ag", "Ag"], "cell": [[8.707596, 0.0, 0.0], [0.0, 8.707596, 0.0], [0.0, -0.87076, 22.539511]], "positions": [[0.721317, 5.162792, 16.992598], [2.173013, 0.863776, 18.211993], [0.721281, 3.196948, 18.88029], [2.171702, 5.679339, 19.404923], [0.720897, -0.647571, 20.138656], [2.175261, 1.749585, 20.917836], [0.711684, 4.205936, 21.543215], [2.1716, 6.64353, 22.163423], [0.712558, 1.212155, 0.421809], [2.158013, 3.620438, 1.054332], [0.716499, 6.069334, 1.657041], [2.170433, 8.488967, 2.436175], [0.71496, 2.167111, 3.156149], [2.177466, 4.638828, 3.712947], [0.719169, 6.967635, 4.359177], [2.173514, 2.660834, 5.585741], [2.173489, 7.522824, 16.392215], [0.722231, 1.277453, 15.78737], [2.17326, 3.650607, 15.061346], [0.722444, 6.080629, 14.321669], [2.17356, -0.187322, 13.687828], [0.722064, 2.220202, 13.021096], [2.173368, 4.6368, 12.293615], [0.722067, 7.058809, 11.618288], [2.173263, 0.767278, 10.95586], [0.721237, 3.190144, 10.277827], [2.172797, 5.606753, 9.550534], [0.721802, 8.012937, 8.885815], [2.171899, 1.744552, 8.254393], [0.72166, 4.17627, 7.510092], [2.173326, 6.546995, 6.781138], [0.721839, 0.302652, 6.180778], [3.624583, 5.166284, 16.989074], [5.076153, 0.863776, 18.211993], [3.624583, 3.197146, 18.871047], [5.077464, 5.679339, 19.404923], [3.624583, -0.652636, 20.138241], [5.073905, 1.749585, 20.917836], [3.624583, 4.215528, 21.525618], [5.077567, 6.64353, 22.163423], [3.624583, 1.194781, 0.417966], [5.091153, 3.620438, 1.054332], [3.624583, 6.084734, 1.659031], [5.078734, 8.488967, 2.436175], [3.624583, 2.157146, 3.175268], [5.0717, 4.638828, 3.712947], [3.624583, 6.978113, 4.358628], [5.075653, 2.660834, 5.585741], [5.075677, 7.522824, 16.392215], [3.624583, 1.277637, 15.787049], [5.075906, 3.650607, 15.061346], [3.624583, 6.080963, 14.318995], [5.075607, -0.187322, 13.687828], [3.624583, 2.221114, 13.021264], [5.075798, 4.6368, 12.293615], [3.624583, 7.058632, 11.616315], [5.075903, 0.767278, 10.95586], [3.624583, 3.18989, 10.27731], [5.076369, 5.606753, 9.550534], [3.624583, 8.012871, 8.883135], [5.077268, 1.744552, 8.254393], [3.624583, 4.176523, 7.512816], [5.07584, 6.546995, 6.781138], [3.624583, 0.306761, 6.183662], [6.527849, 5.162792, 16.992598], [7.978381, 0.865809, 18.214306], [6.527886, 3.196948, 18.88029], [7.978381, 5.679478, 19.408625], [6.52827, -0.647571, 20.138656], [7.978381, 1.760735, 20.941775], [6.537482, 4.205936, 21.543215], [7.978381, 6.648384, 22.165525], [6.536608, 1.212155, 0.421809], [7.978381, 3.619921, 1.070693], [6.532667, 6.069334, 1.657041], [7.978381, 8.482541, 2.440982], [6.534206, 2.167111, 3.156149], [7.978381, 4.625898, 3.676764], [6.529997, 6.967635, 4.359177], [7.978381, 2.664325, 5.57754], [7.978381, 7.522879, 16.392154], [6.526935, 1.277453, 15.78737], [7.978381, 3.650495, 15.060186], [6.526722, 6.080629, 14.321669], [7.978381, -0.18718, 13.687657], [6.527102, 2.220202, 13.021096], [7.978381, 4.636962, 12.29406], [6.527099, 7.058809, 11.618288], [7.978381, 0.768365, 10.953769], [6.52793, 3.190144, 10.277827], [7.978381, 5.60618, 9.551321], [6.527364, 8.012937, 8.885815], [7.978381, 1.745537, 8.248522], [6.527507, 4.17627, 7.510092], [7.978381, 6.547931, 6.785159], [6.527328, 0.302652, 6.180778]]}, "relaxed_by_dft_angstrom": {"symbols": ["Ag", "Ag", "Ag", "Ag", "Ag", "Ag", "Ag", "Ag", "Ag", "Ag", "Ag", "Ag", "Ag", "Ag", "Ag", "Ag", "Ag", "Ag", "Ag", "Ag", "Ag", "Ag", "Ag", "Ag", "Ag", "Ag", "Ag", "Ag", "Ag", "Ag", "Ag", "Ag", "Ag", "Ag", "Ag", "Ag", "Ag", "Ag", "Ag", "Ag", "Ag", "Ag", "Ag", "Ag", "Ag", "Ag", "Ag", "Ag", "Ag", "Ag", "Ag", "Ag", "Ag", "Ag", "Ag", "Ag", "Ag", "Ag", "Ag", "Ag", "Ag", "Ag", "Ag", "Ag", "Ag", "Ag", "Ag", "Ag", "Ag", "Ag", "Ag", "Ag", "Ag", "Mn", "Ag", "Ag", "Ag", "Ag", "Ag", "Ag", "Ag", "Ag", "Ag", "Ag", "Ag", "Ag", "Ag", "Ag", "Ag", "Ag", "Ag", "Ag", "Ag", "Ag", "Ag", "Ag"], "cell": [[8.707596, 0.0, 0.0], [0.0, 8.707596, 0.0], [0.0, -0.87076, 22.539511]], "positions": [[0.722027, 5.165273, 16.988188], [2.174153, 0.862235, 18.216699], [0.721772, 3.198181, 18.861672], [2.172785, 5.691458, 19.396161], [0.72066, -0.655093, 20.130929], [2.17421, 1.75462, 20.914059], [0.714146, 4.210143, 21.530457], [2.171556, 6.641746, 22.166326], [0.715442, 1.20641, 0.415739], [2.160517, 3.61899, 1.057668], [0.71617, 6.067989, 1.659362], [2.171879, 8.492463, 2.445962], [0.716867, 2.154406, 3.166418], [2.175953, 4.637206, 3.722906], [0.719433, 6.968913, 4.358029], [2.17398, 2.660293, 5.587196], [2.173926, 7.525092, 16.404837], [0.722397, 1.281423, 15.793776], [2.173514, 3.645536, 15.07171], [0.722915, 6.085079, 14.323897], [2.173593, -0.184686, 13.693965], [0.722484, 2.222525, 13.021193], [2.173493, 4.635086, 12.300879], [0.721685, 7.059537, 11.619715], [2.173268, 0.766934, 10.955838], [0.721384, 3.191503, 10.274069], [2.172593, 5.604573, 9.554161], [0.722125, 8.011413, 8.881831], [2.172529, 1.741979, 8.252531], [0.72187, 4.181528, 7.501409], [2.173626, 6.544743, 6.778499], [0.722561, 0.302927, 6.171938], [3.624583, 5.167111, 16.986274], [5.075013, 0.862235, 18.216699], [3.624583, 3.199633, 18.857215], [5.076382, 5.691458, 19.396161], [3.624583, -0.655724, 20.133706], [5.074956, 1.75462, 20.914059], [3.624583, 4.219406, 21.51631], [5.07761, 6.641746, 22.166326], [3.624583, 1.191475, 0.412331], [5.08865, 3.61899, 1.057668], [3.624583, 6.081902, 1.660667], [5.077287, 8.492463, 2.445962], [3.624583, 2.149111, 3.177367], [5.073213, 4.637206, 3.722906], [3.624583, 6.974856, 4.35682], [5.075186, 2.660293, 5.587196], [5.07524, 7.525092, 16.404837], [3.624583, 1.282057, 15.792923], [5.075652, 3.645536, 15.07171], [3.624583, 6.085593, 14.321967], [5.075573, -0.184686, 13.693965], [3.624583, 2.222681, 13.019131], [5.075673, 4.635086, 12.300879], [3.624583, 7.059426, 11.61765], [5.075898, 0.766934, 10.955838], [3.624583, 3.191693, 10.272114], [5.076574, 5.604573, 9.554161], [3.624583, 8.010953, 8.878714], [5.076637, 1.741979, 8.252531], [3.624583, 4.182486, 7.503678], [5.07554, 6.544743, 6.778499], [3.624583, 0.305102, 6.171833], [6.527139, 5.165273, 16.988188], [7.978381, 0.862871, 18.216941], [6.527394, 3.198181, 18.861672], [7.978381, 5.685913, 19.398335], [6.528506, -0.655093, 20.130929], [7.978381, 1.761925, 20.929583], [6.53502, 4.210143, 21.530457], [7.978381, 6.647847, 22.166433], [6.533725, 1.20641, 0.415739], [7.978381, 3.614339, 1.065819], [6.532996, 6.067989, 1.659362], [7.978381, 8.489495, 2.447255], [6.532299, 2.154406, 3.166418], [7.978381, 4.624598, 3.69648], [6.529733, 6.968913, 4.358029], [7.978381, 2.662254, 5.583937], [7.978381, 7.524326, 16.403398], [6.526769, 1.281423, 15.793776], [7.978381, 3.644826, 15.071928], [6.526251, 6.085079, 14.323897], [7.978381, -0.184223, 13.694765], [6.526682, 2.222525, 13.021193], [7.978381, 4.635807, 12.303064], [6.527481, 7.059537, 11.619715], [7.978381, 0.768271, 10.956465], [6.527782, 3.191503, 10.274069], [7.978381, 5.603739, 9.554814], [6.527042, 8.011413, 8.881831], [7.978381, 1.741822, 8.25056], [6.527297, 4.181528, 7.501409], [7.978381, 6.545762, 6.782282], [6.526605, 0.302927, 6.171938]]}}, {"cell": "Σ9(221) tilt boundary with one Mn", "site": "in place of one Ag, 0.0 Å from site 3, with like sites only 2.90 Å apart, 10 neighbours at 2.71–2.92 Å and the next at 3.49, +4.4 µB", "energy_from_the_grain_eV": 0.086, "dft_version": "0.2.0", "k_mesh": [4, 4, 2], "energy_eV": -726273.7087084635, "stress_GPa": [[0.9881, -0.0, -0.0], [-0.0, -0.1504, 0.0372], [-0.0, 0.0372, 0.0206]], "total_site_moment_bohr_magnetons": 4.4, "start_made_by": "relaxation in the learned potential PET-OMat", "start_angstrom": {"symbols": ["Ag", "Ag", "Ag", "Ag", "Ag", "Ag", "Ag", "Ag", "Ag", "Ag", "Ag", "Ag", "Ag", "Ag", "Ag", "Ag", "Ag", "Ag", "Ag", "Ag", "Ag", "Ag", "Ag", "Ag", "Ag", "Ag", "Ag", "Ag", "Ag", "Ag", "Ag", "Ag", "Ag", "Ag", "Ag", "Ag", "Ag", "Ag", "Ag", "Ag", "Ag", "Ag", "Ag", "Ag", "Ag", "Ag", "Ag", "Ag", "Ag", "Ag", "Ag", "Ag", "Ag", "Ag", "Ag", "Ag", "Ag", "Ag", "Ag", "Ag", "Ag", "Ag", "Ag", "Mn", "Ag", "Ag", "Ag", "Ag", "Ag", "Ag", "Ag", "Ag", "Ag", "Ag", "Ag", "Ag", "Ag", "Ag", "Ag", "Ag", "Ag", "Ag", "Ag", "Ag", "Ag", "Ag", "Ag", "Ag", "Ag", "Ag", "Ag", "Ag", "Ag", "Ag", "Ag", "Ag"], "cell": [[8.707596, 0.0, 0.0], [0.0, 8.707596, 0.0], [0.0, -0.87076, 22.539511]], "positions": [[0.722286, 5.165813, 16.987199], [2.173922, 0.859816, 18.212139], [0.722155, 3.193804, 18.869343], [2.173206, 5.674665, 19.403905], [0.722423, -0.654352, 20.137477], [2.172681, 1.751452, 20.920674], [0.721039, 4.213338, 21.528693], [2.173255, 6.639964, 22.16713], [0.723474, 1.19163, 0.418032], [2.173951, 3.619858, 1.064309], [0.722102, 6.07648, 1.666645], [2.173085, 8.488066, 2.443342], [0.720664, 2.152365, 3.178766], [2.180124, 4.640309, 3.7328], [0.721948, 6.971796, 4.363724], [2.186023, 2.624188, 5.58465], [2.173829, 7.52397, 16.387203], [0.723114, 1.279684, 15.786156], [2.173335, 3.653336, 15.055343], [0.723009, 6.082713, 14.316044], [2.173827, -0.184355, 13.683831], [0.722449, 2.223505, 13.018342], [2.173827, 4.640216, 12.285479], [0.721928, 7.06135, 11.614356], [2.1735, 0.772142, 10.953959], [0.722639, 3.194546, 10.272443], [2.174501, 5.610596, 9.543102], [0.719324, 8.015563, 8.889874], [2.180573, 1.738682, 8.244283], [0.725298, 4.176821, 7.499868], [2.182635, 6.575599, 6.786816], [0.741567, 0.298747, 6.185524], [3.624583, 5.164545, 16.988487], [5.075244, 0.859816, 18.212139], [3.624583, 3.193867, 18.87228], [5.07596, 5.674665, 19.403905], [3.624583, -0.654598, 20.138781], [5.076485, 1.751452, 20.920674], [3.624583, 4.215936, 21.531322], [5.075912, 6.639964, 22.16713], [3.624583, 1.193544, 0.416549], [5.075215, 3.619858, 1.064309], [3.624583, 6.083219, 1.675861], [5.076081, 8.488066, 2.443342], [3.624583, 2.148287, 3.178278], [5.069042, 4.640309, 3.7328], [3.624583, 7.019564, 4.386068], [5.063143, 2.624188, 5.58465], [5.075337, 7.52397, 16.387203], [3.624583, 1.280221, 15.784668], [5.075832, 3.653336, 15.055343], [3.624583, 6.081355, 14.317061], [5.075339, -0.184355, 13.683831], [3.624583, 2.225107, 13.016134], [5.075339, 4.640216, 12.285479], [3.624583, 7.061176, 11.614718], [5.075666, 0.772142, 10.953959], [3.624583, 3.19501, 10.26697], [5.074665, 5.610596, 9.543102], [3.624583, 8.025618, 8.874553], [5.068593, 1.738682, 8.244283], [3.624583, 4.186159, 7.492626], [5.066531, 6.575599, 6.786816], [3.624583, 0.31221, 6.20787], [6.52688, 5.165813, 16.987199], [7.978381, 0.85964, 18.210465], [6.527011, 3.193804, 18.869343], [7.978381, 5.675114, 19.402877], [6.526743, -0.654352, 20.137477], [7.978381, 1.748635, 20.918215], [6.528127, 4.213338, 21.528693], [7.978381, 6.639708, 22.165035], [6.525692, 1.19163, 0.418032], [7.978381, 3.61192, 1.05885], [6.527064, 6.07648, 1.666645], [7.978381, 8.481087, 2.437827], [6.528502, 2.152365, 3.178766], [7.978381, 4.634986, 3.720946], [6.527219, 6.971796, 4.363724], [7.978381, 2.64868, 5.589081], [7.978381, 7.523059, 16.38735], [6.526052, 1.279684, 15.786156], [7.978381, 3.651702, 15.057972], [6.526157, 6.082713, 14.316044], [7.978381, -0.184491, 13.686701], [6.526717, 2.223505, 13.018342], [7.978381, 4.639331, 12.291458], [6.527238, 7.06135, 11.614356], [7.978381, 0.773147, 10.955586], [6.526527, 3.194546, 10.272443], [7.978381, 5.605861, 9.546301], [6.529842, 8.015563, 8.889874], [7.978381, 1.745188, 8.256039], [6.523868, 4.176821, 7.499868], [7.978381, 6.548778, 6.786962], [6.507599, 0.298747, 6.185524]]}, "relaxed_by_dft_angstrom": {"symbols": ["Ag", "Ag", "Ag", "Ag", "Ag", "Ag", "Ag", "Ag", "Ag", "Ag", "Ag", "Ag", "Ag", "Ag", "Ag", "Ag", "Ag", "Ag", "Ag", "Ag", "Ag", "Ag", "Ag", "Ag", "Ag", "Ag", "Ag", "Ag", "Ag", "Ag", "Ag", "Ag", "Ag", "Ag", "Ag", "Ag", "Ag", "Ag", "Ag", "Ag", "Ag", "Ag", "Ag", "Ag", "Ag", "Ag", "Ag", "Ag", "Ag", "Ag", "Ag", "Ag", "Ag", "Ag", "Ag", "Ag", "Ag", "Ag", "Ag", "Ag", "Ag", "Ag", "Ag", "Mn", "Ag", "Ag", "Ag", "Ag", "Ag", "Ag", "Ag", "Ag", "Ag", "Ag", "Ag", "Ag", "Ag", "Ag", "Ag", "Ag", "Ag", "Ag", "Ag", "Ag", "Ag", "Ag", "Ag", "Ag", "Ag", "Ag", "Ag", "Ag", "Ag", "Ag", "Ag", "Ag"], "cell": [[8.707596, 0.0, 0.0], [0.0, 8.707596, 0.0], [0.0, -0.87076, 22.539511]], "positions": [[0.721574, 5.169587, 16.987762], [2.173535, 0.856738, 18.218548], [0.722005, 3.19496, 18.854531], [2.172695, 5.685942, 19.397198], [0.72162, -0.659338, 20.1327], [2.172686, 1.754157, 20.914702], [0.721706, 4.21782, 21.518133], [2.172771, 6.641405, 22.169177], [0.722577, 1.191147, 0.412789], [2.17417, 3.618172, 1.059387], [0.72201, 6.077846, 1.665705], [2.1761, 8.491282, 2.45251], [0.719505, 2.149064, 3.175778], [2.174601, 4.633522, 3.723101], [0.725369, 6.97194, 4.361985], [2.177786, 2.645831, 5.586859], [2.173498, 7.527396, 16.399183], [0.722511, 1.285034, 15.794459], [2.17343, 3.64849, 15.071987], [0.722987, 6.086737, 14.321331], [2.173751, -0.182545, 13.691578], [0.722399, 2.225104, 13.020563], [2.174141, 4.63684, 12.2982], [0.721869, 7.061234, 11.617301], [2.17345, 0.769653, 10.955369], [0.723325, 3.194026, 10.272884], [2.175061, 5.605284, 9.552135], [0.721175, 8.010984, 8.884642], [2.180202, 1.732226, 8.241035], [0.723441, 4.179565, 7.50408], [2.179608, 6.563852, 6.782498], [0.731577, 0.301014, 6.178122], [3.624583, 5.17052, 16.989009], [5.075631, 0.856738, 18.218548], [3.624583, 3.194731, 18.854206], [5.076471, 5.685942, 19.397198], [3.624583, -0.659236, 20.133515], [5.07648, 1.754157, 20.914702], [3.624583, 4.219044, 21.515801], [5.076396, 6.641405, 22.169177], [3.624583, 1.193173, 0.412673], [5.074996, 3.618172, 1.059387], [3.624583, 6.079071, 1.665683], [5.073066, 8.491282, 2.45251], [3.624583, 2.142951, 3.183095], [5.074565, 4.633522, 3.723101], [3.624583, 6.976846, 4.373624], [5.07138, 2.645831, 5.586859], [5.075668, 7.527396, 16.399183], [3.624583, 1.2842, 15.79475], [5.075736, 3.64849, 15.071987], [3.624583, 6.084918, 14.322024], [5.075415, -0.182545, 13.691578], [3.624583, 2.225814, 13.020486], [5.075025, 4.63684, 12.2982], [3.624583, 7.06109, 11.616748], [5.075716, 0.769653, 10.955369], [3.624583, 3.18962, 10.267784], [5.074105, 5.605284, 9.552135], [3.624583, 8.020612, 8.866998], [5.068964, 1.732226, 8.241035], [3.624583, 4.188406, 7.497139], [5.069558, 6.563852, 6.782498], [3.624583, 0.312855, 6.154998], [6.527592, 5.169587, 16.987762], [7.978381, 0.857559, 18.216116], [6.527162, 3.19496, 18.854531], [7.978381, 5.684788, 19.398391], [6.527546, -0.659338, 20.1327], [7.978381, 1.753001, 20.913124], [6.52746, 4.21782, 21.518133], [7.978381, 6.641407, 22.169838], [6.526589, 1.191147, 0.412789], [7.978381, 3.616618, 1.058598], [6.527156, 6.077846, 1.665705], [7.978381, 8.488612, 2.448487], [6.529661, 2.149064, 3.175778], [7.978381, 4.637815, 3.727866], [6.523798, 6.97194, 4.361985], [7.978381, 2.656664, 5.589741], [7.978381, 7.526784, 16.399352], [6.526655, 1.285034, 15.794459], [7.978381, 3.647937, 15.071606], [6.526179, 6.086737, 14.321331], [7.978381, -0.182535, 13.693353], [6.526767, 2.225104, 13.020563], [7.978381, 4.638191, 12.301664], [6.527297, 7.061234, 11.617301], [7.978381, 0.770806, 10.95713], [6.525841, 3.194026, 10.272884], [7.978381, 5.604965, 9.552773], [6.527991, 8.010984, 8.884642], [7.978381, 1.743303, 8.258177], [6.525725, 4.179565, 7.50408], [7.978381, 6.537713, 6.779582], [6.51759, 0.301014, 6.178122]]}}, {"cell": "Σ9(221) tilt boundary with one Mn", "site": "in place of one Ag, 0.0 Å from site 7, with like sites only 2.90 Å apart, 11 neighbours at 2.82–2.92 Å and the next at 4.07, +4.4 µB", "energy_from_the_grain_eV": 0.091, "dft_version": "0.2.0", "k_mesh": [4, 4, 2], "energy_eV": -726273.7041948113, "stress_GPa": [[1.0154, -0.0, -0.0], [-0.0, -0.1594, 0.0383], [-0.0, 0.0383, 0.0307]], "total_site_moment_bohr_magnetons": 4.43, "start_made_by": "relaxation in the learned potential PET-OMat", "start_angstrom": {"symbols": ["Ag", "Ag", "Ag", "Ag", "Ag", "Ag", "Ag", "Ag", "Ag", "Ag", "Ag", "Ag", "Ag", "Ag", "Ag", "Ag", "Ag", "Ag", "Ag", "Ag", "Ag", "Ag", "Ag", "Ag", "Ag", "Ag", "Ag", "Ag", "Ag", "Mn", "Ag", "Ag", "Ag", "Ag", "Ag", "Ag", "Ag", "Ag", "Ag", "Ag", "Ag", "Ag", "Ag", "Ag", "Ag", "Ag", "Ag", "Ag", "Ag", "Ag", "Ag", "Ag", "Ag", "Ag", "Ag", "Ag", "Ag", "Ag", "Ag", "Ag", "Ag", "Ag", "Ag", "Ag", "Ag", "Ag", "Ag", "Ag", "Ag", "Ag", "Ag", "Ag", "Ag", "Ag", "Ag", "Ag", "Ag", "Ag", "Ag", "Ag", "Ag", "Ag", "Ag", "Ag", "Ag", "Ag", "Ag", "Ag", "Ag", "Ag", "Ag", "Ag", "Ag", "Ag", "Ag", "Ag"], "cell": [[8.707596, 0.0, 0.0], [0.0, 8.707596, 0.0], [0.0, -0.87076, 22.539511]], "positions": [[0.722051, 5.164302, 16.983902], [2.173037, 0.861374, 18.210175], [0.722051, 3.195435, 18.870987], [2.172686, 5.677104, 19.400448], [0.722051, -0.651346, 20.135784], [2.173114, 1.751258, 20.920737], [0.722051, 4.216646, 21.528386], [2.172837, 6.645891, 22.162102], [0.722051, 1.195932, 0.42274], [2.17408, 3.620082, 1.061377], [0.722051, 6.086861, 1.663261], [2.173155, 8.493271, 2.447298], [0.722051, 2.16058, 3.188621], [2.174096, 4.642173, 3.721499], [0.722051, 6.977381, 4.363175], [2.156782, 2.682594, 5.608407], [2.172936, 7.52375, 16.385423], [0.722051, 1.278513, 15.784036], [2.173293, 3.651103, 15.054307], [0.722051, 6.081386, 14.312701], [2.17318, -0.186719, 13.680746], [0.722051, 2.22135, 13.015346], [2.172609, 4.636594, 12.287424], [0.722051, 7.057574, 11.609583], [2.172913, 0.766187, 10.950927], [0.722051, 3.195806, 10.260253], [2.162912, 5.596484, 9.535279], [0.722051, 8.010943, 8.879619], [2.167475, 1.752571, 8.255586], [0.722051, 4.157734, 7.530443], [2.160677, 6.515317, 6.781436], [0.722051, 0.301768, 6.186517], [3.623545, 5.165097, 16.986127], [5.075849, 0.862273, 18.209513], [3.624442, 3.194895, 18.870612], [5.075849, 5.676815, 19.400816], [3.62491, -0.651975, 20.134372], [5.075849, 1.750698, 20.919922], [3.62388, 4.218219, 21.526832], [5.075849, 6.644777, 22.163065], [3.624413, 1.194301, 0.420095], [5.075849, 3.621165, 1.056577], [3.622296, 6.0866, 1.662886], [5.075849, 8.490006, 2.443645], [3.625852, 2.157876, 3.187105], [5.075849, 4.644104, 3.710134], [3.624753, 6.979223, 4.366688], [5.075849, 2.678539, 5.596956], [5.075849, 7.522225, 16.38836], [3.623988, 1.277845, 15.784364], [5.075849, 3.649935, 15.059183], [3.623748, 6.081261, 14.315148], [5.075849, -0.186923, 13.687256], [3.624851, 2.219943, 13.018047], [5.075849, 4.637954, 12.293312], [3.624748, 7.057734, 11.612261], [5.075849, 0.763148, 10.952529], [3.626105, 3.188455, 10.280849], [5.075849, 5.601491, 9.55072], [3.623525, 8.006244, 8.880136], [5.075849, 1.74289, 8.258096], [3.604498, 4.175634, 7.518751], [5.075849, 6.543044, 6.783708], [3.622775, 0.312203, 6.186378], [6.528153, 5.165097, 16.986127], [7.978661, 0.861374, 18.210175], [6.527256, 3.194895, 18.870612], [7.979013, 5.677104, 19.400448], [6.526788, -0.651975, 20.134372], [7.978584, 1.751258, 20.920737], [6.527819, 4.218219, 21.526832], [7.978861, 6.645891, 22.162102], [6.527286, 1.194301, 0.420095], [7.977619, 3.620082, 1.061377], [6.529402, 6.0866, 1.662886], [7.978544, 8.493271, 2.447298], [6.525846, 2.157876, 3.187105], [7.977602, 4.642173, 3.721499], [6.526946, 6.979223, 4.366688], [7.994916, 2.682594, 5.608407], [7.978762, 7.52375, 16.385423], [6.52771, 1.277845, 15.784364], [7.978405, 3.651103, 15.054307], [6.527951, 6.081261, 14.315148], [7.978519, -0.186719, 13.680746], [6.526847, 2.219943, 13.018047], [7.979089, 4.636594, 12.287424], [6.52695, 7.057734, 11.612261], [7.978785, 0.766187, 10.950927], [6.525593, 3.188455, 10.280849], [7.988786, 5.596484, 9.535279], [6.528173, 8.006244, 8.880136], [7.984224, 1.752571, 8.255586], [6.5472, 4.175634, 7.518751], [7.991022, 6.515317, 6.781436], [6.528923, 0.312203, 6.186378]]}, "relaxed_by_dft_angstrom": {"symbols": ["Ag", "Ag", "Ag", "Ag", "Ag", "Ag", "Ag", "Ag", "Ag", "Ag", "Ag", "Ag", "Ag", "Ag", "Ag", "Ag", "Ag", "Ag", "Ag", "Ag", "Ag", "Ag", "Ag", "Ag", "Ag", "Ag", "Ag", "Ag", "Ag", "Mn", "Ag", "Ag", "Ag", "Ag", "Ag", "Ag", "Ag", "Ag", "Ag", "Ag", "Ag", "Ag", "Ag", "Ag", "Ag", "Ag", "Ag", "Ag", "Ag", "Ag", "Ag", "Ag", "Ag", "Ag", "Ag", "Ag", "Ag", "Ag", "Ag", "Ag", "Ag", "Ag", "Ag", "Ag", "Ag", "Ag", "Ag", "Ag", "Ag", "Ag", "Ag", "Ag", "Ag", "Ag", "Ag", "Ag", "Ag", "Ag", "Ag", "Ag", "Ag", "Ag", "Ag", "Ag", "Ag", "Ag", "Ag", "Ag", "Ag", "Ag", "Ag", "Ag", "Ag", "Ag", "Ag", "Ag"], "cell": [[8.707596, 0.0, 0.0], [0.0, 8.707596, 0.0], [0.0, -0.87076, 22.539511]], "positions": [[0.722051, 5.165561, 16.985154], [2.173509, 0.86097, 18.216912], [0.722051, 3.197095, 18.856232], [2.17259, 5.688381, 19.395061], [0.722051, -0.655965, 20.131259], [2.173826, 1.756074, 20.914689], [0.722051, 4.219655, 21.517634], [2.173122, 6.643653, 22.166977], [0.722051, 1.194254, 0.411541], [2.174096, 3.61991, 1.060865], [0.722051, 6.081156, 1.664584], [2.173289, 8.494677, 2.449519], [0.722051, 2.150316, 3.178609], [2.173604, 4.637795, 3.728478], [0.722051, 6.973755, 4.360845], [2.162172, 2.66717, 5.596284], [2.173445, 7.524671, 16.403591], [0.722051, 1.279693, 15.793228], [2.173306, 3.644492, 15.0691], [0.722051, 6.085655, 14.321539], [2.173341, -0.185441, 13.691521], [0.722051, 2.222078, 13.018607], [2.17287, 4.634846, 12.299016], [0.722051, 7.055335, 11.615066], [2.171748, 0.767142, 10.954941], [0.722051, 3.199042, 10.259597], [2.166477, 5.59638, 9.540915], [0.722051, 8.013122, 8.880834], [2.168707, 1.750607, 8.252618], [0.722051, 4.171903, 7.503528], [2.166035, 6.526899, 6.78244], [0.722051, 0.298818, 6.175515], [3.624544, 5.166688, 16.98588], [5.075849, 0.860735, 18.216094], [3.625156, 3.197778, 18.857508], [5.075849, 5.688493, 19.395554], [3.624618, -0.657065, 20.130722], [5.075849, 1.755239, 20.914447], [3.624685, 4.221349, 21.518444], [5.075849, 6.64431, 22.167605], [3.624113, 1.193845, 0.411146], [5.075849, 3.619861, 1.058326], [3.623583, 6.082104, 1.665484], [5.075849, 8.492975, 2.447391], [3.62613, 2.149913, 3.179873], [5.075849, 4.641263, 3.721812], [3.623631, 6.976122, 4.362242], [5.075849, 2.668056, 5.589846], [5.075849, 7.524622, 16.402495], [3.624098, 1.280997, 15.793205], [5.075849, 3.64463, 15.069977], [3.623576, 6.084517, 14.321006], [5.075849, -0.183579, 13.695331], [3.624728, 2.222518, 13.018471], [5.075849, 4.637683, 12.300399], [3.624488, 7.060427, 11.616958], [5.075849, 0.766367, 10.954811], [3.625566, 3.190588, 10.275404], [5.075849, 5.601583, 9.553296], [3.624357, 8.008357, 8.880826], [5.075849, 1.73955, 8.253237], [3.609611, 4.179039, 7.503681], [5.075849, 6.541476, 6.781859], [3.624494, 0.30632, 6.17649], [6.527155, 5.166688, 16.98588], [7.978189, 0.86097, 18.216912], [6.526542, 3.197778, 18.857508], [7.979108, 5.688381, 19.395061], [6.52708, -0.657065, 20.130722], [7.977872, 1.756074, 20.914689], [6.527013, 4.221349, 21.518444], [7.978576, 6.643653, 22.166977], [6.527585, 1.193845, 0.411146], [7.977603, 3.61991, 1.060865], [6.528115, 6.082104, 1.665484], [7.978409, 8.494677, 2.449519], [6.525569, 2.149913, 3.179873], [7.978094, 4.637795, 3.728478], [6.528067, 6.976122, 4.362242], [7.989526, 2.66717, 5.596284], [7.978253, 7.524671, 16.403591], [6.5276, 1.280997, 15.793205], [7.978392, 3.644492, 15.0691], [6.528122, 6.084517, 14.321006], [7.978357, -0.185441, 13.691521], [6.52697, 2.222518, 13.018471], [7.978828, 4.634846, 12.299016], [6.52721, 7.060427, 11.616958], [7.97995, 0.767142, 10.954941], [6.526133, 3.190588, 10.275404], [7.985221, 5.59638, 9.540915], [6.527342, 8.008357, 8.880826], [7.982992, 1.750607, 8.252618], [6.542088, 4.179039, 7.503681], [7.985663, 6.526899, 6.78244], [6.527204, 0.30632, 6.17649]]}}, {"cell": "Σ9(221) tilt boundary with one Mn", "site": "interstitial, with like sites only 2.89 Å apart, 8 neighbours at 2.51–2.70 Å and the next at 3.55, +4.1 µB", "energy_from_the_grain_eV": 0.731, "dft_version": "0.2.0", "k_mesh": [4, 4, 2], "energy_eV": -733876.9290608225, "stress_GPa": [[0.3073, -0.0, -0.0], [-0.0, -1.1875, -0.0075], [-0.0, -0.0075, -1.428]], "total_site_moment_bohr_magnetons": 4.29, "start_made_by": "relaxation in the learned potential PET-OMat", "start_angstrom": {"symbols": ["Ag", "Ag", "Ag", "Ag", "Ag", "Ag", "Ag", "Ag", "Ag", "Ag", "Ag", "Ag", "Ag", "Ag", "Ag", "Ag", "Ag", "Ag", "Ag", "Ag", "Ag", "Ag", "Ag", "Ag", "Ag", "Ag", "Ag", "Ag", "Ag", "Ag", "Ag", "Ag", "Ag", "Ag", "Ag", "Ag", "Ag", "Ag", "Ag", "Ag", "Ag", "Ag", "Ag", "Ag", "Ag", "Ag", "Ag", "Ag", "Ag", "Ag", "Ag", "Ag", "Ag", "Ag", "Ag", "Ag", "Ag", "Ag", "Ag", "Ag", "Ag", "Ag", "Ag", "Ag", "Ag", "Ag", "Ag", "Ag", "Ag", "Ag", "Ag", "Ag", "Ag", "Ag", "Ag", "Ag", "Ag", "Ag", "Ag", "Ag", "Ag", "Ag", "Ag", "Ag", "Ag", "Ag", "Ag", "Ag", "Ag", "Ag", "Ag", "Ag", "Ag", "Ag", "Ag", "Ag", "Mn"], "cell": [[8.707596, 0.0, 0.0], [0.0, 8.707596, 0.0], [0.0, -0.87076, 22.539511]], "positions": [[0.74854, 5.195259, 17.002066], [2.136753, 0.897356, 18.204143], [0.81179, 3.251461, 19.081405], [2.190954, 5.718554, 19.424821], [0.742281, -0.661141, 20.209834], [2.189969, 1.730788, 20.980839], [0.721712, 4.245542, 21.636836], [2.187652, 6.65016, 22.197439], [0.723377, 1.195038, 0.462655], [2.177652, 3.619401, 1.095634], [0.722957, 6.099631, 1.712438], [2.17486, 8.491892, 2.474842], [0.724856, 2.158751, 3.201728], [2.173354, 4.640182, 3.740723], [0.726753, 6.974773, 4.379598], [2.179276, 2.658621, 5.595612], [2.196275, 7.522211, 16.399361], [0.73442, 1.180814, 15.674089], [2.13751, 3.61848, 15.071974], [0.748878, 6.119098, 14.281843], [2.196894, -0.212524, 13.648457], [0.743528, 2.186292, 12.926036], [2.165072, 4.622482, 12.289724], [0.736562, 7.066705, 11.565498], [2.187738, 0.753291, 10.924117], [0.730318, 3.185353, 10.229687], [2.171685, 5.595702, 9.538791], [0.72784, 8.014848, 8.852297], [2.179848, 1.740212, 8.246019], [0.724997, 4.177653, 7.486679], [2.175415, 6.543484, 6.784413], [0.723974, 0.311551, 6.172509], [3.624113, 5.141602, 16.993893], [5.111473, 0.897356, 18.204143], [3.624113, 3.192763, 18.90284], [5.057272, 5.718554, 19.424821], [3.624113, -0.622106, 20.125573], [5.058257, 1.730788, 20.980839], [3.624113, 4.217098, 21.546123], [5.060574, 6.65016, 22.197439], [3.624113, 1.183921, 0.460212], [5.070574, 3.619401, 1.095634], [3.624113, 6.081266, 1.685666], [5.073366, 8.491892, 2.474842], [3.624113, 2.157595, 3.196838], [5.074872, 4.640182, 3.740723], [3.624113, 6.969384, 4.374426], [5.06895, 2.658621, 5.595612], [5.051951, 7.522211, 16.399361], [3.624113, 1.269861, 15.782496], [5.110716, 3.61848, 15.071974], [3.624113, 6.037397, 14.325088], [5.051332, -0.212524, 13.648457], [3.624113, 2.218345, 13.023131], [5.083154, 4.622482, 12.289724], [3.624113, 7.025029, 11.603445], [5.060488, 0.753291, 10.924117], [3.624113, 3.187221, 10.281095], [5.076541, 5.595702, 9.538791], [3.624113, 7.997511, 8.873957], [5.068378, 1.740212, 8.246019], [3.624113, 4.174557, 7.515044], [5.072811, 6.543484, 6.784413], [3.624113, 0.30036, 6.181787], [6.499686, 5.195259, 17.002066], [7.977911, 0.69282, 18.290326], [6.436436, 3.251461, 19.081405], [7.977911, 5.701231, 19.429819], [6.505945, -0.661141, 20.209834], [7.977911, 1.744659, 20.971472], [6.526514, 4.245542, 21.636836], [7.977911, 6.657606, 22.213532], [6.524848, 1.195038, 0.462655], [7.977911, 3.615476, 1.107432], [6.525269, 6.099631, 1.712438], [7.977911, 8.500518, 2.483598], [6.52337, 2.158751, 3.201728], [7.977911, 4.64624, 3.745018], [6.521473, 6.974773, 4.379598], [7.977911, 2.659483, 5.587284], [7.977911, 7.499224, 16.325814], [6.513806, 1.180814, 15.674089], [7.977911, 3.773056, 14.672729], [6.499348, 6.119098, 14.281843], [7.977911, -0.208065, 13.59323], [6.504698, 2.186292, 12.926036], [7.977911, 4.697268, 12.122646], [6.511664, 7.066705, 11.565498], [7.977911, 0.760726, 10.892412], [6.517908, 3.185353, 10.229687], [7.977911, 5.623287, 9.474878], [6.520386, 8.014848, 8.852297], [7.977911, 1.746052, 8.229903], [6.523229, 4.177653, 7.486679], [7.977911, 6.550208, 6.764411], [6.524252, 0.311551, 6.172509], [7.977911, 2.959597, 17.035391]]}, "relaxed_by_dft_angstrom": {"symbols": ["Ag", "Ag", "Ag", "Ag", "Ag", "Ag", "Ag", "Ag", "Ag", "Ag", "Ag", "Ag", "Ag", "Ag", "Ag", "Ag", "Ag", "Ag", "Ag", "Ag", "Ag", "Ag", "Ag", "Ag", "Ag", "Ag", "Ag", "Ag", "Ag", "Ag", "Ag", "Ag", "Ag", "Ag", "Ag", "Ag", "Ag", "Ag", "Ag", "Ag", "Ag", "Ag", "Ag", "Ag", "Ag", "Ag", "Ag", "Ag", "Ag", "Ag", "Ag", "Ag", "Ag", "Ag", "Ag", "Ag", "Ag", "Ag", "Ag", "Ag", "Ag", "Ag", "Ag", "Ag", "Ag", "Ag", "Ag", "Ag", "Ag", "Ag", "Ag", "Ag", "Ag", "Ag", "Ag", "Ag", "Ag", "Ag", "Ag", "Ag", "Ag", "Ag", "Ag", "Ag", "Ag", "Ag", "Ag", "Ag", "Ag", "Ag", "Ag", "Ag", "Ag", "Ag", "Ag", "Ag", "Mn"], "cell": [[8.707596, 0.0, 0.0], [0.0, 8.707596, 0.0], [0.0, -0.87076, 22.539511]], "positions": [[0.755396, 5.191599, 17.002583], [2.13365, 0.900182, 18.206733], [0.822263, 3.263753, 19.091856], [2.19321, 5.734981, 19.421584], [0.745249, -0.663209, 20.21669], [2.189068, 1.732827, 20.985316], [0.720594, 4.25069, 21.642517], [2.187867, 6.650601, 22.209067], [0.721771, 1.195594, 0.464585], [2.178719, 3.620724, 1.106131], [0.722386, 6.096137, 1.721883], [2.174906, 8.496891, 2.487377], [0.725134, 2.151946, 3.206392], [2.174583, 4.637127, 3.757757], [0.727416, 6.970667, 4.379239], [2.179863, 2.650968, 5.595301], [2.197146, 7.523058, 16.411612], [0.74147, 1.170181, 15.665008], [2.140214, 3.616302, 15.073501], [0.75201, 6.126741, 14.281193], [2.199744, -0.212526, 13.643015], [0.741983, 2.192658, 12.922258], [2.165502, 4.624316, 12.289683], [0.735165, 7.068319, 11.557833], [2.187814, 0.7563, 10.919188], [0.72899, 3.189648, 10.218791], [2.171731, 5.594646, 9.533794], [0.727509, 8.014729, 8.84202], [2.179811, 1.736447, 8.238973], [0.725377, 4.181414, 7.469363], [2.175856, 6.539931, 6.778309], [0.724099, 0.308067, 6.157334], [3.624113, 5.138589, 16.993923], [5.114576, 0.900182, 18.206733], [3.624113, 3.195072, 18.899967], [5.055016, 5.734981, 19.421584], [3.624113, -0.618929, 20.128067], [5.059158, 1.732827, 20.985316], [3.624113, 4.220441, 21.541893], [5.060359, 6.650601, 22.209067], [3.624113, 1.183862, 0.461003], [5.069507, 3.620724, 1.106131], [3.624113, 6.076955, 1.690589], [5.07332, 8.496891, 2.487377], [3.624113, 2.147938, 3.201972], [5.073643, 4.637127, 3.757757], [3.624113, 6.965962, 4.371248], [5.068363, 2.650968, 5.595301], [5.05108, 7.523058, 16.411612], [3.624113, 1.269992, 15.783733], [5.108012, 3.616302, 15.073501], [3.624113, 6.041668, 14.326841], [5.048482, -0.212526, 13.643015], [3.624113, 2.222733, 13.01868], [5.082723, 4.624316, 12.289683], [3.624113, 7.026376, 11.597565], [5.060412, 0.7563, 10.919188], [3.624113, 3.189929, 10.270023], [5.076495, 5.594646, 9.533794], [3.624113, 7.996569, 8.865141], [5.068415, 1.736447, 8.238973], [3.624113, 4.177501, 7.499471], [5.07237, 6.539931, 6.778309], [3.624113, 0.296079, 6.166986], [6.49283, 5.191599, 17.002583], [7.977911, 0.660116, 18.29742], [6.425963, 3.263753, 19.091856], [7.977911, 5.717393, 19.418815], [6.502977, -0.663209, 20.21669], [7.977911, 1.750841, 20.968446], [6.527632, 4.25069, 21.642517], [7.977911, 6.658167, 22.22533], [6.526455, 1.195594, 0.464585], [7.977911, 3.615849, 1.117498], [6.52584, 6.096137, 1.721883], [7.977911, 8.505751, 2.49944], [6.523092, 2.151946, 3.206392], [7.977911, 4.643718, 3.762264], [6.52081, 6.970667, 4.379239], [7.977911, 2.65311, 5.586478], [7.977911, 7.491153, 16.329768], [6.506755, 1.170181, 15.665008], [7.977911, 3.782035, 14.680839], [6.496216, 6.126741, 14.281193], [7.977911, -0.206181, 13.589077], [6.506243, 2.192658, 12.922258], [7.977911, 4.698549, 12.125375], [6.513061, 7.068319, 11.557833], [7.977911, 0.76441, 10.88666], [6.519236, 3.189648, 10.218791], [7.977911, 5.620673, 9.470562], [6.520717, 8.014729, 8.84202], [7.977911, 1.742092, 8.221497], [6.522849, 4.181414, 7.469363], [7.977911, 6.545219, 6.757916], [6.524127, 0.308067, 6.157334], [7.977911, 2.937978, 17.047465]]}}, {"cell": "clean Σ5(100) twist boundary", "dft_version": "0.2.0", "k_mesh": [4, 4, 2], "energy_eV": -760389.0121489483, "stress_GPa": [[1.06, -0.0286, 0.0035], [-0.0286, 1.1029, 0.0017], [0.0035, 0.0017, 0.3469]], "total_site_moment_bohr_magnetons": 0.0, "start_made_by": "relaxation in the learned potential PET-OMat", "start_angstrom": {"symbols": ["Ag", "Ag", "Ag", "Ag", "Ag", "Ag", "Ag", "Ag", "Ag", "Ag", "Ag", "Ag", "Ag", "Ag", "Ag", "Ag", "Ag", "Ag", "Ag", "Ag", "Ag", "Ag", "Ag", "Ag", "Ag", "Ag", "Ag", "Ag", "Ag", "Ag", "Ag", "Ag", "Ag", "Ag", "Ag", "Ag", "Ag", "Ag", "Ag", "Ag", "Ag", "Ag", "Ag", "Ag", "Ag", "Ag", "Ag", "Ag", "Ag", "Ag", "Ag", "Ag", "Ag", "Ag", "Ag", "Ag", "Ag", "Ag", "Ag", "Ag", "Ag", "Ag", "Ag", "Ag", "Ag", "Ag", "Ag", "Ag", "Ag", "Ag", "Ag", "Ag", "Ag", "Ag", "Ag", "Ag", "Ag", "Ag", "Ag", "Ag", "Ag", "Ag", "Ag", "Ag", "Ag", "Ag", "Ag", "Ag", "Ag", "Ag", "Ag", "Ag", "Ag", "Ag", "Ag", "Ag", "Ag", "Ag", "Ag", "Ag"], "cell": [[8.707596, -2.902532, 0.0], [2.902532, 8.707596, 0.0], [2.322026, 1.161013, 21.199068]], "positions": [[11.021211, 4.079211, 16.88076], [5.206446, 4.1582, 17.155065], [5.296016, 6.994522, 17.153913], [2.237293, 1.16633, 17.154943], [11.03289, 1.100667, 17.155405], [12.455213, 5.500447, 19.139728], [6.668747, 5.534104, 19.210138], [9.589259, 2.657854, 19.149111], [3.795747, 2.606174, 19.139265], [3.732892, 5.552141, 19.139755], [-0.008127, 0.016319, 0.010571], [8.709951, 0.014754, 0.010355], [8.705249, 2.922838, 0.026208], [5.210651, 4.075877, 21.194002], [2.883923, 5.822948, 0.010787], [1.460686, 1.498269, 2.080482], [10.183007, 1.446574, 2.080454], [10.120153, 4.392542, 2.080945], [4.32664, 4.340861, 2.071099], [7.247153, 1.464612, 2.010072], [2.894688, 2.919504, 4.33945], [2.883009, 5.898048, 4.064805], [11.678606, 5.832385, 4.065267], [8.619883, 0.004194, 4.066297], [8.709453, 2.840515, 4.065145], [4.288993, 7.327638, 14.664679], [9.570921, -0.274099, 14.938984], [9.044216, 3.734495, 14.664339], [11.366513, 2.102775, 14.664801], [4.868726, 3.152712, 14.665831], [9.279566, 1.719918, 12.680479], [2.859581, 2.92118, 12.670633], [11.018485, 4.080808, 12.609606], [4.670999, 5.236505, 12.680016], [12.765568, 6.440314, 12.679989], [11.311748, 2.048092, 10.610105], [4.931215, 3.218429, 10.609889], [4.352328, 7.274881, 10.625742], [9.563571, -0.276166, 10.594468], [8.984685, 3.780286, 10.610321], [4.636334, 5.278797, 8.539731], [1.150331, 0.558401, 8.540221], [9.2449, 1.762211, 8.540194], [2.897414, 2.917907, 8.610604], [11.056318, 4.077535, 8.549577], [9.626907, -0.328923, 6.555531], [9.047174, 3.846004, 6.554378], [2.549387, 4.89594, 6.555409], [4.871683, 3.26422, 6.555871], [4.344979, 7.272814, 6.281226], [5.216147, 1.176679, 16.88076], [11.01151, 7.060732, 17.155065], [8.198548, 1.189458, 17.153913], [8.042357, 4.068862, 17.154943], [8.130358, 6.905731, 17.155405], [6.650149, 2.597915, 19.139728], [9.571279, -0.27096, 19.210138], [6.686728, 8.462918, 19.149111], [9.600811, 5.508705, 19.139265], [6.635424, -0.252923, 19.139755], [5.796937, 2.918851, 0.010571], [5.807419, 5.819818, 0.010355], [2.900185, 0.020306, 0.026208], [11.015715, 6.978409, 21.194002], [5.786455, 0.017884, 0.010787], [7.26575, 4.400801, 2.080482], [7.280476, 7.251638, 2.080454], [4.315089, 1.49001, 2.080945], [7.229172, -1.464203, 2.071099], [4.344621, 7.269675, 2.010072], [8.699752, 5.822036, 4.33945], [5.785541, 0.092984, 4.064805], [5.873543, 2.929853, 4.065267], [5.717351, 5.809258, 4.066297], [2.904389, -0.062016, 4.065145], [7.191525, 1.522574, 14.664679], [6.668389, 5.530965, 14.938984], [3.239152, 0.831964, 14.664339], [8.463981, 7.907839, 14.664801], [10.673789, 6.055243, 14.665831], [6.377034, 7.524982, 12.680479], [8.664645, 5.823712, 12.670633], [5.213421, 1.178276, 12.609606], [7.573531, -0.568559, 12.680016], [6.960504, 3.537782, 12.679989], [5.506684, -0.85444, 10.610105], [10.736278, 6.120961, 10.609889], [7.25486, 1.469817, 10.625742], [6.661039, 5.528898, 10.594468], [3.179621, 0.877754, 10.610321], [7.538866, -0.526266, 8.539731], [6.955395, 3.460933, 8.540221], [6.342368, 7.567275, 8.540194], [8.702478, 5.820439, 8.610604], [5.251254, 1.175003, 8.549577], [6.724375, 5.476141, 6.555531], [3.24211, 0.943472, 6.554378], [5.451919, -0.909124, 6.555409], [10.676747, 6.166752, 6.555871], [7.247511, 1.46775, 6.281226]]}, "relaxed_by_dft_angstrom": {"symbols": ["Ag", "Ag", "Ag", "Ag", "Ag", "Ag", "Ag", "Ag", "Ag", "Ag", "Ag", "Ag", "Ag", "Ag", "Ag", "Ag", "Ag", "Ag", "Ag", "Ag", "Ag", "Ag", "Ag", "Ag", "Ag", "Ag", "Ag", "Ag", "Ag", "Ag", "Ag", "Ag", "Ag", "Ag", "Ag", "Ag", "Ag", "Ag", "Ag", "Ag", "Ag", "Ag", "Ag", "Ag", "Ag", "Ag", "Ag", "Ag", "Ag", "Ag", "Ag", "Ag", "Ag", "Ag", "Ag", "Ag", "Ag", "Ag", "Ag", "Ag", "Ag", "Ag", "Ag", "Ag", "Ag", "Ag", "Ag", "Ag", "Ag", "Ag", "Ag", "Ag", "Ag", "Ag", "Ag", "Ag", "Ag", "Ag", "Ag", "Ag", "Ag", "Ag", "Ag", "Ag", "Ag", "Ag", "Ag", "Ag", "Ag", "Ag", "Ag", "Ag", "Ag", "Ag", "Ag", "Ag", "Ag", "Ag", "Ag", "Ag"], "cell": [[8.707596, -2.902532, 0.0], [2.902532, 8.707596, 0.0], [2.322026, 1.161013, 21.199068]], "positions": [[11.021211, 4.079211, 16.88076], [5.206446, 4.1582, 17.155065], [5.296016, 6.994522, 17.153913], [2.237293, 1.16633, 17.154943], [11.03289, 1.100667, 17.155405], [12.455213, 5.500447, 19.139728], [6.668747, 5.534104, 19.210138], [9.58926, 2.657854, 19.149111], [3.795747, 2.606173, 19.139265], [3.732892, 5.552141, 19.139755], [-0.008127, 0.016319, 0.010571], [8.709951, 0.014754, 0.010355], [8.705249, 2.922838, 0.026208], [5.210651, 4.075877, 21.194002], [2.883923, 5.822948, 0.010787], [1.460686, 1.498269, 2.080482], [10.183007, 1.446574, 2.080455], [10.120153, 4.392542, 2.080945], [4.32664, 4.340861, 2.071099], [7.247153, 1.464611, 2.010072], [2.894688, 2.919504, 4.33945], [2.883009, 5.898048, 4.064805], [11.678607, 5.832385, 4.065267], [8.619883, 0.004194, 4.066297], [8.709453, 2.840515, 4.065145], [4.288993, 7.327638, 14.664679], [9.570921, -0.274099, 14.938984], [9.044217, 3.734495, 14.664339], [11.366513, 2.102775, 14.664801], [4.868726, 3.152711, 14.665831], [9.279566, 1.719918, 12.680479], [2.859581, 2.92118, 12.670633], [11.018485, 4.080808, 12.609606], [4.670999, 5.236505, 12.680016], [12.765568, 6.440314, 12.679989], [11.311748, 2.048092, 10.610105], [4.931215, 3.218429, 10.609889], [4.352328, 7.274881, 10.625742], [9.563571, -0.276166, 10.594468], [8.984685, 3.780286, 10.610321], [4.636334, 5.278797, 8.539731], [1.150331, 0.558401, 8.540221], [9.2449, 1.762211, 8.540194], [2.897414, 2.917907, 8.610604], [11.056318, 4.077535, 8.549577], [9.626907, -0.328923, 6.555531], [9.047174, 3.846004, 6.554379], [2.549387, 4.89594, 6.555409], [4.871683, 3.26422, 6.555871], [4.344979, 7.272814, 6.281226], [5.216147, 1.176679, 16.88076], [11.01151, 7.060732, 17.155065], [8.198548, 1.189458, 17.153913], [8.042357, 4.068862, 17.154943], [8.130358, 6.905731, 17.155405], [6.650149, 2.597915, 19.139728], [9.571279, -0.27096, 19.210138], [6.686728, 8.462918, 19.149111], [9.600811, 5.508705, 19.139265], [6.635424, -0.252923, 19.139755], [5.796937, 2.918851, 0.010571], [5.807419, 5.819818, 0.010355], [2.900185, 0.020306, 0.026208], [11.015715, 6.978409, 21.194002], [5.786455, 0.017884, 0.010787], [7.26575, 4.400801, 2.080482], [7.280475, 7.251638, 2.080455], [4.315089, 1.49001, 2.080945], [7.229172, -1.464203, 2.071099], [4.344621, 7.269675, 2.010072], [8.699752, 5.822036, 4.33945], [5.785541, 0.092984, 4.064805], [5.873543, 2.929853, 4.065267], [5.717351, 5.809258, 4.066297], [2.904389, -0.062017, 4.065145], [7.191525, 1.522574, 14.664679], [6.668389, 5.530965, 14.938984], [3.239153, 0.831963, 14.664339], [8.463981, 7.907839, 14.664801], [10.67379, 6.055243, 14.665831], [6.377034, 7.524982, 12.680479], [8.664645, 5.823712, 12.670633], [5.213421, 1.178276, 12.609606], [7.573531, -0.568559, 12.680016], [6.960504, 3.537782, 12.679989], [5.506684, -0.85444, 10.610105], [10.736279, 6.120961, 10.609889], [7.25486, 1.469817, 10.625742], [6.661039, 5.528898, 10.594468], [3.179621, 0.877754, 10.610321], [7.538866, -0.526267, 8.539731], [6.955395, 3.460933, 8.540221], [6.342368, 7.567275, 8.540194], [8.702478, 5.820439, 8.610604], [5.251254, 1.175003, 8.549577], [6.724375, 5.476141, 6.555531], [3.24211, 0.943472, 6.554379], [5.451919, -0.909124, 6.555409], [10.676747, 6.166752, 6.555871], [7.247511, 1.46775, 6.281226]]}}, {"cell": "Σ5(100) twist boundary with one Mn", "site": "in place of one Ag, 0.0 Å from site 3, with like sites only 2.85 Å apart, 12 neighbours at 2.83–3.03 Å and the next at 4.05, +4.4 µB", "energy_from_the_grain_eV": -0.025, "dft_version": "0.2.0", "k_mesh": [4, 4, 2], "energy_eV": -756688.8687194535, "stress_GPa": [[1.1626, -0.0276, 0.0011], [-0.0276, 1.2053, -0.0008], [0.0011, -0.0008, 0.372]], "total_site_moment_bohr_magnetons": 4.42, "start_made_by": "relaxation in the learned potential PET-OMat", "start_angstrom": {"symbols": ["Ag", "Ag", "Ag", "Ag", "Ag", "Ag", "Ag", "Ag", "Ag", "Ag", "Ag", "Ag", "Ag", "Ag", "Ag", "Ag", "Ag", "Ag", "Ag", "Ag", "Ag", "Ag", "Ag", "Ag", "Ag", "Ag", "Ag", "Ag", "Ag", "Ag", "Ag", "Ag", "Ag", "Ag", "Ag", "Ag", "Ag", "Ag", "Ag", "Ag", "Ag", "Ag", "Ag", "Ag", "Ag", "Ag", "Ag", "Ag", "Ag", "Ag", "Ag", "Ag", "Ag", "Ag", "Ag", "Ag", "Ag", "Ag", "Ag", "Ag", "Ag", "Ag", "Ag", "Ag", "Ag", "Ag", "Ag", "Ag", "Ag", "Ag", "Ag", "Ag", "Ag", "Ag", "Ag", "Ag", "Ag", "Ag", "Ag", "Ag", "Ag", "Mn", "Ag", "Ag", "Ag", "Ag", "Ag", "Ag", "Ag", "Ag", "Ag", "Ag", "Ag", "Ag", "Ag", "Ag", "Ag", "Ag", "Ag", "Ag"], "cell": [[8.707596, -2.902532, 0.0], [2.902532, 8.707596, 0.0], [2.322026, 1.161013, 21.199068]], "positions": [[11.019475, 4.087046, 16.878181], [5.208496, 4.172011, 17.154991], [5.298424, 7.009945, 17.150821], [2.23991, 1.180952, 17.154467], [11.034661, 1.113222, 17.157172], [12.455981, 5.513628, 19.138715], [6.671035, 5.54785, 19.20922], [9.590308, 2.671755, 19.148386], [3.797978, 2.618914, 19.141965], [3.735388, 5.566124, 19.139013], [-0.006084, 0.027323, 0.012332], [8.711461, 0.027815, 0.011523], [8.707161, 2.935374, 0.028876], [5.213226, 4.088495, 21.195998], [2.885988, 5.835243, 0.011998], [1.462385, 1.510502, 2.084026], [10.185373, 1.458375, 2.085218], [10.12319, 4.403687, 2.086149], [4.327646, 4.352778, 2.076693], [7.247919, 1.475945, 2.014755], [2.896079, 2.925885, 4.348827], [2.882912, 5.908205, 4.07616], [11.680243, 5.845192, 4.072679], [8.622989, 0.016952, 4.074237], [8.70848, 2.852156, 4.06853], [4.284617, 7.318486, 14.6616], [9.569851, -0.277452, 14.938167], [9.02764, 3.750538, 14.649389], [11.351582, 2.103351, 14.662235], [4.863124, 3.151038, 14.670476], [9.275867, 1.710171, 12.684993], [2.859349, 2.914691, 12.676834], [11.003214, 4.087072, 12.614224], [4.664544, 5.230659, 12.685457], [12.770794, 6.43563, 12.687063], [11.306338, 2.045436, 10.62045], [4.933726, 3.218504, 10.61928], [4.353677, 7.269666, 10.637262], [9.562074, -0.286386, 10.602938], [8.977456, 3.786638, 10.631634], [4.636376, 5.276554, 8.551249], [1.152628, 0.549963, 8.551913], [9.242987, 1.754916, 8.550815], [2.897609, 2.913505, 8.623878], [11.054516, 4.070397, 8.561338], [9.627106, -0.340061, 6.564633], [9.046107, 3.840723, 6.564669], [2.546768, 4.890643, 6.564369], [4.87124, 3.26077, 6.568726], [4.34631, 7.271432, 6.290121], [5.219257, 1.186294, 16.878931], [11.012852, 7.069834, 17.148823], [8.202862, 1.203376, 17.150128], [8.046246, 4.084544, 17.151955], [8.132073, 6.921332, 17.152967], [6.654156, 2.611432, 19.138261], [9.57214, -0.259887, 19.209785], [6.689697, 8.475575, 19.148434], [9.602774, 5.522887, 19.1402], [6.638759, -0.240299, 19.137917], [5.798126, 2.931826, 0.013587], [5.80948, 5.832446, 0.012902], [2.903221, 0.032937, 0.02799], [11.017718, 6.991468, 21.198215], [5.788976, 0.030441, 0.011829], [7.266466, 4.412711, 2.084848], [7.282777, 7.265085, 2.08526], [4.317096, 1.501918, 2.086542], [7.232282, -1.451562, 2.076073], [4.345589, 7.281134, 2.014157], [8.701602, 5.830031, 4.345918], [5.786102, 0.103848, 4.074483], [5.874214, 2.942342, 4.074405], [5.719476, 5.82208, 4.071532], [2.903652, -0.050539, 4.071348], [7.185682, 1.515618, 14.660825], [6.686986, 5.537471, 14.922282], [3.244223, 0.813209, 14.6679], [8.468049, 7.880335, 14.645473], [10.660442, 6.048639, 14.655742], [6.395429, 7.501716, 12.686583], [8.667306, 5.812577, 12.683542], [5.211436, 1.177519, 12.613861], [7.565131, -0.58819, 12.680891], [6.967896, 3.553056, 12.689064], [5.51307, -0.872939, 10.634368], [10.723763, 6.109295, 10.629175], [7.254981, 1.466144, 10.635501], [6.675168, 5.529528, 10.617349], [3.18457, 0.869422, 10.619767], [7.5396, -0.534012, 8.550822], [6.955713, 3.459488, 8.5515], [6.346573, 7.561172, 8.550771], [8.701904, 5.816168, 8.618072], [5.254876, 1.169966, 8.562573], [6.723954, 5.471003, 6.561967], [3.246523, 0.939376, 6.566513], [5.454608, -0.912754, 6.563688], [10.677344, 6.157664, 6.567615], [7.249131, 1.467004, 6.290518]]}, "relaxed_by_dft_angstrom": {"symbols": ["Ag", "Ag", "Ag", "Ag", "Ag", "Ag", "Ag", "Ag", "Ag", "Ag", "Ag", "Ag", "Ag", "Ag", "Ag", "Ag", "Ag", "Ag", "Ag", "Ag", "Ag", "Ag", "Ag", "Ag", "Ag", "Ag", "Ag", "Ag", "Ag", "Ag", "Ag", "Ag", "Ag", "Ag", "Ag", "Ag", "Ag", "Ag", "Ag", "Ag", "Ag", "Ag", "Ag", "Ag", "Ag", "Ag", "Ag", "Ag", "Ag", "Ag", "Ag", "Ag", "Ag", "Ag", "Ag", "Ag", "Ag", "Ag", "Ag", "Ag", "Ag", "Ag", "Ag", "Ag", "Ag", "Ag", "Ag", "Ag", "Ag", "Ag", "Ag", "Ag", "Ag", "Ag", "Ag", "Ag", "Ag", "Ag", "Ag", "Ag", "Ag", "Mn", "Ag", "Ag", "Ag", "Ag", "Ag", "Ag", "Ag", "Ag", "Ag", "Ag", "Ag", "Ag", "Ag", "Ag", "Ag", "Ag", "Ag", "Ag"], "cell": [[8.707596, -2.902532, 0.0], [2.902532, 8.707596, 0.0], [2.322026, 1.161013, 21.199068]], "positions": [[11.021887, 4.088526, 16.874439], [5.206778, 4.170316, 17.154273], [5.294461, 7.012231, 17.154195], [2.240001, 1.181663, 17.158231], [11.034287, 1.118077, 17.159425], [12.45367, 5.517389, 19.141099], [6.668272, 5.546411, 19.214846], [9.591376, 2.670005, 19.154532], [3.795316, 2.619245, 19.143245], [3.7374, 5.565706, 19.14149], [-0.006905, 0.028077, 0.014577], [8.712047, 0.02545, 0.013446], [8.709504, 2.934652, 0.027032], [5.21055, 4.088642, 21.200472], [2.883964, 5.837032, 0.01414], [1.462969, 1.506587, 2.08338], [10.183129, 1.457411, 2.086012], [10.124382, 4.402943, 2.088508], [4.328306, 4.353126, 2.073166], [7.249319, 1.476123, 2.011403], [2.896553, 2.924156, 4.351913], [2.885814, 5.902141, 4.072633], [11.677975, 5.843019, 4.071616], [8.625338, 0.013425, 4.071768], [8.711281, 2.851867, 4.071537], [4.289512, 7.320614, 14.667367], [9.571064, -0.271661, 14.947699], [9.030563, 3.748968, 14.658992], [11.359003, 2.102034, 14.667396], [4.864432, 3.151691, 14.675745], [9.277567, 1.716423, 12.688717], [2.858778, 2.915679, 12.676425], [11.009964, 4.085521, 12.612771], [4.667481, 5.232164, 12.685513], [12.765967, 6.435305, 12.687484], [11.30899, 2.044853, 10.617655], [4.931244, 3.217671, 10.616726], [4.35461, 7.270767, 10.631685], [9.560918, -0.283932, 10.603023], [8.98205, 3.782129, 10.626655], [4.635958, 5.27311, 8.543919], [1.153716, 0.553855, 8.544921], [9.245623, 1.753287, 8.544708], [2.896161, 2.913006, 8.618919], [11.056166, 4.072468, 8.561271], [9.62522, -0.337329, 6.556033], [9.049853, 3.838548, 6.56102], [2.550274, 4.893695, 6.558258], [4.875451, 3.25697, 6.561645], [4.347478, 7.270706, 6.280052], [5.217057, 1.187379, 16.881533], [11.008256, 7.070113, 17.147205], [8.199937, 1.205991, 17.15459], [8.048664, 4.083438, 17.157228], [8.127961, 6.926, 17.15962], [6.651308, 2.614506, 19.143018], [9.569903, -0.259966, 19.215513], [6.687973, 8.474464, 19.156502], [9.601679, 5.522356, 19.140346], [6.640361, -0.240273, 19.141974], [5.798716, 2.931377, 0.014367], [5.810485, 5.829252, 0.013801], [2.903986, 0.032635, 0.027234], [11.016359, 6.990343, 21.202744], [5.786982, 0.032059, 0.01437], [7.269293, 4.407993, 2.084953], [7.280161, 7.262601, 2.085324], [4.318072, 1.501117, 2.087331], [7.230995, -1.451316, 2.073972], [4.347228, 7.280614, 2.01102], [8.702908, 5.827326, 4.351014], [5.786515, 0.097464, 4.072032], [5.871934, 2.939485, 4.071534], [5.723422, 5.817863, 4.071077], [2.904761, -0.049406, 4.069982], [7.188874, 1.515009, 14.668705], [6.678479, 5.534268, 14.936223], [3.237167, 0.821496, 14.67318], [8.463285, 7.883757, 14.655163], [10.665181, 6.055246, 14.658511], [6.392132, 7.505522, 12.689695], [8.672541, 5.81416, 12.668196], [5.210301, 1.175966, 12.6141], [7.563987, -0.577876, 12.682263], [6.966801, 3.54633, 12.690395], [5.50806, -0.869799, 10.629816], [10.726371, 6.115761, 10.625256], [7.254218, 1.467253, 10.631313], [6.671573, 5.524334, 10.616205], [3.181229, 0.868588, 10.617597], [7.537966, -0.53307, 8.546341], [6.956931, 3.458518, 8.548477], [6.345525, 7.558057, 8.547747], [8.701312, 5.815453, 8.618122], [5.250727, 1.170593, 8.559247], [6.722465, 5.470016, 6.557903], [3.247047, 0.93582, 6.559045], [5.455419, -0.910933, 6.559408], [10.681101, 6.157257, 6.563237], [7.248748, 1.466079, 6.281088]]}}, {"cell": "Σ5(100) twist boundary with one Mn", "site": "in place of one Ag, 0.1 Å from site 1, with like sites only 2.71 Å apart, 10 neighbours at 2.66–2.99 Å and the next at 3.71, +4.3 µB", "energy_from_the_grain_eV": 0.053, "dft_version": "0.2.0", "k_mesh": [4, 4, 2], "energy_eV": -756688.7903518135, "stress_GPa": [[1.1552, -0.0278, -0.0377], [-0.0278, 1.1921, -0.0009], [-0.0377, -0.0009, 0.4019]], "total_site_moment_bohr_magnetons": 4.39, "start_made_by": "relaxation in the learned potential PET-OMat", "start_angstrom": {"symbols": ["Ag", "Ag", "Ag", "Mn", "Ag", "Ag", "Ag", "Ag", "Ag", "Ag", "Ag", "Ag", "Ag", "Ag", "Ag", "Ag", "Ag", "Ag", "Ag", "Ag", "Ag", "Ag", "Ag", "Ag", "Ag", "Ag", "Ag", "Ag", "Ag", "Ag", "Ag", "Ag", "Ag", "Ag", "Ag", "Ag", "Ag", "Ag", "Ag", "Ag", "Ag", "Ag", "Ag", "Ag", "Ag", "Ag", "Ag", "Ag", "Ag", "Ag", "Ag", "Ag", "Ag", "Ag", "Ag", "Ag", "Ag", "Ag", "Ag", "Ag", "Ag", "Ag", "Ag", "Ag", "Ag", "Ag", "Ag", "Ag", "Ag", "Ag", "Ag", "Ag", "Ag", "Ag", "Ag", "Ag", "Ag", "Ag", "Ag", "Ag", "Ag", "Ag", "Ag", "Ag", "Ag", "Ag", "Ag", "Ag", "Ag", "Ag", "Ag", "Ag", "Ag", "Ag", "Ag", "Ag", "Ag", "Ag", "Ag", "Ag"], "cell": [[8.707596, -2.902532, 0.0], [2.902532, 8.707596, 0.0], [2.322026, 1.161013, 21.199068]], "positions": [[11.048273, 4.083277, 16.884424], [5.261417, 4.182649, 17.157796], [5.35521, 7.059897, 17.124164], [2.285908, 1.20168, 17.200198], [11.090757, 1.079927, 17.146931], [12.521183, 5.517741, 19.121317], [6.712663, 5.562356, 19.204399], [9.63727, 2.662502, 19.147003], [3.835836, 2.621554, 19.132626], [3.782279, 5.574261, 19.127477], [0.037369, 0.030642, 0.008463], [8.754228, 0.030317, 0.008146], [8.754085, 2.93312, 0.023582], [5.257003, 4.095822, 21.190235], [2.931408, 5.840681, 0.008694], [1.501908, 1.509039, 2.078161], [10.226861, 1.461699, 2.075946], [10.164694, 4.406722, 2.085427], [4.373562, 4.35469, 2.069517], [7.28219, 1.480679, 2.009146], [2.913106, 2.924871, 4.339597], [2.929127, 5.903862, 4.065742], [11.716314, 5.852215, 4.080049], [8.6575, 0.023755, 4.055144], [8.75551, 2.847266, 4.071293], [4.237272, 7.309715, 14.67246], [9.576703, -0.304001, 14.969778], [8.998052, 3.727145, 14.663215], [11.303435, 2.099802, 14.65987], [4.795698, 3.137851, 14.701479], [9.230649, 1.710714, 12.683874], [2.814974, 2.904554, 12.68646], [10.972631, 4.082003, 12.619317], [4.625425, 5.223019, 12.694588], [12.719695, 6.433263, 12.701657], [11.270094, 2.040884, 10.623488], [4.885748, 3.210026, 10.621308], [4.308372, 7.268428, 10.636661], [9.521283, -0.284663, 10.605762], [8.939788, 3.776048, 10.620646], [4.592882, 5.271131, 8.544432], [1.10826, 0.55184, 8.551016], [9.208066, 1.755536, 8.551118], [2.858505, 2.916353, 8.616541], [11.016972, 4.070121, 8.558488], [9.59053, -0.337008, 6.564148], [8.999031, 3.844173, 6.573494], [2.5028, 4.895638, 6.548108], [4.837021, 3.254928, 6.555401], [4.32902, 7.267501, 6.28662], [5.203208, 1.177247, 16.894396], [11.100201, 7.061796, 17.16356], [8.247302, 1.208169, 17.138138], [8.090161, 4.086879, 17.174139], [8.196239, 6.906971, 17.151144], [6.691884, 2.609239, 19.135011], [9.623001, -0.261695, 19.201702], [6.733349, 8.487218, 19.13508], [9.657759, 5.520301, 19.143903], [6.685745, -0.239732, 19.131533], [5.840496, 2.933332, 0.001748], [5.856373, 5.834945, 0.008408], [2.944886, 0.036827, 0.022389], [11.065644, 6.989296, 21.189954], [5.828544, 0.031539, 0.0084], [7.311612, 4.407855, 2.079032], [7.323992, 7.265562, 2.073498], [4.356691, 1.507653, 2.083712], [7.271306, -1.453023, 2.069343], [4.384353, 7.286684, 2.010572], [8.71984, 5.824599, 4.340431], [5.82615, 0.099545, 4.06503], [5.912585, 2.949662, 4.079785], [5.760492, 5.829362, 4.057301], [2.948239, -0.052758, 4.06646], [7.147567, 1.512551, 14.678704], [6.645065, 5.522424, 14.942871], [3.175142, 0.799914, 14.733981], [8.402013, 7.912522, 14.657226], [10.609442, 6.060349, 14.694999], [6.325804, 7.52209, 12.686515], [8.61983, 5.820133, 12.677355], [5.160149, 1.177518, 12.626163], [7.530253, -0.573716, 12.694665], [6.906811, 3.528537, 12.69739], [5.461851, -0.856881, 10.621854], [10.694441, 6.117514, 10.621217], [7.209564, 1.461798, 10.634305], [6.615832, 5.520436, 10.604613], [3.1349, 0.871981, 10.61861], [7.496358, -0.53334, 8.543022], [6.911225, 3.453049, 8.553243], [6.303716, 7.560788, 8.549147], [8.664189, 5.820806, 8.620357], [5.211297, 1.167385, 8.553237], [6.688375, 5.467055, 6.567788], [3.195326, 0.940724, 6.568572], [5.40713, -0.912257, 6.546813], [10.643011, 6.154458, 6.557851], [7.230147, 1.462473, 6.286942]]}, "relaxed_by_dft_angstrom": {"symbols": ["Ag", "Ag", "Ag", "Mn", "Ag", "Ag", "Ag", "Ag", "Ag", "Ag", "Ag", "Ag", "Ag", "Ag", "Ag", "Ag", "Ag", "Ag", "Ag", "Ag", "Ag", "Ag", "Ag", "Ag", "Ag", "Ag", "Ag", "Ag", "Ag", "Ag", "Ag", "Ag", "Ag", "Ag", "Ag", "Ag", "Ag", "Ag", "Ag", "Ag", "Ag", "Ag", "Ag", "Ag", "Ag", "Ag", "Ag", "Ag", "Ag", "Ag", "Ag", "Ag", "Ag", "Ag", "Ag", "Ag", "Ag", "Ag", "Ag", "Ag", "Ag", "Ag", "Ag", "Ag", "Ag", "Ag", "Ag", "Ag", "Ag", "Ag", "Ag", "Ag", "Ag", "Ag", "Ag", "Ag", "Ag", "Ag", "Ag", "Ag", "Ag", "Ag", "Ag", "Ag", "Ag", "Ag", "Ag", "Ag", "Ag", "Ag", "Ag", "Ag", "Ag", "Ag", "Ag", "Ag", "Ag", "Ag", "Ag", "Ag"], "cell": [[8.707596, -2.902532, 0.0], [2.902532, 8.707596, 0.0], [2.322026, 1.161013, 21.199068]], "positions": [[11.042261, 4.092797, 16.882447], [5.256649, 4.164393, 17.160018], [5.342929, 7.033013, 17.137349], [2.279816, 1.193375, 17.177809], [11.086527, 1.097907, 17.148058], [12.510025, 5.52185, 19.120394], [6.709872, 5.554929, 19.214004], [9.636338, 2.666992, 19.154257], [3.833701, 2.61657, 19.132386], [3.781369, 5.569695, 19.133132], [0.035775, 0.029675, 0.007991], [8.755871, 0.028629, 0.011164], [8.753588, 2.935876, 0.025329], [5.254925, 4.090674, 21.197313], [2.926605, 5.840282, 0.01114], [1.504346, 1.504491, 2.081235], [10.224853, 1.45995, 2.079967], [10.165408, 4.406955, 2.088419], [4.370701, 4.353887, 2.071656], [7.285965, 1.481926, 2.012804], [2.913668, 2.921585, 4.349369], [2.928301, 5.899501, 4.067394], [11.71357, 5.850612, 4.082449], [8.662472, 0.020124, 4.058568], [8.756739, 2.850367, 4.074328], [4.24956, 7.322087, 14.680335], [9.569777, -0.291054, 14.961823], [8.998002, 3.72815, 14.665717], [11.309535, 2.105292, 14.657721], [4.802936, 3.144474, 14.696164], [9.232684, 1.713976, 12.682768], [2.81723, 2.909387, 12.675594], [10.977174, 4.083556, 12.615479], [4.626295, 5.230058, 12.692457], [12.718792, 6.432216, 12.693387], [11.269307, 2.042651, 10.620011], [4.885797, 3.214097, 10.617362], [4.309931, 7.267814, 10.630079], [9.519536, -0.285032, 10.604775], [8.941555, 3.773723, 10.617479], [4.593139, 5.269265, 8.540496], [1.110145, 0.552187, 8.548986], [9.208455, 1.752431, 8.548346], [2.857142, 2.91581, 8.618479], [11.015912, 4.07016, 8.557887], [9.588197, -0.337152, 6.563332], [9.002501, 3.840674, 6.570769], [2.507621, 4.896607, 6.546978], [4.841874, 3.250255, 6.556285], [4.330568, 7.265922, 6.281264], [5.218305, 1.17366, 16.88633], [11.074423, 7.075649, 17.159152], [8.247066, 1.215344, 17.138852], [8.088026, 4.088335, 17.173197], [8.183947, 6.912849, 17.153239], [6.693842, 2.6097, 19.140911], [9.619303, -0.259199, 19.20379], [6.727346, 8.481462, 19.140864], [9.650494, 5.525035, 19.145768], [6.682209, -0.23735, 19.137214], [5.839857, 2.932837, 0.010933], [5.853687, 5.832816, 0.013982], [2.945995, 0.034449, 0.024495], [11.062055, 6.991872, 21.19565], [5.82945, 0.034232, 0.013633], [7.311148, 4.406675, 2.083836], [7.322365, 7.264863, 2.079267], [4.358781, 1.504961, 2.091885], [7.273429, -1.451709, 2.068963], [4.383827, 7.286809, 2.010892], [8.719687, 5.823771, 4.347861], [5.830603, 0.094296, 4.068409], [5.9099, 2.948859, 4.083271], [5.760892, 5.825068, 4.059384], [2.950628, -0.053197, 4.072753], [7.154396, 1.510838, 14.678952], [6.644759, 5.521978, 14.947568], [3.182581, 0.817774, 14.703631], [8.405442, 7.908216, 14.658168], [10.616019, 6.062601, 14.691677], [6.329285, 7.521103, 12.685013], [8.622645, 5.816663, 12.674283], [5.167882, 1.178413, 12.618102], [7.529385, -0.571413, 12.690225], [6.907981, 3.527518, 12.694621], [5.463122, -0.859035, 10.620865], [10.692889, 6.1182, 10.61703], [7.211685, 1.464343, 10.629], [6.616547, 5.518794, 10.604558], [3.136934, 0.869351, 10.617364], [7.495251, -0.534525, 8.540333], [6.914179, 3.454714, 8.55033], [6.306001, 7.556062, 8.547185], [8.66243, 5.819748, 8.619738], [5.210871, 1.167663, 8.555833], [6.686695, 5.465697, 6.562828], [3.197304, 0.937326, 6.568898], [5.409806, -0.910275, 6.546494], [10.647514, 6.152477, 6.556779], [7.233252, 1.462083, 6.28056]]}}, {"cell": "Σ5(100) twist boundary with one Mn", "site": "in place of one Ag, 0.0 Å from site 2, 12 neighbours at 2.97–3.01 Å and the next at 4.04, +4.5 µB", "energy_from_the_grain_eV": 0.086, "dft_version": "0.2.0", "k_mesh": [4, 4, 2], "energy_eV": -756688.7576529717, "stress_GPa": [[1.0901, -0.0262, -0.0003], [-0.0262, 1.1276, 0.0018], [-0.0003, 0.0018, 0.3454]], "total_site_moment_bohr_magnetons": 4.56, "start_made_by": "relaxation in the learned potential PET-OMat", "start_angstrom": {"symbols": ["Ag", "Ag", "Ag", "Ag", "Ag", "Ag", "Ag", "Ag", "Ag", "Ag", "Ag", "Ag", "Ag", "Ag", "Ag", "Ag", "Ag", "Ag", "Ag", "Ag", "Ag", "Ag", "Ag", "Ag", "Ag", "Ag", "Ag", "Ag", "Ag", "Ag", "Ag", "Ag", "Ag", "Ag", "Ag", "Ag", "Ag", "Ag", "Ag", "Ag", "Ag", "Ag", "Ag", "Ag", "Ag", "Ag", "Ag", "Ag", "Ag", "Ag", "Mn", "Ag", "Ag", "Ag", "Ag", "Ag", "Ag", "Ag", "Ag", "Ag", "Ag", "Ag", "Ag", "Ag", "Ag", "Ag", "Ag", "Ag", "Ag", "Ag", "Ag", "Ag", "Ag", "Ag", "Ag", "Ag", "Ag", "Ag", "Ag", "Ag", "Ag", "Ag", "Ag", "Ag", "Ag", "Ag", "Ag", "Ag", "Ag", "Ag", "Ag", "Ag", "Ag", "Ag", "Ag", "Ag", "Ag", "Ag", "Ag", "Ag"], "cell": [[8.707596, -2.902532, 0.0], [2.902532, 8.707596, 0.0], [2.322026, 1.161013, 21.199068]], "positions": [[11.023358, 4.086612, 16.88559], [5.210815, 4.155782, 17.159995], [5.299819, 7.010278, 17.153206], [2.257785, 1.185162, 17.165455], [11.033924, 1.114364, 17.161241], [12.458663, 5.513415, 19.139957], [6.669627, 5.546921, 19.212834], [9.591075, 2.670276, 19.151791], [3.803939, 2.613991, 19.134966], [3.736419, 5.56602, 19.139837], [-0.005544, 0.027476, 0.01149], [8.711535, 0.027184, 0.01083], [8.707922, 2.935321, 0.028129], [5.212226, 4.088133, 21.195545], [2.886567, 5.834766, 0.011088], [1.462042, 1.509815, 2.08022], [10.184423, 1.457521, 2.082397], [10.124081, 4.40309, 2.083269], [4.328284, 4.352943, 2.073058], [7.246592, 1.477529, 2.012182], [2.896147, 2.925753, 4.342508], [2.882765, 5.907647, 4.071479], [11.680478, 5.845013, 4.069462], [8.621241, 0.016088, 4.068096], [8.70828, 2.851827, 4.064714], [4.285218, 7.323746, 14.666532], [9.571039, -0.274998, 14.949969], [9.043267, 3.721262, 14.672667], [11.36959, 2.098086, 14.667503], [4.865967, 3.138841, 14.68476], [9.280154, 1.713097, 12.685938], [2.859332, 2.915467, 12.679897], [11.01589, 4.076232, 12.616038], [4.672994, 5.231971, 12.686284], [12.762941, 6.43752, 12.688202], [11.313811, 2.043291, 10.616666], [4.93098, 3.212832, 10.618059], [4.351613, 7.272184, 10.632507], [9.562633, -0.281381, 10.601928], [8.983998, 3.773193, 10.616505], [4.637719, 5.273958, 8.545082], [1.149817, 0.554278, 8.546503], [9.245383, 1.755298, 8.545452], [2.896279, 2.913083, 8.616915], [11.056205, 4.071419, 8.556816], [9.625931, -0.335632, 6.557417], [9.047686, 3.840555, 6.559508], [2.551035, 4.891441, 6.55954], [4.871029, 3.255712, 6.564229], [4.345601, 7.271765, 6.285395], [5.218893, 1.185361, 16.894034], [11.014757, 7.070851, 17.155209], [8.187218, 1.200167, 17.160114], [8.046689, 4.083699, 17.160438], [8.129941, 6.933091, 17.166292], [6.645825, 2.605591, 19.132403], [9.572555, -0.259123, 19.213554], [6.695657, 8.480248, 19.143253], [9.604783, 5.521505, 19.141358], [6.634923, -0.234479, 19.132743], [5.798154, 2.932286, 0.010703], [5.810482, 5.832548, 0.010551], [2.902592, 0.032332, 0.028294], [11.018974, 6.990969, 21.195499], [5.788638, 0.031646, 0.011474], [7.267674, 4.414293, 2.081836], [7.282776, 7.264909, 2.080474], [4.317399, 1.502392, 2.082034], [7.231098, -1.45213, 2.072868], [4.345361, 7.280599, 2.011088], [8.701468, 5.830344, 4.341615], [5.785139, 0.104195, 4.071173], [5.874266, 2.94388, 4.070043], [5.718967, 5.822906, 4.067781], [2.904184, -0.05049, 4.065693], [7.181182, 1.515661, 14.679167], [6.669155, 5.530097, 14.949962], [3.245017, 0.822205, 14.683593], [8.462879, 7.911513, 14.679587], [10.666931, 6.050151, 14.673172], [6.375792, 7.521135, 12.688371], [8.661728, 5.816674, 12.678814], [5.211303, 1.173808, 12.618797], [7.572173, -0.573982, 12.688576], [6.959827, 3.532318, 12.690461], [5.506206, -0.85921, 10.618955], [10.732834, 6.115843, 10.616253], [7.254225, 1.464825, 10.63452], [6.661022, 5.523874, 10.601979], [3.17933, 0.873142, 10.618797], [7.538658, -0.531295, 8.545299], [6.955879, 3.455943, 8.546442], [6.342979, 7.561251, 8.545661], [8.700397, 5.815556, 8.615877], [5.251455, 1.168812, 8.557312], [6.724078, 5.468599, 6.556479], [3.241104, 0.93849, 6.561384], [5.45236, -0.913176, 6.559546], [10.675801, 6.159128, 6.562984], [7.248772, 1.466897, 6.28536]]}, "relaxed_by_dft_angstrom": {"symbols": ["Ag", "Ag", "Ag", "Ag", "Ag", "Ag", "Ag", "Ag", "Ag", "Ag", "Ag", "Ag", "Ag", "Ag", "Ag", "Ag", "Ag", "Ag", "Ag", "Ag", "Ag", "Ag", "Ag", "Ag", "Ag", "Ag", "Ag", "Ag", "Ag", "Ag", "Ag", "Ag", "Ag", "Ag", "Ag", "Ag", "Ag", "Ag", "Ag", "Ag", "Ag", "Ag", "Ag", "Ag", "Ag", "Ag", "Ag", "Ag", "Ag", "Ag", "Mn", "Ag", "Ag", "Ag", "Ag", "Ag", "Ag", "Ag", "Ag", "Ag", "Ag", "Ag", "Ag", "Ag", "Ag", "Ag", "Ag", "Ag", "Ag", "Ag", "Ag", "Ag", "Ag", "Ag", "Ag", "Ag", "Ag", "Ag", "Ag", "Ag", "Ag", "Ag", "Ag", "Ag", "Ag", "Ag", "Ag", "Ag", "Ag", "Ag", "Ag", "Ag", "Ag", "Ag", "Ag", "Ag", "Ag", "Ag", "Ag", "Ag"], "cell": [[8.707596, -2.902532, 0.0], [2.902532, 8.707596, 0.0], [2.322026, 1.161013, 21.199068]], "positions": [[11.023358, 4.086612, 16.88559], [5.210815, 4.155782, 17.159995], [5.299819, 7.010278, 17.153206], [2.257785, 1.185162, 17.165455], [11.033924, 1.114364, 17.161241], [12.458663, 5.513415, 19.139957], [6.669627, 5.546921, 19.212834], [9.591075, 2.670276, 19.151791], [3.803939, 2.613991, 19.134966], [3.736419, 5.56602, 19.139837], [-0.005544, 0.027476, 0.01149], [8.711535, 0.027184, 0.01083], [8.707922, 2.935321, 0.028129], [5.212226, 4.088133, 21.195545], [2.886567, 5.834766, 0.011088], [1.462042, 1.509815, 2.08022], [10.184423, 1.457521, 2.082397], [10.124081, 4.40309, 2.083269], [4.328284, 4.352943, 2.073058], [7.246592, 1.477529, 2.012182], [2.896147, 2.925753, 4.342508], [2.882765, 5.907647, 4.071479], [11.680478, 5.845013, 4.069462], [8.621241, 0.016088, 4.068096], [8.70828, 2.851827, 4.064714], [4.285218, 7.323746, 14.666532], [9.571039, -0.274998, 14.949969], [9.043267, 3.721262, 14.672667], [11.36959, 2.098086, 14.667503], [4.865967, 3.138841, 14.68476], [9.280154, 1.713097, 12.685938], [2.859332, 2.915467, 12.679897], [11.01589, 4.076232, 12.616038], [4.672994, 5.231971, 12.686284], [12.762941, 6.43752, 12.688202], [11.313811, 2.043291, 10.616666], [4.93098, 3.212832, 10.618059], [4.351613, 7.272184, 10.632507], [9.562633, -0.281381, 10.601928], [8.983998, 3.773193, 10.616505], [4.637719, 5.273958, 8.545082], [1.149817, 0.554278, 8.546503], [9.245383, 1.755298, 8.545452], [2.896279, 2.913083, 8.616915], [11.056205, 4.071419, 8.556816], [9.625931, -0.335632, 6.557417], [9.047686, 3.840555, 6.559508], [2.551035, 4.891441, 6.55954], [4.871029, 3.255712, 6.564229], [4.345601, 7.271765, 6.285395], [5.218893, 1.185361, 16.894034], [11.014757, 7.070851, 17.155209], [8.187218, 1.200167, 17.160114], [8.046689, 4.083699, 17.160438], [8.129941, 6.933091, 17.166292], [6.645825, 2.605591, 19.132403], [9.572555, -0.259123, 19.213554], [6.695657, 8.480248, 19.143253], [9.604783, 5.521505, 19.141358], [6.634923, -0.234479, 19.132743], [5.798154, 2.932286, 0.010703], [5.810482, 5.832548, 0.010551], [2.902592, 0.032332, 0.028294], [11.018974, 6.990969, 21.195499], [5.788638, 0.031646, 0.011474], [7.267674, 4.414293, 2.081836], [7.282776, 7.264909, 2.080474], [4.317399, 1.502392, 2.082034], [7.231098, -1.45213, 2.072868], [4.345361, 7.280599, 2.011088], [8.701468, 5.830344, 4.341615], [5.785139, 0.104195, 4.071173], [5.874266, 2.94388, 4.070043], [5.718967, 5.822906, 4.067781], [2.904184, -0.05049, 4.065693], [7.181182, 1.515661, 14.679167], [6.669155, 5.530097, 14.949962], [3.245017, 0.822205, 14.683593], [8.462879, 7.911513, 14.679587], [10.666931, 6.050151, 14.673172], [6.375792, 7.521135, 12.688371], [8.661728, 5.816674, 12.678814], [5.211303, 1.173808, 12.618797], [7.572173, -0.573982, 12.688576], [6.959827, 3.532318, 12.690461], [5.506206, -0.85921, 10.618955], [10.732834, 6.115843, 10.616253], [7.254225, 1.464825, 10.63452], [6.661022, 5.523874, 10.601979], [3.17933, 0.873142, 10.618797], [7.538658, -0.531295, 8.545299], [6.955879, 3.455943, 8.546442], [6.342979, 7.561251, 8.545661], [8.700397, 5.815556, 8.615877], [5.251455, 1.168812, 8.557312], [6.724078, 5.468599, 6.556479], [3.241104, 0.93849, 6.561384], [5.45236, -0.913176, 6.559546], [10.675801, 6.159128, 6.562984], [7.248772, 1.466897, 6.28536]]}}, {"cell": "Σ5(100) twist boundary with one Mn", "site": "interstitial, 11 neighbours at 2.59–3.40 Å and the next at 3.91, +4.2 µB", "energy_from_the_grain_eV": 0.515, "dft_version": "0.2.0", "k_mesh": [4, 4, 2], "energy_eV": -764292.2431116271, "stress_GPa": [[-0.2189, -0.0641, -0.1116], [-0.0641, 0.0817, -0.0658], [-0.1116, -0.0658, -0.3539]], "total_site_moment_bohr_magnetons": 4.34, "start_made_by": "relaxation in the learned potential PET-OMat", "start_angstrom": {"symbols": ["Ag", "Ag", "Ag", "Ag", "Ag", "Ag", "Ag", "Ag", "Ag", "Ag", "Ag", "Ag", "Ag", "Ag", "Ag", "Ag", "Ag", "Ag", "Ag", "Ag", "Ag", "Ag", "Ag", "Ag", "Ag", "Ag", "Ag", "Ag", "Ag", "Ag", "Ag", "Ag", "Ag", "Ag", "Ag", "Ag", "Ag", "Ag", "Ag", "Ag", "Ag", "Ag", "Ag", "Ag", "Ag", "Ag", "Ag", "Ag", "Ag", "Ag", "Ag", "Ag", "Ag", "Ag", "Ag", "Ag", "Ag", "Ag", "Ag", "Ag", "Ag", "Ag", "Ag", "Ag", "Ag", "Ag", "Ag", "Ag", "Ag", "Ag", "Ag", "Ag", "Ag", "Ag", "Ag", "Ag", "Ag", "Ag", "Ag", "Ag", "Ag", "Ag", "Ag", "Ag", "Ag", "Ag", "Ag", "Ag", "Ag", "Ag", "Ag", "Ag", "Ag", "Ag", "Ag", "Ag", "Ag", "Ag", "Ag", "Ag", "Mn"], "cell": [[8.707596, -2.902532, 0.0], [2.902532, 8.707596, 0.0], [2.322026, 1.161013, 21.199068]], "positions": [[10.996364, 3.834721, 16.837068], [5.502956, 4.207452, 17.197908], [5.292566, 7.029985, 17.088731], [2.961436, 1.234312, 17.320492], [11.452936, 1.061583, 17.153703], [12.758774, 5.624705, 19.183911], [6.852709, 5.653714, 19.29265], [9.838205, 2.768092, 19.18065], [4.125192, 2.760139, 19.299487], [3.960762, 5.65831, 19.187339], [0.191426, 0.193899, 0.041866], [8.928524, 0.137683, 0.017302], [8.929521, 3.072151, 0.024531], [5.482268, 4.202676, 21.281341], [3.097111, 5.931279, 0.106244], [1.6807, 1.604042, 2.102295], [10.4063, 1.566064, 2.07744], [10.371389, 4.53693, 2.123195], [4.594114, 4.448469, 2.125648], [7.472438, 1.599117, 2.044656], [3.048624, 2.973208, 4.278062], [3.130585, 5.960069, 4.075031], [11.935687, 5.993836, 4.215026], [8.864237, 0.183002, 4.06143], [8.993935, 2.958811, 4.066342], [4.064506, 7.096898, 14.613415], [9.484479, -0.374676, 14.741734], [8.752501, 3.590375, 14.608107], [11.05967, 1.954949, 14.606379], [4.591769, 2.999506, 14.836374], [9.045966, 1.590342, 12.596529], [2.682463, 2.764799, 12.644512], [10.774905, 3.954945, 12.589137], [4.433371, 5.057391, 12.678367], [12.515939, 6.274389, 12.656085], [11.09412, 1.907755, 10.602733], [4.700265, 3.062855, 10.587624], [4.121802, 7.119047, 10.615932], [9.33842, -0.428029, 10.587848], [8.74526, 3.645771, 10.587709], [4.384369, 5.128654, 8.510899], [0.922865, 0.412528, 8.57832], [9.048309, 1.613696, 8.550751], [2.673785, 2.804645, 8.592668], [10.82855, 3.919899, 8.539679], [9.380661, -0.502295, 6.591508], [8.772979, 3.737234, 6.610942], [2.279195, 4.78067, 6.431596], [4.679854, 3.075396, 6.560855], [4.219418, 7.164674, 6.36218], [5.676174, 1.376527, 17.061048], [10.437674, 7.991738, 16.631823], [8.754723, 1.726343, 16.823127], [8.260057, 4.455201, 17.150839], [7.987077, 7.186904, 17.288426], [7.00619, 2.74556, 19.170892], [9.702888, -0.221447, 18.969849], [6.922058, 8.553906, 19.419627], [9.943269, 5.743688, 18.990265], [6.862724, -0.10971, 19.244678], [6.07018, 3.043627, 0.017697], [6.07949, 5.891421, 0.076954], [3.195267, 0.163407, 0.121703], [11.277865, 7.100862, 21.191471], [6.082748, 0.119142, 0.020514], [7.507184, 4.486381, 2.114084], [7.550296, 7.360182, 2.069733], [4.607037, 1.62869, 2.137243], [7.486232, -1.346198, 2.124779], [4.554991, 7.414653, 2.035665], [8.854538, 5.870457, 4.292654], [6.034645, 0.151426, 4.092135], [6.137028, 3.094301, 4.222839], [5.964678, 5.997102, 4.042165], [3.186517, 0.061654, 4.035891], [7.024362, 1.333834, 14.617735], [6.494705, 5.438511, 14.858564], [2.933767, 0.631811, 14.672286], [8.19378, 7.779361, 14.639494], [10.350543, 5.898327, 14.710363], [6.142358, 7.38244, 12.640929], [8.420075, 5.670884, 12.631892], [4.971859, 1.054648, 12.639719], [7.328452, -0.734436, 12.653193], [6.685102, 3.374986, 12.680753], [5.27266, -0.988883, 10.610045], [10.496141, 5.976336, 10.590498], [7.01264, 1.315285, 10.614444], [6.415609, 5.376507, 10.579744], [2.957336, 0.736046, 10.598438], [7.289685, -0.673927, 8.522436], [6.721374, 3.31296, 8.569368], [6.139805, 7.41765, 8.542626], [8.470099, 5.716279, 8.593745], [5.020224, 1.010526, 8.528478], [6.472751, 5.299197, 6.574493], [2.963081, 0.825145, 6.592064], [5.182926, -1.030615, 6.436756], [10.493419, 5.98356, 6.569044], [7.130849, 1.362912, 6.36787], [12.277368, 6.170493, 16.534133]]}, "relaxed_by_dft_angstrom": {"symbols": ["Ag", "Ag", "Ag", "Ag", "Ag", "Ag", "Ag", "Ag", "Ag", "Ag", "Ag", "Ag", "Ag", "Ag", "Ag", "Ag", "Ag", "Ag", "Ag", "Ag", "Ag", "Ag", "Ag", "Ag", "Ag", "Ag", "Ag", "Ag", "Ag", "Ag", "Ag", "Ag", "Ag", "Ag", "Ag", "Ag", "Ag", "Ag", "Ag", "Ag", "Ag", "Ag", "Ag", "Ag", "Ag", "Ag", "Ag", "Ag", "Ag", "Ag", "Ag", "Ag", "Ag", "Ag", "Ag", "Ag", "Ag", "Ag", "Ag", "Ag", "Ag", "Ag", "Ag", "Ag", "Ag", "Ag", "Ag", "Ag", "Ag", "Ag", "Ag", "Ag", "Ag", "Ag", "Ag", "Ag", "Ag", "Ag", "Ag", "Ag", "Ag", "Ag", "Ag", "Ag", "Ag", "Ag", "Ag", "Ag", "Ag", "Ag", "Ag", "Ag", "Ag", "Ag", "Ag", "Ag", "Ag", "Ag", "Ag", "Ag", "Mn"], "cell": [[8.707596, -2.902532, 0.0], [2.902532, 8.707596, 0.0], [2.322026, 1.161013, 21.199068]], "positions": [[10.987479, 3.829972, 16.831195], [5.494164, 4.211162, 17.201221], [5.284281, 7.023332, 17.09451], [2.992336, 1.228735, 17.314152], [11.450293, 1.057726, 17.153871], [12.765671, 5.626967, 19.200118], [6.854589, 5.654184, 19.300287], [9.836005, 2.763014, 19.18535], [4.11747, 2.759256, 19.310032], [3.960998, 5.65478, 19.196953], [0.192239, 0.192529, 0.050382], [8.924822, 0.134807, 0.023414], [8.930888, 3.071379, 0.024706], [5.481572, 4.199769, 21.289159], [3.097811, 5.926469, 0.113798], [1.682239, 1.600911, 2.105432], [10.402327, 1.562159, 2.081852], [10.373409, 4.534617, 2.127644], [4.594175, 4.449041, 2.128772], [7.472915, 1.601763, 2.045737], [3.051371, 2.97177, 4.28372], [3.131453, 5.956371, 4.07439], [11.933681, 5.992951, 4.21918], [8.865539, 0.181339, 4.06521], [8.991522, 2.961363, 4.069182], [4.069832, 7.097498, 14.614338], [9.468692, -0.372232, 14.72335], [8.751852, 3.592426, 14.604708], [11.060558, 1.949291, 14.606608], [4.600599, 3.00968, 14.835437], [9.046483, 1.591841, 12.588784], [2.682431, 2.768633, 12.635777], [10.775326, 3.95159, 12.586913], [4.433905, 5.060302, 12.67772], [12.51355, 6.271331, 12.651421], [11.09538, 1.906873, 10.597905], [4.700643, 3.064617, 10.580893], [4.123345, 7.117116, 10.614441], [9.33485, -0.43098, 10.586282], [8.745734, 3.645487, 10.582502], [4.385719, 5.125648, 8.508053], [0.925475, 0.409892, 8.577747], [9.048695, 1.610228, 8.549043], [2.671198, 2.802785, 8.592096], [10.828095, 3.920458, 8.541727], [9.380385, -0.502958, 6.58939], [8.776332, 3.732281, 6.610551], [2.284465, 4.783339, 6.429395], [4.681174, 3.07222, 6.560222], [4.219252, 7.159563, 6.357642], [5.695337, 1.391476, 17.06128], [10.418084, 8.000524, 16.619254], [8.754749, 1.729045, 16.817151], [8.251106, 4.45686, 17.146913], [7.974172, 7.192904, 17.286819], [7.002309, 2.751123, 19.179274], [9.704925, -0.225918, 18.96752], [6.926198, 8.553451, 19.431108], [9.945187, 5.740577, 18.983515], [6.86681, -0.112069, 19.245914], [6.072707, 3.046196, 0.020578], [6.08128, 5.890708, 0.081331], [3.201341, 0.164489, 0.125637], [11.277226, 7.100364, 21.194358], [6.082306, 0.119846, 0.021912], [7.509275, 4.48667, 2.116706], [7.550481, 7.359924, 2.072864], [4.611468, 1.628787, 2.142578], [7.484457, -1.345555, 2.130203], [4.558326, 7.414873, 2.037542], [8.85907, 5.869875, 4.297032], [6.036195, 0.151034, 4.093499], [6.133529, 3.097371, 4.226328], [5.967567, 5.997004, 4.045851], [3.187466, 0.065762, 4.038625], [7.018807, 1.341504, 14.609451], [6.495372, 5.429866, 14.861387], [2.934001, 0.650535, 14.664293], [8.181769, 7.774329, 14.638593], [10.352866, 5.899914, 14.702898], [6.142591, 7.384745, 12.640236], [8.421174, 5.670641, 12.626283], [4.970261, 1.05569, 12.634929], [7.320026, -0.731401, 12.64963], [6.686344, 3.375095, 12.670219], [5.270319, -0.988686, 10.605798], [10.494933, 5.976392, 10.589564], [7.012035, 1.315205, 10.609017], [6.414914, 5.37629, 10.576151], [2.956899, 0.735647, 10.595742], [7.288895, -0.676901, 8.519539], [6.723574, 3.311776, 8.566388], [6.140792, 7.416028, 8.540139], [8.468599, 5.715463, 8.592842], [5.019289, 1.012198, 8.526985], [6.473237, 5.29845, 6.572387], [2.964407, 0.820783, 6.589948], [5.186787, -1.028325, 6.433055], [10.496602, 5.979918, 6.569627], [7.131083, 1.359363, 6.363223], [12.276318, 6.188183, 16.554113]]}}], "run_times": ["r²SCAN equation of state in the DFT code (1 atoms): 14 s on 16 vCPUs (Intel Xeon).", "vibrations with the learned potential PET-OMat (108 atoms): 63 s on 16 vCPUs (Intel Xeon).", "search for sites, and vibrations, with the learned potential PET-OMat, 4 runs (88 to 108 atoms): 123 to 258 s each on 16 vCPUs (AMD EPYC).", "r²SCAN relaxation, 4 runs (88 to 108 atoms): 119 to 204 s each on 16 vCPUs (AMD EPYC, Intel Xeon).", "r²SCAN relaxation, 13 runs (88 to 108 atoms): 408 to 1,554 s each on 60 vCPUs (AMD EPYC).", "search for the boundary's structure with the learned potential PET-OMat, 3 runs (88 to 100 atoms): 48 to 56 s each on 16 vCPUs (Intel Xeon)."]}